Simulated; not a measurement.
{"material": "O in Au at 550 K", "family": "solutes at the grain boundaries of liners, plugs and other chip metals", "design": {"metal": "Au", "solute": "O", "kelvin": 550}, "subject": "A solute's segregation to high-angle grain boundaries of a metal", "method": "The DFT code: r²SCAN with PAW at 420 eV and Gaussian smearing of 0.2 eV, extrapolated to none, with spin where the host is Co, and a starting spin on solutes that may keep one. One solute lies in a crystal of 96 to 128 atoms, or at one of three high-angle boundaries in a periodic bicrystal of 80 to 112. The learned potential PET-OMat (or PET-MAD, for Ti, and for O and F in Co, Mo and W) picks up to four sites at each, and DFT relaxes them. The boundaries' widths, the harmonic vibrations and the thermal expansion come from such a potential. White and Coghlan's isotherm combines the sites. Each energy is corrected, from DFT's stress, for the strain that the cell would release if the grain could swell or the boundary widen. The boundary's stiffness is the potential's.", "check_against_measurements": {"summary": "No usable free energy of one solute was found measured in any of these metals, so the checks are on others. On fourteen pairs in Cu, Ni, Al, Pt and Nb, the change between two solutes was 0.28 eV off, against 0.46 for predicting no change, and on ten in Fe it was 0.55 against 0.35, mostly since P and S were 1.1 and 0.7 eV too strong, with nearly every large change in the right direction. The measured values were about 0.6 of ours, so the error grows with the strength. Four pairs in hcp metals were checked, which is too few for a verdict. Ca and Y in Mg (−0.37 and −0.25 eV) were near the −0.32 and −0.27 that we derived from single boundaries' profiles (Mouhib 2024, whose own value from the peak is about −0.16, and Robson 2016). Co and Cr in Zr were too strong by 1.2 and 0.5 eV, against tracer diffusion's −0.07 and 0 (Corvalán Moya 2007), and the cause is unchecked. In an as-grown Ru film, which needn't be at equilibrium, one impurity that segregates in our calculation wasn't enriched at the boundaries (Wang and co-workers). Nothing checks the deepest site or the added volume, and the clean boundaries' energies, which the reports print, failed a check against hot metals, by threefold in W and Mo.", "properties": {"free energy of segregation to the boundaries": {"bar": "unchecked", "least_change_taken_as_resolved": "0.7 eV"}}, "failed": {"a clean boundary's energy": "an error in a change of 0.60 in the logarithm, against a bar of 0.30 and 0.50 for predicting no change"}}, "limits": "Three ordered boundaries stand for a polycrystal's. The sites fill independently, so solutes neither attract nor repel one another, beyond their own images 5 to 10 Å away. Whether the solute would dissolve or precipitate isn't tested. A site is set aside if the boundary rebuilds around it and stays so without the solute. In the small cell one grain can slide about 1 Å towards a solute. Such sites are kept, and their number is rough. A solute with no preference comes out near −0.05 eV, since the sites that are counted can make several monolayers. The boundaries in Ti, hcp Co and Au include twins or other boundaries of low energy, since some that are more general rebuild in the potential. r²SCAN in the DFT code gives hcp Co a fault of −75 mJ/m², against a measured 27 (Korner 1983), and magnetises Pd, which is held nonmagnetic here. The causes are unchecked. A solute with spin starts from one state in each cell, and no lower one is sought. In test cells of non-magnetic metals, of which only Cu's had a grain boundary, other starts lowered none by more than 0.13 eV, except Co in Au (0.7 eV). At the twist boundaries of Ti and hcp Co, the k-mesh lacks some of the cell's symmetry along its long axis, which the DFT code may warn of. The effect wasn't measured.", "values": [{"property": "volume that one dissolved atom adds", "value": 15.375, "unit": "Å³"}, {"property": "free energy of segregation to the boundaries", "value": -0.515, "unit": "eV"}, {"property": "segregation energy at the deepest site that was calculated", "value": -0.708, "unit": "eV"}], "free_energy_of_segregation_eV_by_kelvin": {"400": -0.528, "500": -0.52, "600": -0.51, "700": -0.498, "800": -0.482, "900": -0.458}, "report": "Au is fcc here, with a = 4.124 Å and a bulk modulus of 153 GPa.\nIn the grain, O (interstitial, 4 neighbours at 2.14 Å and the next at 3.42) changes the volume by +15.38 Å³, or +88% of one Au atom's. The learned potential PET-OMat relaxed that cell, and r²SCAN relaxed it further.\nAnother site there (in place of one Au, 3 neighbours at 2.15 Å and the next at 3.19) is 0.14 eV higher.\nAnother site there (interstitial, 6 neighbours at 2.29–2.32 Å and the next at 3.50) is 0.53 eV higher.\nThe energy to move one O from the grain to each site, without vibrations, so that a negative one attracts it. The learned potential PET-OMat picked and first relaxed these sites, and r²SCAN in the DFT code relaxed them further wherever its forces asked for that. A site's number names a place in that clean boundary, and is the same for every solute in this metal. Its count can take in other sites that are nearly alike.\n  Σ9(221) tilt, clean 0.28 J/m² at 0 K:\n    -0.49 eV, counted as 7.8 sites/nm² (interstitial, with like sites only 2.91 Å apart, 5 neighbours at 2.18–2.50 Å and the next at 3.11)\n    -0.49 eV, counted as 3.9 sites/nm² (interstitial, with like sites only 2.91 Å apart, 4 neighbours at 2.21–2.46 Å and the next at 2.83)\n    -0.43 eV, counted as 7.8 sites/nm² (interstitial, with like sites only 2.91 Å apart, 5 neighbours at 2.19–2.43 Å and the next at 3.13)\n    -0.16 eV, counted as 2.0 sites/nm² (in place of one Au, 1.3 Å from site 10, with like sites only 2.92 Å apart, 3 neighbours at 2.13–2.16 Å and the next at 3.18)\n  Σ11(113) tilt, clean 0.12 J/m² at 0 K:\n    -0.42 eV, counted as 7.1 sites/nm² (interstitial, with like sites only 2.92 Å apart, 5 neighbours at 2.19–2.26 Å and the next at 3.41)\n    -0.19 eV, counted as 7.1 sites/nm² (interstitial, with like sites only 2.92 Å apart, 3 neighbours at 2.18–2.19 Å and the next at 2.60)\n    -0.12 eV, counted as 7.1 sites/nm² (in place of one Au, 1.1 Å from site 1, with like sites only 2.75 Å apart, 4 neighbours at 2.14–2.65 Å and the next at 3.02)\n  Σ5(100) twist, clean 0.32 J/m² at 0 K:\n    -0.71 eV, counted as 9.4 sites/nm² (interstitial, 4 neighbours at 2.20–2.23 Å and the next at 3.13)\n    -0.51 eV, counted as 4.7 sites/nm² (in place of one Au, 1.2 Å from site 1, with like sites only 2.70 Å apart, 4 neighbours at 2.12–2.37 Å and the next at 3.11)\n    -0.46 eV, counted as 2.4 sites/nm² (in place of one Au, 1.5 Å from site 1, with like sites only 2.70 Å apart, 4 neighbours at 2.12–2.43 Å and the next at 3.08)\nTo the three boundaries together, at 550 K and a quarter of a monolayer, the free energy of segregation is -0.52 eV. It would be -0.52 without the vibrations and thermal expansion, which are the learned potential's, on the structures that it relaxed.", "cells": [{"cell": "clean grain", "k_mesh": [3, 3, 3], "energy_eV": -1421658.6467192245, "stress_GPa": [[0.0945, -0.0, -0.0], [-0.0, 0.0945, 0.0], [-0.0, 0.0, 0.0945]], "total_site_moment_bohr_magnetons": 0.0, "start_made_by": "the ideal lattice", "start_angstrom": {"symbols": ["Au", "Au", "Au", "Au", "Au", "Au", "Au", "Au", "Au", "Au", "Au", "Au", "Au", "Au", "Au", "Au", "Au", "Au", "Au", "Au", "Au", "Au", "Au", "Au", "Au", "Au", "Au", "Au", "Au", "Au", "Au", "Au", "Au", "Au", "Au", "Au", "Au", "Au", "Au", "Au", "Au", "Au", "Au", "Au", "Au", "Au", "Au", "Au", "Au", "Au", "Au", "Au", "Au", "Au", "Au", "Au", "Au", "Au", "Au", "Au", "Au", "Au", "Au", "Au", "Au", "Au", "Au", "Au", "Au", "Au", "Au", "Au", "Au", "Au", "Au", "Au", "Au", "Au", "Au", "Au", "Au", "Au", "Au", "Au", "Au", "Au", "Au", "Au", "Au", "Au", "Au", "Au", "Au", "Au", "Au", "Au", "Au", "Au", "Au", "Au", "Au", "Au", "Au", "Au", "Au", "Au", "Au", "Au"], "cell": [[12.3729, 0.0, 0.0], [0.0, 12.3729, 0.0], [0.0, 0.0, 12.3729]], "positions": [[0.0, 0.0, 0.0], [0.0, 2.06215, 2.06215], [2.06215, 0.0, 2.06215], [2.06215, 2.06215, 0.0], [0.0, 0.0, 4.1243], [0.0, 2.06215, 6.18645], [2.06215, 0.0, 6.18645], [2.06215, 2.06215, 4.1243], [0.0, 0.0, 8.2486], [0.0, 2.06215, 10.31075], [2.06215, 0.0, 10.31075], [2.06215, 2.06215, 8.2486], [0.0, 4.1243, 0.0], [0.0, 6.18645, 2.06215], [2.06215, 4.1243, 2.06215], [2.06215, 6.18645, 0.0], [0.0, 4.1243, 4.1243], [0.0, 6.18645, 6.18645], [2.06215, 4.1243, 6.18645], [2.06215, 6.18645, 4.1243], [0.0, 4.1243, 8.2486], [0.0, 6.18645, 10.31075], [2.06215, 4.1243, 10.31075], [2.06215, 6.18645, 8.2486], [0.0, 8.2486, 0.0], [0.0, 10.31075, 2.06215], [2.06215, 8.2486, 2.06215], [2.06215, 10.31075, 0.0], [0.0, 8.2486, 4.1243], [0.0, 10.31075, 6.18645], [2.06215, 8.2486, 6.18645], [2.06215, 10.31075, 4.1243], [0.0, 8.2486, 8.2486], [0.0, 10.31075, 10.31075], [2.06215, 8.2486, 10.31075], [2.06215, 10.31075, 8.2486], [4.1243, 0.0, 0.0], [4.1243, 2.06215, 2.06215], [6.18645, 0.0, 2.06215], [6.18645, 2.06215, 0.0], [4.1243, 0.0, 4.1243], [4.1243, 2.06215, 6.18645], [6.18645, 0.0, 6.18645], [6.18645, 2.06215, 4.1243], [4.1243, 0.0, 8.2486], [4.1243, 2.06215, 10.31075], [6.18645, 0.0, 10.31075], [6.18645, 2.06215, 8.2486], [4.1243, 4.1243, 0.0], [4.1243, 6.18645, 2.06215], [6.18645, 4.1243, 2.06215], [6.18645, 6.18645, 0.0], [4.1243, 4.1243, 4.1243], [4.1243, 6.18645, 6.18645], [6.18645, 4.1243, 6.18645], [6.18645, 6.18645, 4.1243], [4.1243, 4.1243, 8.2486], [4.1243, 6.18645, 10.31075], [6.18645, 4.1243, 10.31075], [6.18645, 6.18645, 8.2486], [4.1243, 8.2486, 0.0], [4.1243, 10.31075, 2.06215], [6.18645, 8.2486, 2.06215], [6.18645, 10.31075, 0.0], [4.1243, 8.2486, 4.1243], [4.1243, 10.31075, 6.18645], [6.18645, 8.2486, 6.18645], [6.18645, 10.31075, 4.1243], [4.1243, 8.2486, 8.2486], [4.1243, 10.31075, 10.31075], [6.18645, 8.2486, 10.31075], [6.18645, 10.31075, 8.2486], [8.2486, 0.0, 0.0], [8.2486, 2.06215, 2.06215], [10.31075, 0.0, 2.06215], [10.31075, 2.06215, 0.0], [8.2486, 0.0, 4.1243], [8.2486, 2.06215, 6.18645], [10.31075, 0.0, 6.18645], [10.31075, 2.06215, 4.1243], [8.2486, 0.0, 8.2486], [8.2486, 2.06215, 10.31075], [10.31075, 0.0, 10.31075], [10.31075, 2.06215, 8.2486], [8.2486, 4.1243, 0.0], [8.2486, 6.18645, 2.06215], [10.31075, 4.1243, 2.06215], [10.31075, 6.18645, 0.0], [8.2486, 4.1243, 4.1243], [8.2486, 6.18645, 6.18645], [10.31075, 4.1243, 6.18645], [10.31075, 6.18645, 4.1243], [8.2486, 4.1243, 8.2486], [8.2486, 6.18645, 10.31075], [10.31075, 4.1243, 10.31075], [10.31075, 6.18645, 8.2486], [8.2486, 8.2486, 0.0], [8.2486, 10.31075, 2.06215], [10.31075, 8.2486, 2.06215], [10.31075, 10.31075, 0.0], [8.2486, 8.2486, 4.1243], [8.2486, 10.31075, 6.18645], [10.31075, 8.2486, 6.18645], [10.31075, 10.31075, 4.1243], [8.2486, 8.2486, 8.2486], [8.2486, 10.31075, 10.31075], [10.31075, 8.2486, 10.31075], [10.31075, 10.31075, 8.2486]]}, "relaxed_by_dft_angstrom": {"symbols": ["Au", "Au", "Au", "Au", "Au", "Au", "Au", "Au", "Au", "Au", "Au", "Au", "Au", "Au", "Au", "Au", "Au", "Au", "Au", "Au", "Au", "Au", "Au", "Au", "Au", "Au", "Au", "Au", "Au", "Au", "Au", "Au", "Au", "Au", "Au", "Au", "Au", "Au", "Au", "Au", "Au", "Au", "Au", "Au", "Au", "Au", "Au", "Au", "Au", "Au", "Au", "Au", "Au", "Au", "Au", "Au", "Au", "Au", "Au", "Au", "Au", "Au", "Au", "Au", "Au", "Au", "Au", "Au", "Au", "Au", "Au", "Au", "Au", "Au", "Au", "Au", "Au", "Au", "Au", "Au", "Au", "Au", "Au", "Au", "Au", "Au", "Au", "Au", "Au", "Au", "Au", "Au", "Au", "Au", "Au", "Au", "Au", "Au", "Au", "Au", "Au", "Au", "Au", "Au", "Au", "Au", "Au", "Au"], "cell": [[12.3729, 0.0, 0.0], [0.0, 12.3729, 0.0], [0.0, 0.0, 12.3729]], "positions": [[0.0, 0.0, 0.0], [0.0, 2.06215, 2.06215], [2.06215, 0.0, 2.06215], [2.06215, 2.06215, 0.0], [0.0, 0.0, 4.1243], [0.0, 2.06215, 6.18645], [2.06215, 0.0, 6.18645], [2.06215, 2.06215, 4.1243], [0.0, 0.0, 8.2486], [0.0, 2.06215, 10.31075], [2.06215, 0.0, 10.31075], [2.06215, 2.06215, 8.2486], [0.0, 4.1243, 0.0], [0.0, 6.18645, 2.06215], [2.06215, 4.1243, 2.06215], [2.06215, 6.18645, 0.0], [0.0, 4.1243, 4.1243], [0.0, 6.18645, 6.18645], [2.06215, 4.1243, 6.18645], [2.06215, 6.18645, 4.1243], [0.0, 4.1243, 8.2486], [0.0, 6.18645, 10.31075], [2.06215, 4.1243, 10.31075], [2.06215, 6.18645, 8.2486], [0.0, 8.2486, 0.0], [0.0, 10.31075, 2.06215], [2.06215, 8.2486, 2.06215], [2.06215, 10.31075, 0.0], [0.0, 8.2486, 4.1243], [0.0, 10.31075, 6.18645], [2.06215, 8.2486, 6.18645], [2.06215, 10.31075, 4.1243], [0.0, 8.2486, 8.2486], [0.0, 10.31075, 10.31075], [2.06215, 8.2486, 10.31075], [2.06215, 10.31075, 8.2486], [4.1243, 0.0, 0.0], [4.1243, 2.06215, 2.06215], [6.18645, 0.0, 2.06215], [6.18645, 2.06215, 0.0], [4.1243, 0.0, 4.1243], [4.1243, 2.06215, 6.18645], [6.18645, 0.0, 6.18645], [6.18645, 2.06215, 4.1243], [4.1243, 0.0, 8.2486], [4.1243, 2.06215, 10.31075], [6.18645, 0.0, 10.31075], [6.18645, 2.06215, 8.2486], [4.1243, 4.1243, 0.0], [4.1243, 6.18645, 2.06215], [6.18645, 4.1243, 2.06215], [6.18645, 6.18645, 0.0], [4.1243, 4.1243, 4.1243], [4.1243, 6.18645, 6.18645], [6.18645, 4.1243, 6.18645], [6.18645, 6.18645, 4.1243], [4.1243, 4.1243, 8.2486], [4.1243, 6.18645, 10.31075], [6.18645, 4.1243, 10.31075], [6.18645, 6.18645, 8.2486], [4.1243, 8.2486, 0.0], [4.1243, 10.31075, 2.06215], [6.18645, 8.2486, 2.06215], [6.18645, 10.31075, 0.0], [4.1243, 8.2486, 4.1243], [4.1243, 10.31075, 6.18645], [6.18645, 8.2486, 6.18645], [6.18645, 10.31075, 4.1243], [4.1243, 8.2486, 8.2486], [4.1243, 10.31075, 10.31075], [6.18645, 8.2486, 10.31075], [6.18645, 10.31075, 8.2486], [8.2486, 0.0, 0.0], [8.2486, 2.06215, 2.06215], [10.31075, 0.0, 2.06215], [10.31075, 2.06215, 0.0], [8.2486, 0.0, 4.1243], [8.2486, 2.06215, 6.18645], [10.31075, 0.0, 6.18645], [10.31075, 2.06215, 4.1243], [8.2486, 0.0, 8.2486], [8.2486, 2.06215, 10.31075], [10.31075, 0.0, 10.31075], [10.31075, 2.06215, 8.2486], [8.2486, 4.1243, 0.0], [8.2486, 6.18645, 2.06215], [10.31075, 4.1243, 2.06215], [10.31075, 6.18645, 0.0], [8.2486, 4.1243, 4.1243], [8.2486, 6.18645, 6.18645], [10.31075, 4.1243, 6.18645], [10.31075, 6.18645, 4.1243], [8.2486, 4.1243, 8.2486], [8.2486, 6.18645, 10.31075], [10.31075, 4.1243, 10.31075], [10.31075, 6.18645, 8.2486], [8.2486, 8.2486, 0.0], [8.2486, 10.31075, 2.06215], [10.31075, 8.2486, 2.06215], [10.31075, 10.31075, 0.0], [8.2486, 8.2486, 4.1243], [8.2486, 10.31075, 6.18645], [10.31075, 8.2486, 6.18645], [10.31075, 10.31075, 4.1243], [8.2486, 8.2486, 8.2486], [8.2486, 10.31075, 10.31075], [10.31075, 8.2486, 10.31075], [10.31075, 10.31075, 8.2486]]}}, {"cell": "grain with one O", "site": "interstitial, 4 neighbours at 2.14 Å and the next at 3.42", "energy_from_the_grain_eV": 0.0, "k_mesh": [3, 3, 3], "energy_eV": -1422223.3038847737, "stress_GPa": [[-1.1458, 0.0, -0.0], [0.0, -1.1458, 0.0], [-0.0, 0.0, -1.1458]], "total_site_moment_bohr_magnetons": 0.0, "start_made_by": "relaxation in the learned potential PET-OMat", "start_angstrom": {"symbols": ["Au", "Au", "Au", "Au", "Au", "Au", "Au", "Au", "Au", "Au", "Au", "Au", "Au", "Au", "Au", "Au", "Au", "Au", "Au", "Au", "Au", "Au", "Au", "Au", "Au", "Au", "Au", "Au", "Au", "Au", "Au", "Au", "Au", "Au", "Au", "Au", "Au", "Au", "Au", "Au", "Au", "Au", "Au", "Au", "Au", "Au", "Au", "Au", "Au", "Au", "Au", "Au", "Au", "Au", "Au", "Au", "Au", "Au", "Au", "Au", "Au", "Au", "Au", "Au", "Au", "Au", "Au", "Au", "Au", "Au", "Au", "Au", "Au", "Au", "Au", "Au", "Au", "Au", "Au", "Au", "Au", "Au", "Au", "Au", "Au", "Au", "Au", "Au", "Au", "Au", "Au", "Au", "Au", "Au", "Au", "Au", "Au", "Au", "Au", "Au", "Au", "Au", "Au", "Au", "Au", "Au", "Au", "Au", "O"], "cell": [[12.3729, 0.0, 0.0], [0.0, 12.3729, 0.0], [0.0, 0.0, 12.3729]], "positions": [[-0.209467, -0.207995, -0.205363], [-0.209467, 2.275807, 2.278439], [2.274335, -0.207995, 2.278439], [2.274335, 2.275807, -0.205363], [0.00689, 0.008362, 4.131458], [0.000593, 2.065747, 6.18971], [2.064275, 0.002065, 6.18971], [2.057978, 2.05945, 4.131458], [0.000593, 0.002065, 8.256266], [0.00689, 2.05945, 10.314517], [2.057978, 0.008362, 10.314517], [2.064275, 2.065747, 8.256266], [0.00689, 4.128827, 0.010994], [0.000593, 6.187078, 2.068379], [2.057978, 4.128827, 2.062081], [2.064275, 6.187078, 0.004697], [-0.014756, 4.213427, 4.216058], [-0.004869, 6.208726, 6.211358], [2.067697, 4.125691, 6.200475], [2.067697, 6.197844, 4.128323], [-0.002829, 4.125691, 8.2455], [-0.002829, 6.197844, 10.317653], [2.079624, 4.213427, 10.229917], [2.069737, 6.208726, 8.234617], [0.000593, 8.253634, 0.004697], [0.00689, 10.311886, 2.062081], [2.064275, 8.253634, 2.068379], [2.057978, 10.311886, 0.010994], [-0.002829, 8.242868, 4.128323], [-0.002829, 10.315021, 6.200475], [2.069737, 8.231986, 6.211358], [2.079624, 10.227286, 4.216058], [-0.004869, 8.231986, 8.234617], [-0.014756, 10.227286, 10.229917], [2.067697, 8.242868, 10.317653], [2.067697, 10.315021, 8.2455], [4.127355, 0.008362, 0.010994], [4.127355, 2.05945, 2.062081], [6.185606, 0.002065, 2.068379], [6.185606, 2.065747, 0.004697], [4.211954, -0.013284, 4.216058], [4.124219, 2.069169, 6.200475], [6.207254, -0.003397, 6.211358], [6.196372, 2.069169, 4.128323], [4.124219, -0.001357, 8.2455], [4.211954, 2.081096, 10.229917], [6.196372, -0.001357, 10.317653], [6.207254, 2.071209, 8.234617], [4.211954, 4.213427, -0.010652], [4.124219, 6.197844, 2.071801], [6.196372, 4.125691, 2.071801], [6.207254, 6.208726, -0.000765], [4.104927, 4.106399, 4.109031], [4.128523, 6.178699, 6.181331], [6.177227, 4.129995, 6.181331], [6.177227, 6.178699, 4.132627], [4.144526, 4.145999, 8.224051], [4.144526, 6.219293, 10.297345], [6.217821, 4.145999, 10.297345], [6.195006, 6.196478, 8.246866], [4.124219, 8.242868, 0.001274], [4.211954, 10.227286, 2.083727], [6.207254, 8.231986, 2.073841], [6.196372, 10.315021, 0.001274], [4.144526, 8.221419, 4.14863], [4.144526, 10.294714, 6.221924], [6.195006, 8.244234, 6.199109], [6.217821, 10.294714, 4.14863], [4.128523, 8.262013, 8.264645], [4.104927, 10.334313, 10.336945], [6.177227, 8.262013, 10.313349], [6.177227, 10.310717, 8.264645], [8.252162, 0.002065, 0.004697], [8.252162, 2.065747, 2.068379], [10.310413, 0.008362, 2.062081], [10.310413, 2.05945, 0.010994], [8.241396, -0.001357, 4.128323], [8.230514, 2.071209, 6.211358], [10.313549, -0.001357, 6.200475], [10.225814, 2.081096, 4.216058], [8.230514, -0.003397, 8.234617], [8.241396, 2.069169, 10.317653], [10.225814, -0.013284, 10.229917], [10.313549, 2.069169, 8.2455], [8.241396, 4.125691, 0.001274], [8.230514, 6.208726, 2.073841], [10.225814, 4.213427, 2.083727], [10.313549, 6.197844, 0.001274], [8.219947, 4.145999, 4.14863], [8.242762, 6.196478, 6.199109], [10.293242, 4.145999, 6.221924], [10.293242, 6.219293, 4.14863], [8.260541, 4.129995, 8.264645], [8.260541, 6.178699, 10.313349], [10.332841, 4.106399, 10.336945], [10.309245, 6.178699, 8.264645], [8.230514, 8.231986, -0.000765], [8.241396, 10.315021, 2.071801], [10.313549, 8.242868, 2.071801], [10.225814, 10.227286, -0.010652], [8.260541, 8.262013, 4.132627], [8.260541, 10.310717, 6.181331], [10.309245, 8.262013, 6.181331], [10.332841, 10.334313, 4.109031], [8.242762, 8.244234, 8.246866], [8.219947, 10.294714, 10.297345], [10.293242, 8.221419, 10.297345], [10.293242, 10.294714, 8.224051], [1.032434, 1.033906, 1.036538]]}, "relaxed_by_dft_angstrom": {"symbols": ["Au", "Au", "Au", "Au", "Au", "Au", "Au", "Au", "Au", "Au", "Au", "Au", "Au", "Au", "Au", "Au", "Au", "Au", "Au", "Au", "Au", "Au", "Au", "Au", "Au", "Au", "Au", "Au", "Au", "Au", "Au", "Au", "Au", "Au", "Au", "Au", "Au", "Au", "Au", "Au", "Au", "Au", "Au", "Au", "Au", "Au", "Au", "Au", "Au", "Au", "Au", "Au", "Au", "Au", "Au", "Au", "Au", "Au", "Au", "Au", "Au", "Au", "Au", "Au", "Au", "Au", "Au", "Au", "Au", "Au", "Au", "Au", "Au", "Au", "Au", "Au", "Au", "Au", "Au", "Au", "Au", "Au", "Au", "Au", "Au", "Au", "Au", "Au", "Au", "Au", "Au", "Au", "Au", "Au", "Au", "Au", "Au", "Au", "Au", "Au", "Au", "Au", "Au", "Au", "Au", "Au", "Au", "Au", "O"], "cell": [[12.3729, 0.0, 0.0], [0.0, 12.3729, 0.0], [0.0, 0.0, 12.3729]], "positions": [[-0.203465, -0.201993, -0.199361], [-0.203465, 2.269805, 2.272436], [2.268333, -0.201993, 2.272436], [2.268333, 2.269805, -0.199361], [0.002599, 0.004071, 4.132964], [0.001519, 2.064821, 6.189542], [2.063349, 0.002991, 6.189542], [2.062269, 2.063741, 4.132964], [0.001519, 0.002991, 8.256434], [0.002599, 2.063741, 10.313011], [2.062269, 0.004071, 10.313011], [2.063349, 2.064821, 8.256434], [0.002599, 4.130333, 0.006703], [0.001519, 6.18691, 2.067453], [2.062269, 4.130333, 2.066373], [2.063349, 6.18691, 0.005623], [9.8e-05, 4.205226, 4.207857], [-0.003116, 6.206377, 6.209009], [2.072681, 4.127738, 6.202018], [2.072681, 6.199386, 4.130369], [-0.007813, 4.127738, 8.243958], [-0.007813, 6.199386, 10.315606], [2.06477, 4.205226, 10.238118], [2.067984, 6.206377, 8.236966], [0.001519, 8.253802, 0.005623], [0.002599, 10.31038, 2.066373], [2.063349, 8.253802, 2.067453], [2.062269, 10.31038, 0.006703], [-0.007813, 8.241326, 4.130369], [-0.007813, 10.312974, 6.202018], [2.067984, 8.234335, 6.209009], [2.06477, 10.235487, 4.207857], [-0.003116, 8.234335, 8.236966], [9.8e-05, 10.235487, 10.238118], [2.072681, 8.241326, 10.315606], [2.072681, 10.312974, 8.243958], [4.128861, 0.004071, 0.006703], [4.128861, 2.063741, 2.066373], [6.185438, 0.002991, 2.067453], [6.185438, 2.064821, 0.005623], [4.203753, 0.00157, 4.207857], [4.126266, 2.074153, 6.202018], [6.204905, -0.001644, 6.209009], [6.197914, 2.074153, 4.130369], [4.126266, -0.006341, 8.243958], [4.203753, 2.066242, 10.238118], [6.197914, -0.006341, 10.315606], [6.204905, 2.069456, 8.236966], [4.203753, 4.205226, 0.004202], [4.126266, 6.199386, 2.076784], [6.197914, 4.127738, 2.076784], [6.204905, 6.206377, 0.000988], [4.116116, 4.117588, 4.12022], [4.13199, 6.185062, 6.187694], [6.18359, 4.133462, 6.187694], [6.18359, 6.185062, 4.136094], [4.139293, 4.140765, 8.237494], [4.139293, 6.20585, 10.302579], [6.204378, 4.140765, 10.302579], [6.191716, 6.193189, 8.250155], [4.126266, 8.241326, -0.003709], [4.203753, 10.235487, 2.068873], [6.204905, 8.234335, 2.072087], [6.197914, 10.312974, -0.003709], [4.139293, 8.234862, 4.143397], [4.139293, 10.299947, 6.208482], [6.191716, 8.247524, 6.19582], [6.204378, 10.299947, 4.143397], [4.13199, 8.25565, 8.258282], [4.116116, 10.323124, 10.325756], [6.18359, 8.25565, 10.309882], [6.18359, 10.30725, 8.258282], [8.25233, 0.002991, 0.005623], [8.25233, 2.064821, 2.067453], [10.308907, 0.004071, 2.066373], [10.308907, 2.063741, 0.006703], [8.239854, -0.006341, 4.130369], [8.232863, 2.069456, 6.209009], [10.311502, -0.006341, 6.202018], [10.234015, 2.066242, 4.207857], [8.232863, -0.001644, 8.236966], [8.239854, 2.074153, 10.315606], [10.234015, 0.00157, 10.238118], [10.311502, 2.074153, 8.243958], [8.239854, 4.127738, -0.003709], [8.232863, 6.206377, 2.072087], [10.234015, 4.205226, 2.068873], [10.311502, 6.199386, -0.003709], [8.23339, 4.140765, 4.143397], [8.246052, 6.193189, 6.19582], [10.298475, 4.140765, 6.208482], [10.298475, 6.20585, 4.143397], [8.254178, 4.133462, 8.258282], [8.254178, 6.185062, 10.309882], [10.321652, 4.117588, 10.325756], [10.305778, 6.185062, 8.258282], [8.232863, 8.234335, 0.000988], [8.239854, 10.312974, 2.076784], [10.311502, 8.241326, 2.076784], [10.234015, 10.235487, 0.004202], [8.254178, 8.25565, 4.136094], [8.254178, 10.30725, 6.187694], [10.305778, 8.25565, 6.187694], [10.321652, 10.323124, 4.12022], [8.246052, 8.247524, 8.250155], [8.23339, 10.299947, 10.302579], [10.298475, 8.234862, 10.302579], [10.298475, 10.299947, 8.237494], [1.032434, 1.033906, 1.036538]]}}, {"cell": "grain with one O", "site": "in place of one Au, 3 neighbours at 2.15 Å and the next at 3.19", "energy_from_the_grain_eV": 0.136, "k_mesh": [3, 3, 3], "energy_eV": -1409059.7237583392, "stress_GPa": [[0.0569, -0.0578, -0.0578], [-0.0578, 0.0569, 0.0578], [-0.0578, 0.0578, 0.0569]], "total_site_moment_bohr_magnetons": 0.0, "start_made_by": "relaxation in the learned potential PET-OMat", "start_angstrom": {"symbols": ["O", "Au", "Au", "Au", "Au", "Au", "Au", "Au", "Au", "Au", "Au", "Au", "Au", "Au", "Au", "Au", "Au", "Au", "Au", "Au", "Au", "Au", "Au", "Au", "Au", "Au", "Au", "Au", "Au", "Au", "Au", "Au", "Au", "Au", "Au", "Au", "Au", "Au", "Au", "Au", "Au", "Au", "Au", "Au", "Au", "Au", "Au", "Au", "Au", "Au", "Au", "Au", "Au", "Au", "Au", "Au", "Au", "Au", "Au", "Au", "Au", "Au", "Au", "Au", "Au", "Au", "Au", "Au", "Au", "Au", "Au", "Au", "Au", "Au", "Au", "Au", "Au", "Au", "Au", "Au", "Au", "Au", "Au", "Au", "Au", "Au", "Au", "Au", "Au", "Au", "Au", "Au", "Au", "Au", "Au", "Au", "Au", "Au", "Au", "Au", "Au", "Au", "Au", "Au", "Au", "Au", "Au", "Au"], "cell": [[12.3729, 0.0, 0.0], [0.0, 12.3729, 0.0], [0.0, 0.0, 12.3729]], "positions": [[0.711892, -0.708247, -0.704976], [0.012947, 2.008275, 2.011546], [2.043537, 0.010454, 2.063514], [2.043537, 2.060243, 0.013726], [0.000418, 0.003226, 4.113431], [-0.01392, 2.075688, 6.183311], [2.046795, 0.020364, 6.200653], [2.045029, 2.071596, 4.122157], [-0.013365, 0.01701, 8.25709], [-0.00681, 2.060243, 10.33628], [2.136801, 0.130147, 10.243015], [2.049278, 2.124797, 8.225437], [0.000418, 4.11016, 0.006498], [-0.01392, 6.180039, 2.07896], [2.045029, 4.118885, 2.074867], [2.046795, 6.197382, 0.023635], [-0.012586, 4.134721, 4.137992], [-0.015424, 6.213795, 6.217066], [2.052184, 4.145607, 6.185293], [2.052184, 6.182022, 4.148879], [-0.013563, 4.154091, 8.25788], [-0.016719, 6.197382, 10.333021], [2.055201, 4.138008, 10.324615], [2.050069, 6.206097, 8.269777], [-0.013365, 8.253818, 0.020281], [-0.00681, 10.333008, 2.063514], [2.049278, 8.222165, 2.128069], [2.136801, 10.239743, 0.133418], [-0.013563, 8.254608, 4.157362], [-0.016719, 10.329749, 6.200653], [2.050069, 8.266506, 6.209368], [2.055201, 10.321343, 4.141279], [-0.035167, 8.259148, 8.26242], [-0.126502, 10.239743, 10.243015], [2.03827, 8.271332, 10.341546], [2.03827, 10.338275, 8.274604], [4.122726, 0.01701, 0.020281], [4.112898, 2.061889, 2.065161], [6.196505, 0.017565, 2.07896], [6.196505, 2.075688, 0.020836], [4.121937, 0.017207, 4.157362], [4.119903, 2.087811, 6.185843], [6.16275, 0.019069, 6.217066], [6.191264, 2.069586, 4.12501], [4.117396, 0.038812, 8.26242], [4.15438, 2.124797, 10.330539], [6.179163, 0.020364, 10.333021], [6.193974, 2.087811, 8.259913], [4.121937, 4.154091, 0.020479], [4.119903, 6.182571, 2.091083], [6.191264, 4.121738, 2.072858], [6.16275, 6.213795, 0.02234], [4.122757, 4.124641, 4.127913], [4.116924, 6.203019, 6.20629], [6.188751, 4.134439, 6.191065], [6.188751, 6.187793, 4.137711], [4.125219, 4.155185, 8.254597], [4.110039, 6.206097, 10.329747], [6.194523, 4.145607, 10.327632], [6.173526, 6.203019, 8.262892], [4.117396, 8.259148, 0.042083], [4.15438, 10.327267, 2.128069], [6.193974, 8.256641, 2.091083], [6.179163, 10.329749, 0.023635], [4.125219, 8.251326, 4.158457], [4.110039, 10.326476, 6.209368], [6.173526, 8.259621, 6.20629], [6.194523, 10.32436, 4.148879], [4.09743, 8.279114, 8.282386], [4.105212, 10.338275, 10.341546], [6.170448, 8.266506, 10.329747], [6.170448, 10.326476, 8.269777], [8.266385, 0.003226, 0.006498], [8.281073, 2.05025, 2.053521], [10.36827, -0.009302, 2.011546], [10.36827, 2.008275, -0.00603], [8.241824, 0.016231, 4.137992], [8.254807, 2.069586, 6.188552], [10.300857, 0.017565, 6.183311], [10.326295, 2.05025, 4.098743], [8.222454, 0.017207, 8.25788], [8.257659, 2.071596, 10.334787], [10.316302, 0.010454, 10.33628], [10.314655, 2.061889, 8.266918], [8.241824, 4.134721, 0.019503], [8.254807, 6.185281, 2.072858], [10.326295, 4.095471, 2.053521], [10.300857, 6.180039, 0.020836], [8.258531, 4.118014, 4.121285], [8.242106, 6.187793, 6.191065], [10.306959, 4.121738, 6.188552], [10.306959, 6.185281, 4.12501], [8.251903, 4.124641, 8.257059], [8.230937, 6.182022, 10.327632], [10.304949, 4.118885, 10.334787], [10.288733, 6.182571, 8.259913], [8.222454, 8.254608, 0.020479], [8.257659, 10.331516, 2.074867], [10.314655, 8.263647, 2.065161], [10.316302, 10.333008, 0.013726], [8.251903, 8.253788, 4.127913], [8.230937, 10.32436, 6.185293], [10.288733, 8.256641, 6.185843], [10.304949, 10.331516, 4.122157], [8.22136, 8.251326, 8.254597], [8.238537, 10.321343, 10.324615], [10.251747, 8.222165, 10.330539], [10.251747, 10.327267, 8.225437]]}, "relaxed_by_dft_angstrom": {"symbols": ["O", "Au", "Au", "Au", "Au", "Au", "Au", "Au", "Au", "Au", "Au", "Au", "Au", "Au", "Au", "Au", "Au", "Au", "Au", "Au", "Au", "Au", "Au", "Au", "Au", "Au", "Au", "Au", "Au", "Au", "Au", "Au", "Au", "Au", "Au", "Au", "Au", "Au", "Au", "Au", "Au", "Au", "Au", "Au", "Au", "Au", "Au", "Au", "Au", "Au", "Au", "Au", "Au", "Au", "Au", "Au", "Au", "Au", "Au", "Au", "Au", "Au", "Au", "Au", "Au", "Au", "Au", "Au", "Au", "Au", "Au", "Au", "Au", "Au", "Au", "Au", "Au", "Au", "Au", "Au", "Au", "Au", "Au", "Au", "Au", "Au", "Au", "Au", "Au", "Au", "Au", "Au", "Au", "Au", "Au", "Au", "Au", "Au", "Au", "Au", "Au", "Au", "Au", "Au", "Au", "Au", "Au", "Au"], "cell": [[12.3729, 0.0, 0.0], [0.0, 12.3729, 0.0], [0.0, 0.0, 12.3729]], "positions": [[0.751086, -0.747442, -0.74417], [0.007403, 2.01408, 2.017351], [2.03226, 0.016785, 2.071759], [2.03226, 2.068488, 0.020056], [-0.006954, 0.010599, 4.121973], [-0.011682, 2.07395, 6.187165], [2.052509, 0.013302, 6.19897], [2.048222, 2.072063, 4.125679], [-0.019697, 0.023342, 8.259488], [-0.01314, 2.068488, 10.347556], [2.131531, 0.162092, 10.248285], [2.052518, 2.119374, 8.222898], [-0.006954, 4.118701, 0.01387], [-0.011682, 6.183894, 2.077222], [2.048222, 4.122408, 2.075334], [2.052509, 6.195698, 0.016573], [-0.011402, 4.134744, 4.138015], [-0.008443, 6.204795, 6.208066], [2.057892, 4.140934, 6.185341], [2.057892, 6.18207, 4.144206], [-0.010197, 4.145492, 8.253931], [-0.009657, 6.195698, 10.327307], [2.057237, 4.133225, 10.322579], [2.053511, 6.204864, 8.269042], [-0.019697, 8.256217, 0.026613], [-0.01314, 10.344285, 2.071759], [2.052518, 8.219627, 2.122645], [2.131531, 10.245013, 0.165364], [-0.010197, 8.25066, 4.148763], [-0.009657, 10.324036, 6.19897], [2.053511, 8.265771, 6.208136], [2.057237, 10.319307, 4.136497], [-0.024928, 8.254691, 8.257963], [-0.158447, 10.245013, 10.248285], [2.030412, 8.28539, 10.349405], [2.030412, 10.346133, 8.288662], [4.120328, 0.023342, 0.026613], [4.109386, 2.064357, 2.067629], [6.192651, 0.015327, 2.077222], [6.192651, 2.07395, 0.018599], [4.125885, 0.013842, 4.148763], [4.126829, 2.080377, 6.184077], [6.17175, 0.012088, 6.208066], [6.190613, 2.072352, 4.126728], [4.121853, 0.028573, 8.257963], [4.156918, 2.119374, 10.327299], [6.180846, 0.013302, 10.327307], [6.19574, 2.080377, 8.252987], [4.125885, 4.145492, 0.017113], [4.126829, 6.180805, 2.083649], [6.190613, 4.123457, 2.075624], [6.17175, 6.204795, 0.01536], [4.124132, 4.127704, 4.130975], [4.115393, 6.204601, 6.207872], [6.184301, 4.136553, 6.195515], [6.184301, 6.192243, 4.139825], [4.126571, 4.149915, 8.253245], [4.110774, 6.204864, 10.326305], [6.194475, 4.140934, 10.321924], [6.171944, 6.204601, 8.264424], [4.121853, 8.254691, 0.031844], [4.156918, 10.324027, 2.122645], [6.19574, 8.249716, 2.083649], [6.180846, 10.324036, 0.016573], [4.126571, 8.249973, 4.153186], [4.110774, 10.323033, 6.208136], [6.171944, 8.261152, 6.207872], [6.194475, 10.318652, 4.144206], [4.096312, 8.280233, 8.283504], [4.091154, 10.346133, 10.349405], [6.17168, 8.265771, 10.326305], [6.17168, 10.323033, 8.269042], [8.257844, 0.010599, 0.01387], [8.273621, 2.057137, 2.060408], [10.362465, -0.003759, 2.017351], [10.362465, 2.01408, -0.000487], [8.241801, 0.015047, 4.138015], [8.253088, 2.072352, 6.189203], [10.302594, 0.015327, 6.187165], [10.319408, 2.057137, 4.106195], [8.231053, 0.013842, 8.253931], [8.254137, 2.072063, 10.331594], [10.308057, 0.016785, 10.347556], [10.312188, 2.064357, 8.27043], [8.241801, 4.134744, 0.018319], [8.253088, 6.185932, 2.075624], [10.319408, 4.102923, 2.060408], [10.302594, 6.183894, 0.018599], [8.25269, 4.123855, 4.127126], [8.239991, 6.192243, 6.195515], [10.304192, 4.123457, 6.189203], [10.304192, 6.185932, 4.126728], [8.248841, 4.127704, 8.255684], [8.23561, 6.18207, 10.321924], [10.304482, 4.122408, 10.331594], [10.296168, 6.180805, 8.252987], [8.231053, 8.25066, 0.017113], [8.254137, 10.328323, 2.075334], [10.312188, 8.267159, 2.067629], [10.308057, 10.344285, 0.020056], [8.248841, 8.252413, 4.130975], [8.23561, 10.318652, 6.185341], [10.296168, 8.249716, 6.184077], [10.304482, 10.328323, 4.125679], [8.22663, 8.249973, 8.253245], [8.24332, 10.319307, 10.322579], [10.257171, 8.219627, 10.327299], [10.257171, 10.324027, 8.222898]]}}, {"cell": "grain with one O", "site": "interstitial, 6 neighbours at 2.29–2.32 Å and the next at 3.50", "energy_from_the_grain_eV": 0.53, "k_mesh": [3, 3, 3], "energy_eV": -1422222.7833265944, "stress_GPa": [[-1.039, -0.0, -0.0], [-0.0, -1.0395, -0.0001], [-0.0, -0.0001, -1.0395]], "total_site_moment_bohr_magnetons": 0.0, "start_made_by": "relaxation in the learned potential PET-OMat", "start_angstrom": {"symbols": ["Au", "Au", "Au", "Au", "Au", "Au", "Au", "Au", "Au", "Au", "Au", "Au", "Au", "Au", "Au", "Au", "Au", "Au", "Au", "Au", "Au", "Au", "Au", "Au", "Au", "Au", "Au", "Au", "Au", "Au", "Au", "Au", "Au", "Au", "Au", "Au", "Au", "Au", "Au", "Au", "Au", "Au", "Au", "Au", "Au", "Au", "Au", "Au", "Au", "Au", "Au", "Au", "Au", "Au", "Au", "Au", "Au", "Au", "Au", "Au", "Au", "Au", "Au", "Au", "Au", "Au", "Au", "Au", "Au", "Au", "Au", "Au", "Au", "Au", "Au", "Au", "Au", "Au", "Au", "Au", "Au", "Au", "Au", "Au", "Au", "Au", "Au", "Au", "Au", "Au", "Au", "Au", "Au", "Au", "Au", "Au", "Au", "Au", "Au", "Au", "Au", "Au", "Au", "Au", "Au", "Au", "Au", "Au", "O"], "cell": [[12.3729, 0.0, 0.0], [0.0, 12.3729, 0.0], [0.0, 0.0, 12.3729]], "positions": [[-0.230468, -0.024334, 0.032628], [0.011786, 2.051725, 2.060252], [2.063509, -0.021013, 2.277138], [2.063509, 2.32915, 0.035868], [-0.039079, 0.003395, 4.16443], [-0.00358, 2.076138, 6.186428], [2.063509, 0.0062, 6.184501], [2.063509, 2.102788, 4.154034], [-0.044882, 0.003652, 8.201793], [0.019617, 2.045563, 10.335631], [2.063509, -0.027574, 10.052044], [2.063509, 2.106284, 8.214467], [-0.044882, 4.179401, 0.004642], [-0.013758, 6.195581, 2.076372], [2.063509, 4.191863, 2.11817], [2.063509, 6.196693, 0.002094], [-0.01157, 4.128936, 4.129966], [-0.015749, 6.185552, 6.195642], [2.063509, 4.148436, 6.189572], [2.063509, 6.192142, 4.15793], [-0.008002, 4.124893, 8.256301], [-0.00358, 6.194766, 10.305056], [2.063509, 4.166727, 10.27491], [2.063509, 6.191622, 8.232758], [-0.039079, 8.216764, 0.004899], [0.006826, 10.313797, 2.067397], [2.063509, 8.206331, 2.111611], [2.063509, 10.104056, 0.029307], [-0.014202, 8.2472, 4.133994], [-0.013758, 10.304822, 6.185613], [2.063509, 8.223264, 6.189052], [2.063509, 10.269583, 4.174863], [-0.01157, 8.251228, 8.252258], [0.011786, 10.320942, 10.329469], [2.063509, 8.22716, 10.278406], [2.063509, 10.263024, 8.189331], [4.357486, -0.024334, 0.032628], [4.115232, 2.051725, 2.060252], [6.240143, 0.002991, 2.113513], [6.217561, 2.103359, 0.00425], [4.166097, 0.003395, 4.16443], [4.130598, 2.076138, 6.186428], [6.212689, 0.006571, 6.188695], [6.189165, 2.078994, 4.1295], [4.1719, 0.003652, 8.201793], [4.107402, 2.045563, 10.335631], [6.217561, 0.004044, 10.277835], [6.185659, 2.076175, 8.256041], [4.1719, 4.179401, 0.004642], [4.140776, 6.195581, 2.076372], [6.188518, 4.128114, 2.077305], [6.212689, 6.192499, 0.001723], [4.138588, 4.128936, 4.129966], [4.142767, 6.185552, 6.195642], [6.189976, 4.12701, 6.195638], [6.193512, 6.185418, 4.136504], [4.13502, 4.124893, 8.256301], [4.130598, 6.194766, 10.305056], [6.185659, 4.125153, 10.305019], [6.189976, 6.185556, 8.254184], [4.166097, 8.216764, 0.004899], [4.120193, 10.313797, 2.067397], [6.192364, 8.24822, 2.080743], [6.240143, 10.267681, 0.005303], [4.14122, 8.2472, 4.133994], [4.140776, 10.304822, 6.185613], [6.193512, 8.24469, 6.195776], [6.192364, 10.300451, 4.132974], [4.138588, 8.251228, 8.252258], [4.115232, 10.320942, 10.329469], [6.189165, 8.251694, 10.3022], [6.188518, 10.303889, 8.25308], [8.249959, 0.006159, 0.002135], [8.249959, 2.079775, 2.069494], [10.259775, 0.002991, 2.113513], [10.282358, 2.103359, 0.00425], [8.249959, 0.006449, 4.155876], [8.249959, 2.082244, 6.194967], [10.287229, 0.006571, 6.188695], [10.310753, 2.078994, 4.1295], [8.249959, 0.006467, 8.23393], [8.249959, 2.070239, 10.310955], [10.282358, 0.004044, 10.277835], [10.31426, 2.076175, 8.256041], [8.249959, 4.147264, 0.001827], [8.249959, 6.185771, 2.082686], [10.3114, 4.128114, 2.077305], [10.287229, 6.192499, 0.001723], [8.249959, 4.1283, 4.13411], [8.249959, 6.183379, 6.197815], [10.309942, 4.12701, 6.195638], [10.306406, 6.185418, 4.136504], [8.249959, 4.125351, 8.255843], [8.249959, 6.186227, 10.29895], [10.31426, 4.125153, 10.305019], [10.309942, 6.185556, 8.254184], [8.249959, 8.225319, 0.001845], [8.249959, 10.300415, 2.080779], [10.307554, 8.24822, 2.080743], [10.259775, 10.267681, 0.005303], [8.249959, 8.242919, 4.138275], [8.249959, 10.298508, 6.195423], [10.306406, 8.24469, 6.195776], [10.307554, 10.300451, 4.132974], [8.249959, 8.247084, 8.252894], [8.249959, 10.3117, 10.301419], [10.310753, 8.251694, 10.3022], [10.3114, 10.303889, 8.25308], [2.063509, 0.073726, -0.065432]]}, "relaxed_by_dft_angstrom": {"symbols": ["Au", "Au", "Au", "Au", "Au", "Au", "Au", "Au", "Au", "Au", "Au", "Au", "Au", "Au", "Au", "Au", "Au", "Au", "Au", "Au", "Au", "Au", "Au", "Au", "Au", "Au", "Au", "Au", "Au", "Au", "Au", "Au", "Au", "Au", "Au", "Au", "Au", "Au", "Au", "Au", "Au", "Au", "Au", "Au", "Au", "Au", "Au", "Au", "Au", "Au", "Au", "Au", "Au", "Au", "Au", "Au", "Au", "Au", "Au", "Au", "Au", "Au", "Au", "Au", "Au", "Au", "Au", "Au", "Au", "Au", "Au", "Au", "Au", "Au", "Au", "Au", "Au", "Au", "Au", "Au", "Au", "Au", "Au", "Au", "Au", "Au", "Au", "Au", "Au", "Au", "Au", "Au", "Au", "Au", "Au", "Au", "Au", "Au", "Au", "Au", "Au", "Au", "Au", "Au", "Au", "Au", "Au", "Au", "O"], "cell": [[12.3729, 0.0, 0.0], [0.0, 12.3729, 0.0], [0.0, 0.0, 12.3729]], "positions": [[-0.24177, -0.010241, 0.018535], [0.016909, 2.048028, 2.053527], [2.063509, -0.009128, 2.296924], [2.063509, 2.323583, 0.019687], [-0.04239, 0.003152, 4.165432], [-0.004507, 2.073672, 6.188043], [2.063509, 0.004583, 6.187409], [2.063509, 2.107817, 4.159843], [-0.045072, 0.003284, 8.207797], [0.021608, 2.04441, 10.336784], [2.063509, -0.011393, 10.057611], [2.063509, 2.109913, 8.213822], [-0.045072, 4.173397, 0.00501], [-0.009893, 6.193095, 2.075745], [2.063509, 4.179719, 2.116288], [2.063509, 6.193785, 0.003711], [-0.013742, 4.128523, 4.1297], [-0.010565, 6.187115, 6.194079], [2.063509, 4.146907, 6.190267], [2.063509, 6.191372, 4.153328], [-0.011762, 4.12572, 8.255474], [-0.004507, 6.193151, 10.307522], [2.063509, 4.167372, 10.271281], [2.063509, 6.190927, 8.234287], [-0.04239, 8.215762, 0.005142], [0.014487, 10.32434, 2.056854], [2.063509, 8.210013, 2.112679], [2.063509, 10.08427, 0.017422], [-0.015329, 8.248788, 4.132406], [-0.009893, 10.305449, 6.188099], [2.063509, 8.227866, 6.189822], [2.063509, 10.268515, 4.171181], [-0.013742, 8.251494, 8.252671], [0.016909, 10.327667, 10.333166], [2.063509, 8.221351, 10.273377], [2.063509, 10.264906, 8.201475], [4.368788, -0.010241, 0.018535], [4.110109, 2.048028, 2.053527], [6.234261, 0.003021, 2.113905], [6.222323, 2.108332, 0.004847], [4.169408, 0.003152, 4.165432], [4.131525, 2.073672, 6.188043], [6.209473, 0.004148, 6.190133], [6.18903, 2.080352, 4.13], [4.17209, 0.003284, 8.207797], [4.10541, 2.04441, 10.336784], [6.222323, 0.003447, 10.272862], [6.186003, 2.078758, 8.255244], [4.17209, 4.173397, 0.00501], [4.136911, 6.193095, 2.075745], [6.187824, 4.127569, 2.081234], [6.209473, 6.191061, 0.004146], [4.14076, 4.128523, 4.1297], [4.137583, 6.187115, 6.194079], [6.191391, 4.12911, 6.19434], [6.19336, 6.186869, 4.135792], [4.13878, 4.12572, 8.255474], [4.131525, 6.193151, 10.307522], [6.186003, 4.12595, 10.302436], [6.191391, 6.186854, 8.252084], [4.169408, 8.215762, 0.005142], [4.112531, 10.32434, 2.056854], [6.190392, 8.249688, 2.083181], [6.234261, 10.267289, 0.005273], [4.142347, 8.248788, 4.132406], [4.136911, 10.305449, 6.188099], [6.19336, 8.245402, 6.194325], [6.190392, 10.298013, 4.131506], [4.14076, 8.251494, 8.252671], [4.110109, 10.327667, 10.333166], [6.18903, 8.251194, 10.300842], [6.187824, 10.29996, 8.253625], [8.249959, 0.00461, 0.003684], [8.249959, 2.075988, 2.072759], [10.265658, 0.003021, 2.113905], [10.277596, 2.108332, 0.004847], [8.249959, 0.004018, 4.152672], [8.249959, 2.076253, 6.194161], [10.290445, 0.004148, 6.190133], [10.310888, 2.080352, 4.13], [8.249959, 0.004282, 8.235063], [8.249959, 2.070873, 10.310321], [10.277596, 0.003447, 10.272862], [10.313915, 2.078758, 8.255244], [8.249959, 4.146131, 0.004012], [8.249959, 6.187103, 2.078509], [10.312094, 4.127569, 2.081234], [10.290445, 6.191061, 0.004146], [8.249959, 4.130008, 4.134745], [8.249959, 6.18597, 6.195224], [10.308527, 4.12911, 6.19434], [10.306558, 6.186869, 4.135792], [8.249959, 4.128139, 8.253055], [8.249959, 6.187033, 10.304941], [10.313915, 4.12595, 10.302436], [10.308527, 6.186854, 8.252084], [8.249959, 8.228522, 0.004276], [8.249959, 10.302902, 2.078292], [10.309526, 8.249688, 2.083181], [10.265658, 10.267289, 0.005273], [8.249959, 8.244418, 4.136776], [8.249959, 10.302685, 6.194091], [10.306558, 8.245402, 6.194325], [10.309526, 10.298013, 4.131506], [8.249959, 8.246449, 8.251186], [8.249959, 10.308435, 10.305206], [10.310888, 8.251194, 10.300842], [10.312094, 10.29996, 8.253625], [2.063509, 0.035252, -0.026958]]}}, {"cell": "clean Σ9(221) tilt boundary", "k_mesh": [4, 4, 2], "energy_eV": -1263693.6479817806, "stress_GPa": [[1.8215, -0.0, -0.0], [-0.0, 0.8446, -0.0224], [-0.0, -0.0224, 0.1522]], "total_site_moment_bohr_magnetons": 0.0, "start_made_by": "relaxation in the learned potential PET-OMat", "start_angstrom": {"symbols": ["Au", "Au", "Au", "Au", "Au", "Au", "Au", "Au", "Au", "Au", "Au", "Au", "Au", "Au", "Au", "Au", "Au", "Au", "Au", "Au", "Au", "Au", "Au", "Au", "Au", "Au", "Au", "Au", "Au", "Au", "Au", "Au", "Au", "Au", "Au", "Au", "Au", "Au", "Au", "Au", "Au", "Au", "Au", "Au", "Au", "Au", "Au", "Au", "Au", "Au", "Au", "Au", "Au", "Au", "Au", "Au", "Au", "Au", "Au", "Au", "Au", "Au", "Au", "Au", "Au", "Au", "Au", "Au", "Au", "Au", "Au", "Au", "Au", "Au", "Au", "Au", "Au", "Au", "Au", "Au", "Au", "Au", "Au", "Au", "Au", "Au", "Au", "Au", "Au", "Au", "Au", "Au", "Au", "Au", "Au", "Au"], "cell": [[8.748961, -0.0, -0.0], [-0.0, 8.748961, -0.0], [-0.0, 0.874896, 22.723757]], "positions": [[0.733412, 8.960013, 17.651786], [2.191572, 2.654693, 18.190773], [0.733412, 5.008933, 18.8799], [2.191572, 7.443583, 19.701152], [0.733412, 1.157521, 20.371398], [2.191572, 3.588873, 20.951993], [0.733412, 5.997183, 21.730097], [2.191572, 8.419217, 22.417087], [0.733412, 1.274692, 0.333305], [2.191572, 3.696726, 1.020296], [0.733412, 6.105035, 1.798399], [2.191572, 8.536388, 2.378995], [0.733412, 2.250326, 3.049241], [2.191572, 4.684976, 3.870492], [0.733412, 7.039216, 4.559619], [2.191572, 0.733896, 5.098607], [2.191572, 6.579051, 16.989356], [0.733412, 2.227644, 15.759791], [2.191572, 4.598527, 15.063931], [0.733412, 7.06246, 14.569688], [2.191572, 0.665099, 13.858661], [0.733412, 3.07793, 13.030464], [2.191572, 5.591557, 12.386317], [0.733412, 8.031318, 11.790418], [2.191572, 1.662591, 10.959975], [0.733412, 4.102352, 10.364076], [2.191572, 6.615979, 9.719929], [0.733412, 9.02881, 8.891731], [2.191572, 2.631449, 8.180705], [0.733412, 5.095382, 7.686462], [2.191572, 7.466265, 6.990602], [0.733412, 3.114858, 5.761037], [3.649732, 8.960013, 17.651786], [5.107893, 2.654693, 18.190773], [3.649732, 5.008933, 18.8799], [5.107893, 7.443583, 19.701152], [3.649732, 1.157521, 20.371398], [5.107893, 3.588873, 20.951993], [3.649732, 5.997183, 21.730097], [5.107893, 8.419217, 22.417087], [3.649732, 1.274692, 0.333305], [5.107893, 3.696726, 1.020296], [3.649732, 6.105035, 1.798399], [5.107893, 8.536388, 2.378995], [3.649732, 2.250326, 3.049241], [5.107893, 4.684976, 3.870492], [3.649732, 7.039216, 4.559619], [5.107893, 0.733896, 5.098607], [5.107893, 6.579051, 16.989356], [3.649732, 2.227644, 15.759791], [5.107893, 4.598527, 15.063931], [3.649732, 7.06246, 14.569688], [5.107893, 0.665099, 13.858661], [3.649732, 3.07793, 13.030464], [5.107893, 5.591557, 12.386317], [3.649732, 8.031318, 11.790418], [5.107893, 1.662591, 10.959975], [3.649732, 4.102352, 10.364076], [5.107893, 6.615979, 9.719929], [3.649732, 9.02881, 8.891731], [5.107893, 2.631449, 8.180705], [3.649732, 5.095382, 7.686462], [5.107893, 7.466265, 6.990602], [3.649732, 3.114858, 5.761037], [6.566053, 8.960013, 17.651786], [8.024213, 2.654693, 18.190773], [6.566053, 5.008933, 18.8799], [8.024213, 7.443583, 19.701152], [6.566053, 1.157521, 20.371398], [8.024213, 3.588873, 20.951993], [6.566053, 5.997183, 21.730097], [8.024213, 8.419217, 22.417087], [6.566053, 1.274692, 0.333305], [8.024213, 3.696726, 1.020296], [6.566053, 6.105035, 1.798399], [8.024213, 8.536388, 2.378995], [6.566053, 2.250326, 3.049241], [8.024213, 4.684976, 3.870492], [6.566053, 7.039216, 4.559619], [8.024213, 0.733896, 5.098607], [8.024213, 6.579051, 16.989356], [6.566053, 2.227644, 15.759791], [8.024213, 4.598527, 15.063931], [6.566053, 7.06246, 14.569688], [8.024213, 0.665099, 13.858661], [6.566053, 3.07793, 13.030464], [8.024213, 5.591557, 12.386317], [6.566053, 8.031318, 11.790418], [8.024213, 1.662591, 10.959975], [6.566053, 4.102352, 10.364076], [8.024213, 6.615979, 9.719929], [6.566053, 9.02881, 8.891731], [8.024213, 2.631449, 8.180705], [6.566053, 5.095382, 7.686462], [8.024213, 7.466265, 6.990602], [6.566053, 3.114858, 5.761037]]}, "relaxed_by_dft_angstrom": {"symbols": ["Au", "Au", "Au", "Au", "Au", "Au", "Au", "Au", "Au", "Au", "Au", "Au", "Au", "Au", "Au", "Au", "Au", "Au", "Au", "Au", "Au", "Au", "Au", "Au", "Au", "Au", "Au", "Au", "Au", "Au", "Au", "Au", "Au", "Au", "Au", "Au", "Au", "Au", "Au", "Au", "Au", "Au", "Au", "Au", "Au", "Au", "Au", "Au", "Au", "Au", "Au", "Au", "Au", "Au", "Au", "Au", "Au", "Au", "Au", "Au", "Au", "Au", "Au", "Au", "Au", "Au", "Au", "Au", "Au", "Au", "Au", "Au", "Au", "Au", "Au", "Au", "Au", "Au", "Au", "Au", "Au", "Au", "Au", "Au", "Au", "Au", "Au", "Au", "Au", "Au", "Au", "Au", "Au", "Au", "Au", "Au"], "cell": [[8.748961, 0.0, 0.0], [0.0, 8.748961, 0.0], [0.0, 0.874896, 22.723757]], "positions": [[0.733412, 8.955521, 17.629233], [2.191572, 2.656861, 18.177018], [0.733412, 5.007063, 18.882518], [2.191572, 7.455437, 19.694462], [0.733412, 1.166417, 20.348328], [2.191572, 3.591299, 20.96301], [0.733412, 6.002419, 21.722182], [2.191572, 8.431066, 22.413244], [0.733412, 1.262843, 0.337149], [2.191572, 3.69149, 1.02821], [0.733412, 6.10261, 1.787383], [2.191572, 8.527492, 2.402065], [0.733412, 2.238472, 3.055931], [2.191572, 4.686846, 3.867875], [0.733412, 7.037048, 4.573375], [2.191572, 0.738388, 5.12116], [2.191572, 6.568374, 16.993431], [0.733412, 2.22723, 15.748321], [2.191572, 4.59751, 15.075037], [0.733412, 7.068918, 14.577137], [2.191572, 0.666951, 13.856788], [0.733412, 3.088457, 13.025806], [2.191572, 5.590352, 12.39871], [0.733412, 8.030089, 11.785881], [2.191572, 1.66382, 10.964511], [0.733412, 4.103557, 10.351683], [2.191572, 6.605452, 9.724587], [0.733412, 9.026958, 8.893605], [2.191572, 2.624991, 8.173255], [0.733412, 5.096399, 7.675355], [2.191572, 7.466679, 7.002071], [0.733412, 3.125535, 5.756962], [3.649732, 8.955521, 17.629233], [5.107893, 2.656861, 18.177018], [3.649732, 5.007063, 18.882518], [5.107893, 7.455437, 19.694462], [3.649732, 1.166417, 20.348328], [5.107893, 3.591299, 20.96301], [3.649732, 6.002419, 21.722182], [5.107893, 8.431066, 22.413244], [3.649732, 1.262843, 0.337149], [5.107893, 3.69149, 1.02821], [3.649732, 6.10261, 1.787383], [5.107893, 8.527492, 2.402065], [3.649732, 2.238472, 3.055931], [5.107893, 4.686846, 3.867875], [3.649732, 7.037048, 4.573375], [5.107893, 0.738388, 5.12116], [5.107893, 6.568374, 16.993431], [3.649732, 2.22723, 15.748321], [5.107893, 4.59751, 15.075037], [3.649732, 7.068918, 14.577137], [5.107893, 0.666951, 13.856788], [3.649732, 3.088457, 13.025806], [5.107893, 5.590352, 12.39871], [3.649732, 8.030089, 11.785881], [5.107893, 1.66382, 10.964511], [3.649732, 4.103557, 10.351683], [5.107893, 6.605452, 9.724587], [3.649732, 9.026958, 8.893605], [5.107893, 2.624991, 8.173255], [3.649732, 5.096399, 7.675355], [5.107893, 7.466679, 7.002071], [3.649732, 3.125535, 5.756962], [6.566053, 8.955521, 17.629233], [8.024213, 2.656861, 18.177018], [6.566053, 5.007063, 18.882518], [8.024213, 7.455437, 19.694462], [6.566053, 1.166417, 20.348328], [8.024213, 3.591299, 20.96301], [6.566053, 6.002419, 21.722182], [8.024213, 8.431066, 22.413244], [6.566053, 1.262843, 0.337149], [8.024213, 3.69149, 1.02821], [6.566053, 6.10261, 1.787383], [8.024213, 8.527492, 2.402065], [6.566053, 2.238472, 3.055931], [8.024213, 4.686846, 3.867875], [6.566053, 7.037048, 4.573375], [8.024213, 0.738388, 5.12116], [8.024213, 6.568374, 16.993431], [6.566053, 2.22723, 15.748321], [8.024213, 4.59751, 15.075037], [6.566053, 7.068918, 14.577137], [8.024213, 0.666951, 13.856788], [6.566053, 3.088457, 13.025806], [8.024213, 5.590352, 12.39871], [6.566053, 8.030089, 11.785881], [8.024213, 1.66382, 10.964511], [6.566053, 4.103557, 10.351683], [8.024213, 6.605452, 9.724587], [6.566053, 9.026958, 8.893605], [8.024213, 2.624991, 8.173255], [6.566053, 5.096399, 7.675355], [8.024213, 7.466679, 7.002071], [6.566053, 3.125535, 5.756962]]}}, {"cell": "Σ9(221) tilt boundary with one O", "site": "interstitial, with like sites only 2.91 Å apart, 5 neighbours at 2.18–2.50 Å and the next at 3.11", "energy_from_the_grain_eV": -0.494, "k_mesh": [4, 4, 2], "energy_eV": -1264258.8441024618, "stress_GPa": [[1.0531, -0.0, -0.0], [-0.0, 0.2095, 0.1809], [-0.0, 0.1809, -0.4633]], "total_site_moment_bohr_magnetons": 0.0, "start_made_by": "relaxation in the learned potential PET-OMat", "start_angstrom": {"symbols": ["Au", "Au", "Au", "Au", "Au", "Au", "Au", "Au", "Au", "Au", "Au", "Au", "Au", "Au", "Au", "Au", "Au", "Au", "Au", "Au", "Au", "Au", "Au", "Au", "Au", "Au", "Au", "Au", "Au", "Au", "Au", "Au", "Au", "Au", "Au", "Au", "Au", "Au", "Au", "Au", "Au", "Au", "Au", "Au", "Au", "Au", "Au", "Au", "Au", "Au", "Au", "Au", "Au", "Au", "Au", "Au", "Au", "Au", "Au", "Au", "Au", "Au", "Au", "Au", "Au", "Au", "Au", "Au", "Au", "Au", "Au", "Au", "Au", "Au", "Au", "Au", "Au", "Au", "Au", "Au", "Au", "Au", "Au", "Au", "Au", "Au", "Au", "Au", "Au", "Au", "Au", "Au", "Au", "Au", "Au", "Au", "O"], "cell": [[8.748961, 0.0, 0.0], [0.0, 8.748961, 0.0], [0.0, 0.874896, 22.723757]], "positions": [[0.733886, 8.953545, 17.632393], [2.190889, 2.662509, 18.180205], [0.733886, 5.013671, 18.89056], [2.188655, 7.473265, 19.690139], [0.733886, 1.203684, 20.340325], [2.192332, 3.626998, 20.970688], [0.733886, 6.041853, 21.725357], [2.187549, 8.492473, 22.387944], [0.733886, 1.318885, 0.337248], [2.193438, 3.737425, 1.031251], [0.733886, 6.159044, 1.763213], [2.183561, 8.592461, 2.39918], [0.733886, 2.274195, 3.069777], [2.187841, 4.71976, 3.84719], [0.733886, 7.072368, 4.552159], [2.176129, 0.749456, 5.16055], [2.191257, 6.564469, 17.00118], [0.733886, 2.21341, 15.756492], [2.191752, 4.580729, 15.09975], [0.733886, 7.047922, 14.589733], [2.189775, 0.64217, 13.870867], [0.733886, 3.060991, 13.047033], [2.193591, 5.55781, 12.421446], [0.733886, 7.985203, 11.798718], [2.190443, 1.614703, 10.993848], [0.733886, 4.067173, 10.392302], [2.190953, 6.578192, 9.747251], [0.733886, 8.97837, 8.901053], [2.180131, 2.595947, 8.238371], [0.733886, 5.072026, 7.723329], [2.193548, 7.42852, 6.988526], [0.733886, 3.15319, 5.771383], [3.649139, 8.951937, 17.630609], [5.108367, 2.660933, 18.186004], [3.651388, 5.010929, 18.882209], [5.108367, 7.47579, 19.688939], [3.650168, 1.204661, 20.330802], [5.108367, 3.631986, 20.98301], [3.646368, 6.042318, 21.704074], [5.108367, 8.490804, 22.384371], [3.649117, 1.310352, 0.330506], [5.108367, 3.750658, 1.02014], [3.615721, 6.191328, 1.721012], [5.108367, 8.585821, 2.387317], [3.648218, 2.279318, 3.059534], [5.108367, 4.774876, 3.655317], [3.639043, 7.102722, 4.530695], [5.108367, 0.758415, 5.124462], [5.108367, 6.567856, 17.00022], [3.649696, 2.213795, 15.757372], [5.108367, 4.580671, 15.103351], [3.649096, 7.045877, 14.588247], [5.108367, 0.642163, 13.881248], [3.650469, 3.064466, 13.048686], [5.108367, 5.561048, 12.422226], [3.65029, 7.996141, 11.809594], [5.108367, 1.612173, 11.002882], [3.656065, 4.059623, 10.389942], [5.108367, 6.597049, 9.749467], [3.640698, 8.986105, 8.905941], [5.108367, 2.569099, 8.234263], [3.61589, 5.088893, 7.774734], [5.108367, 7.474469, 6.998465], [3.544881, 3.033591, 5.78974], [6.567594, 8.951937, 17.630609], [8.025844, 2.662509, 18.180205], [6.565345, 5.010929, 18.882209], [8.028078, 7.473265, 19.690139], [6.566565, 1.204661, 20.330802], [8.024401, 3.626998, 20.970688], [6.570366, 6.042318, 21.704074], [8.029185, 8.492473, 22.387944], [6.567616, 1.310352, 0.330506], [8.023295, 3.737425, 1.031251], [6.601012, 6.191328, 1.721012], [8.033172, 8.592461, 2.39918], [6.568515, 2.279318, 3.059534], [8.028892, 4.71976, 3.84719], [6.57769, 7.102722, 4.530695], [8.040605, 0.749456, 5.16055], [8.025476, 6.564469, 17.00118], [6.567037, 2.213795, 15.757372], [8.024981, 4.580729, 15.09975], [6.567638, 7.045877, 14.588247], [8.026959, 0.64217, 13.870867], [6.566264, 3.064466, 13.048686], [8.023142, 5.55781, 12.421446], [6.566444, 7.996141, 11.809594], [8.026291, 1.614703, 10.993848], [6.560668, 4.059623, 10.389942], [8.02578, 6.578192, 9.747251], [6.576035, 8.986105, 8.905941], [8.036602, 2.595947, 8.238371], [6.600844, 5.088893, 7.774734], [8.023185, 7.42852, 6.988526], [6.671852, 3.033591, 5.78974], [5.108367, 4.674965, 5.876745]]}, "relaxed_by_dft_angstrom": {"symbols": ["Au", "Au", "Au", "Au", "Au", "Au", "Au", "Au", "Au", "Au", "Au", "Au", "Au", "Au", "Au", "Au", "Au", "Au", "Au", "Au", "Au", "Au", "Au", "Au", "Au", "Au", "Au", "Au", "Au", "Au", "Au", "Au", "Au", "Au", "Au", "Au", "Au", "Au", "Au", "Au", "Au", "Au", "Au", "Au", "Au", "Au", "Au", "Au", "Au", "Au", "Au", "Au", "Au", "Au", "Au", "Au", "Au", "Au", "Au", "Au", "Au", "Au", "Au", "Au", "Au", "Au", "Au", "Au", "Au", "Au", "Au", "Au", "Au", "Au", "Au", "Au", "Au", "Au", "Au", "Au", "Au", "Au", "Au", "Au", "Au", "Au", "Au", "Au", "Au", "Au", "Au", "Au", "Au", "Au", "Au", "Au", "O"], "cell": [[8.748961, 0.0, 0.0], [0.0, 8.748961, 0.0], [0.0, 0.874896, 22.723757]], "positions": [[0.733886, 8.964011, 17.636498], [2.190224, 2.671948, 18.180292], [0.733886, 5.022962, 18.888058], [2.188278, 7.474645, 19.689745], [0.733886, 1.198666, 20.347308], [2.192335, 3.621788, 20.964176], [0.733886, 6.033082, 21.722256], [2.188944, 8.48191, 22.388143], [0.733886, 1.318454, 0.333317], [2.194759, 3.734977, 1.025952], [0.733886, 6.151489, 1.766676], [2.185702, 8.596882, 2.384395], [0.733886, 2.280849, 3.061516], [2.186118, 4.721268, 3.84882], [0.733886, 7.065872, 4.542822], [2.17182, 0.732853, 5.13841], [2.192623, 6.577237, 16.998874], [0.733886, 2.221088, 15.759291], [2.191788, 4.588, 15.102011], [0.733886, 7.053892, 14.586384], [2.191274, 0.647262, 13.871597], [0.733886, 3.063697, 13.052966], [2.194023, 5.553669, 12.418248], [0.733886, 7.983199, 11.806305], [2.189965, 1.613195, 11.002957], [0.733886, 4.070655, 10.396711], [2.189506, 6.579135, 9.745854], [0.733886, 8.972438, 8.904595], [2.177913, 2.595283, 8.265836], [0.733886, 5.071541, 7.716054], [2.196281, 7.429195, 6.986234], [0.733886, 3.133553, 5.776731], [3.649462, 8.95993, 17.636597], [5.108367, 2.665021, 18.186533], [3.652184, 5.015335, 18.876923], [5.108367, 7.476563, 19.68934], [3.649012, 1.202294, 20.339799], [5.108367, 3.625402, 20.976414], [3.647754, 6.032928, 21.69886], [5.108367, 8.484328, 22.384603], [3.651578, 1.315124, 0.337844], [5.108367, 3.756498, 1.019119], [3.616915, 6.192748, 1.71962], [5.108367, 8.597581, 2.388027], [3.655257, 2.304263, 3.072856], [5.108367, 4.811808, 3.658043], [3.637173, 7.119038, 4.527358], [5.108367, 0.775289, 5.134984], [5.108367, 6.578722, 16.996777], [3.650093, 2.219076, 15.759811], [5.108367, 4.586303, 15.101379], [3.647884, 7.0466, 14.582268], [5.108367, 0.644974, 13.883868], [3.651035, 3.065927, 13.051374], [5.108367, 5.55757, 12.415866], [3.653936, 7.989716, 11.808746], [5.108367, 1.608315, 11.007893], [3.658833, 4.056242, 10.388367], [5.108367, 6.585202, 9.732449], [3.63921, 8.980212, 8.915006], [5.108367, 2.557179, 8.242346], [3.612136, 5.085381, 7.770558], [5.108367, 7.470104, 6.995753], [3.501708, 3.017677, 5.810839], [6.567271, 8.95993, 17.636597], [8.02651, 2.671948, 18.180292], [6.564549, 5.015335, 18.876923], [8.028455, 7.474645, 19.689745], [6.567721, 1.202294, 20.339799], [8.024399, 3.621788, 20.964176], [6.56898, 6.032928, 21.69886], [8.02779, 8.48191, 22.388143], [6.565156, 1.315124, 0.337844], [8.021974, 3.734977, 1.025952], [6.599819, 6.192748, 1.71962], [8.031032, 8.596882, 2.384395], [6.561476, 2.304263, 3.072856], [8.030616, 4.721268, 3.84882], [6.57956, 7.119038, 4.527358], [8.044913, 0.732853, 5.13841], [8.02411, 6.577237, 16.998874], [6.56664, 2.219076, 15.759811], [8.024946, 4.588, 15.102011], [6.568849, 7.0466, 14.582268], [8.025459, 0.647262, 13.871597], [6.565698, 3.065927, 13.051374], [8.02271, 5.553669, 12.418248], [6.562797, 7.989716, 11.808746], [8.026768, 1.613195, 11.002957], [6.557901, 4.056242, 10.388367], [8.027227, 6.579135, 9.745854], [6.577524, 8.980212, 8.915006], [8.03882, 2.595283, 8.265836], [6.604598, 5.085381, 7.770558], [8.020452, 7.429195, 6.986234], [6.715026, 3.017677, 5.810839], [5.108367, 4.592409, 5.826049]]}}, {"cell": "Σ9(221) tilt boundary with one O", "site": "interstitial, with like sites only 2.91 Å apart, 4 neighbours at 2.21–2.46 Å and the next at 2.83", "energy_from_the_grain_eV": -0.49, "k_mesh": [4, 4, 2], "energy_eV": -1264258.8464070207, "stress_GPa": [[0.9906, -0.0, -0.0], [-0.0, 0.1332, 0.0972], [-0.0, 0.0972, -0.2971]], "total_site_moment_bohr_magnetons": 0.0, "start_made_by": "relaxation in the learned potential PET-OMat", "start_angstrom": {"symbols": ["Au", "Au", "Au", "Au", "Au", "Au", "Au", "Au", "Au", "Au", "Au", "Au", "Au", "Au", "Au", "Au", "Au", "Au", "Au", "Au", "Au", "Au", "Au", "Au", "Au", "Au", "Au", "Au", "Au", "Au", "Au", "Au", "Au", "Au", "Au", "Au", "Au", "Au", "Au", "Au", "Au", "Au", "Au", "Au", "Au", "Au", "Au", "Au", "Au", "Au", "Au", "Au", "Au", "Au", "Au", "Au", "Au", "Au", "Au", "Au", "Au", "Au", "Au", "Au", "Au", "Au", "Au", "Au", "Au", "Au", "Au", "Au", "Au", "Au", "Au", "Au", "Au", "Au", "Au", "Au", "Au", "Au", "Au", "Au", "Au", "Au", "Au", "Au", "Au", "Au", "Au", "Au", "Au", "Au", "Au", "Au", "O"], "cell": [[8.748961, 0.0, 0.0], [0.0, 8.748961, 0.0], [0.0, 0.874896, 22.723757]], "positions": [[0.733886, 8.908141, 17.639012], [2.181007, 2.616827, 18.199765], [0.733886, 4.97192, 18.91437], [2.19388, 7.428494, 19.721336], [0.733886, 1.140758, 20.362013], [2.191782, 3.568875, 20.990632], [0.733886, 5.988673, 21.741762], [2.19064, 8.422272, 22.430914], [0.733886, 1.25822, 0.350965], [2.190206, 3.689142, 1.04912], [0.733886, 6.102624, 1.801938], [2.189895, 8.530106, 2.415994], [0.733886, 2.247054, 3.070889], [2.191828, 4.697353, 3.886246], [0.733886, 7.0499, 4.582714], [2.1926, 0.756586, 5.125532], [2.201846, 6.534736, 17.03341], [0.733886, 2.171472, 15.758589], [2.156404, 4.564325, 15.115593], [0.733886, 7.114719, 14.636396], [2.200333, 0.696465, 13.825261], [0.733886, 3.097002, 13.029994], [2.184051, 5.63221, 12.416456], [0.733886, 8.055302, 11.785163], [2.190051, 1.704802, 10.957263], [0.733886, 4.168599, 10.38236], [2.18631, 6.637631, 9.720265], [0.733886, 9.064062, 8.893564], [2.187658, 2.668843, 8.193139], [0.733886, 5.123607, 7.669335], [2.188107, 7.496858, 7.008003], [0.733886, 3.136999, 5.772056], [3.64514, 8.933728, 17.669145], [5.108366, 2.622012, 18.201164], [3.639556, 4.958358, 18.931704], [5.108366, 7.444913, 19.74397], [3.648833, 1.149877, 20.369997], [5.108366, 3.567026, 20.999826], [3.650998, 5.987836, 21.751953], [5.108366, 8.425454, 22.443352], [3.648949, 1.253333, 0.359743], [5.108366, 3.68847, 1.055268], [3.648543, 6.102898, 1.805452], [5.108366, 8.528806, 2.42273], [3.649078, 2.247719, 3.070297], [5.108366, 4.698983, 3.887603], [3.648857, 7.049184, 4.585399], [5.108366, 0.756743, 5.125191], [5.108366, 6.452819, 17.106024], [3.639456, 2.252191, 15.778541], [5.108366, 4.59316, 15.069246], [3.530081, 6.965339, 14.508794], [5.108366, 0.897312, 13.678902], [3.607878, 3.191049, 13.009905], [5.108366, 5.636108, 12.386193], [3.64863, 8.071968, 11.7575], [5.108366, 1.72138, 10.961625], [3.646214, 4.155997, 10.329877], [5.108366, 6.64279, 9.715061], [3.647983, 9.065508, 8.880538], [5.108366, 2.661745, 8.197918], [3.650302, 5.132107, 7.656268], [5.108366, 7.497053, 7.005692], [3.651919, 3.135426, 5.773575], [6.571592, 8.933728, 17.669145], [8.035725, 2.616827, 18.199765], [6.577176, 4.958358, 18.931704], [8.022852, 7.428494, 19.721336], [6.567899, 1.149877, 20.369997], [8.024951, 3.568875, 20.990632], [6.565735, 5.987836, 21.751953], [8.026093, 8.422272, 22.430914], [6.567784, 1.253333, 0.359743], [8.026527, 3.689142, 1.04912], [6.56819, 6.102898, 1.805452], [8.026837, 8.530106, 2.415994], [6.567655, 2.247719, 3.070297], [8.024905, 4.697353, 3.886246], [6.567875, 7.049184, 4.585399], [8.024133, 0.756586, 5.125532], [8.014886, 6.534736, 17.03341], [6.577277, 2.252191, 15.778541], [8.060328, 4.564325, 15.115593], [6.686651, 6.965339, 14.508794], [8.0164, 0.696465, 13.825261], [6.608855, 3.191049, 13.009905], [8.032682, 5.63221, 12.416456], [6.568103, 8.071968, 11.7575], [8.026681, 1.704802, 10.957263], [6.570518, 4.155997, 10.329877], [8.030423, 6.637631, 9.720265], [6.568749, 9.065508, 8.880538], [8.029074, 2.668843, 8.193139], [6.56643, 5.132107, 7.656268], [8.028626, 7.496858, 7.008003], [6.564813, 3.135426, 5.773575], [5.108366, 8.248413, 15.398452]]}, "relaxed_by_dft_angstrom": {"symbols": ["Au", "Au", "Au", "Au", "Au", "Au", "Au", "Au", "Au", "Au", "Au", "Au", "Au", "Au", "Au", "Au", "Au", "Au", "Au", "Au", "Au", "Au", "Au", "Au", "Au", "Au", "Au", "Au", "Au", "Au", "Au", "Au", "Au", "Au", "Au", "Au", "Au", "Au", "Au", "Au", "Au", "Au", "Au", "Au", "Au", "Au", "Au", "Au", "Au", "Au", "Au", "Au", "Au", "Au", "Au", "Au", "Au", "Au", "Au", "Au", "Au", "Au", "Au", "Au", "Au", "Au", "Au", "Au", "Au", "Au", "Au", "Au", "Au", "Au", "Au", "Au", "Au", "Au", "Au", "Au", "Au", "Au", "Au", "Au", "Au", "Au", "Au", "Au", "Au", "Au", "Au", "Au", "Au", "Au", "Au", "Au", "O"], "cell": [[8.748961, 0.0, 0.0], [0.0, 8.748961, 0.0], [0.0, 0.874896, 22.723757]], "positions": [[0.733886, 8.910826, 17.627654], [2.18076, 2.617912, 18.207788], [0.733886, 4.97581, 18.904617], [2.192759, 7.430306, 19.714932], [0.733886, 1.141906, 20.364025], [2.19081, 3.575092, 20.990715], [0.733886, 5.993742, 21.740184], [2.191296, 8.420786, 22.429506], [0.733886, 1.259486, 0.352053], [2.188564, 3.689381, 1.044759], [0.733886, 6.102315, 1.804339], [2.188539, 8.526828, 2.416304], [0.733886, 2.24118, 3.071191], [2.191561, 4.688498, 3.883306], [0.733886, 7.03883, 4.589236], [2.193274, 0.750742, 5.126762], [2.207431, 6.538491, 17.028392], [0.733886, 2.188512, 15.762869], [2.150287, 4.567481, 15.104104], [0.733886, 7.130294, 14.634225], [2.202745, 0.706869, 13.837855], [0.733886, 3.089557, 13.022069], [2.178996, 5.626489, 12.395128], [0.733886, 8.067187, 11.788822], [2.195319, 1.703489, 10.953808], [0.733886, 4.159464, 10.36957], [2.190523, 6.64415, 9.72182], [0.733886, 9.061625, 8.900331], [2.187066, 2.664158, 8.186997], [0.733886, 5.122534, 7.667326], [2.188143, 7.496709, 7.010833], [0.733886, 3.129791, 5.771725], [3.64375, 8.940178, 17.672424], [5.108366, 2.61824, 18.215215], [3.639922, 4.959416, 18.933389], [5.108366, 7.453703, 19.741389], [3.647399, 1.15377, 20.379587], [5.108366, 3.570077, 21.006372], [3.65166, 5.990405, 21.749503], [5.108366, 8.420617, 22.442322], [3.646977, 1.255571, 0.365133], [5.108366, 3.688974, 1.054527], [3.646663, 6.100258, 1.808072], [5.108366, 8.524996, 2.414725], [3.649003, 2.245849, 3.070106], [5.108366, 4.695486, 3.886035], [3.646322, 7.042758, 4.585693], [5.108366, 0.74809, 5.116553], [5.108366, 6.462124, 17.114364], [3.641629, 2.271093, 15.793122], [5.108366, 4.610178, 15.067107], [3.498352, 6.951917, 14.493158], [5.108366, 0.907553, 13.709541], [3.612566, 3.185746, 13.01471], [5.108366, 5.64166, 12.380839], [3.652953, 8.079755, 11.77689], [5.108366, 1.719243, 10.964203], [3.648756, 4.154086, 10.329656], [5.108366, 6.64933, 9.714542], [3.653061, 9.0654, 8.881933], [5.108366, 2.665702, 8.198474], [3.649049, 5.128863, 7.657123], [5.108366, 7.493061, 7.002325], [3.654349, 3.128753, 5.773406], [6.572982, 8.940178, 17.672424], [8.035973, 2.617912, 18.207788], [6.57681, 4.959416, 18.933389], [8.023973, 7.430306, 19.714932], [6.569334, 1.15377, 20.379587], [8.025923, 3.575092, 20.990715], [6.565072, 5.990405, 21.749503], [8.025436, 8.420786, 22.429506], [6.569755, 1.255571, 0.365133], [8.028169, 3.689381, 1.044759], [6.57007, 6.100258, 1.808072], [8.028194, 8.526828, 2.416304], [6.56773, 2.245849, 3.070106], [8.025171, 4.688498, 3.883306], [6.570411, 7.042758, 4.585693], [8.023458, 0.750742, 5.126762], [8.009301, 6.538491, 17.028392], [6.575103, 2.271093, 15.793122], [8.066446, 4.567481, 15.104104], [6.71838, 6.951917, 14.493158], [8.013987, 0.706869, 13.837855], [6.604167, 3.185746, 13.01471], [8.037736, 5.626489, 12.395128], [6.563779, 8.079755, 11.77689], [8.021413, 1.703489, 10.953808], [6.567976, 4.154086, 10.329656], [8.02621, 6.64415, 9.72182], [6.563672, 9.0654, 8.881933], [8.029667, 2.664158, 8.186997], [6.567683, 5.128863, 7.657123], [8.02859, 7.496709, 7.010833], [6.562383, 3.128753, 5.773406], [5.108366, 8.193834, 15.371969]]}}, {"cell": "Σ9(221) tilt boundary with one O", "site": "interstitial, with like sites only 2.91 Å apart, 5 neighbours at 2.19–2.43 Å and the next at 3.13", "energy_from_the_grain_eV": -0.43, "k_mesh": [4, 4, 2], "energy_eV": -1264258.7880988955, "stress_GPa": [[1.2225, -0.0, -0.0], [-0.0, 0.1043, -0.0311], [-0.0, -0.0311, -0.2683]], "total_site_moment_bohr_magnetons": 0.0, "start_made_by": "relaxation in the learned potential PET-OMat", "start_angstrom": {"symbols": ["Au", "Au", "Au", "Au", "Au", "Au", "Au", "Au", "Au", "Au", "Au", "Au", "Au", "Au", "Au", "Au", "Au", "Au", "Au", "Au", "Au", "Au", "Au", "Au", "Au", "Au", "Au", "Au", "Au", "Au", "Au", "Au", "Au", "Au", "Au", "Au", "Au", "Au", "Au", "Au", "Au", "Au", "Au", "Au", "Au", "Au", "Au", "Au", "Au", "Au", "Au", "Au", "Au", "Au", "Au", "Au", "Au", "Au", "Au", "Au", "Au", "Au", "Au", "Au", "Au", "Au", "Au", "Au", "Au", "Au", "Au", "Au", "Au", "Au", "Au", "Au", "Au", "Au", "Au", "Au", "Au", "Au", "Au", "Au", "Au", "Au", "Au", "Au", "Au", "Au", "Au", "Au", "Au", "Au", "Au", "Au", "O"], "cell": [[8.748961, 0.0, 0.0], [0.0, 8.748961, 0.0], [0.0, 0.874896, 22.723757]], "positions": [[0.737005, 8.961821, 17.621658], [2.194998, 2.658203, 18.188383], [0.736116, 5.008873, 18.883052], [2.195306, 7.46074, 19.691342], [0.73496, 1.169287, 20.340566], [2.19368, 3.59943, 20.968155], [0.737059, 6.00398, 21.712965], [2.19721, 8.432837, 22.397726], [0.739564, 1.25243, 0.330298], [2.189463, 3.69049, 1.025633], [0.729109, 6.105231, 1.774998], [2.192453, 8.525364, 2.379491], [0.72501, 2.224624, 3.049608], [2.140896, 4.642622, 3.797143], [0.732066, 7.017932, 4.583981], [2.135495, 0.716419, 5.111415], [2.194082, 6.576034, 17.001994], [0.736975, 2.244792, 15.757558], [2.194702, 4.609798, 15.088405], [0.735396, 7.084509, 14.590465], [2.196861, 0.683901, 13.877013], [0.739152, 3.103685, 13.036779], [2.193915, 5.611152, 12.42132], [0.737601, 8.048081, 11.808072], [2.197583, 1.677733, 10.987953], [0.738341, 4.12077, 10.368473], [2.185969, 6.630715, 9.751045], [0.727781, 9.035319, 8.922465], [2.176132, 2.637116, 8.211266], [0.728504, 5.109228, 7.693324], [2.183812, 7.50348, 7.034201], [0.728609, 3.118894, 5.781046], [3.653535, 8.961316, 17.619014], [5.112071, 2.658203, 18.188383], [3.653535, 5.008063, 18.878697], [5.111763, 7.46074, 19.691342], [3.653535, 1.17173, 20.334058], [5.113389, 3.59943, 20.968155], [3.653535, 6.002379, 21.712508], [5.109859, 8.432837, 22.397726], [3.653535, 1.268951, 0.316507], [5.117606, 3.69049, 1.025633], [3.653535, 6.088372, 1.764475], [5.114616, 8.525364, 2.379491], [3.653535, 2.225427, 3.036987], [5.166174, 4.642622, 3.797143], [3.653535, 7.165364, 4.478376], [5.171574, 0.716419, 5.111415], [5.112987, 6.576034, 17.001994], [3.653535, 2.248366, 15.756473], [5.112367, 4.609798, 15.088405], [3.653535, 7.085381, 14.593581], [5.110208, 0.683901, 13.877013], [3.653535, 3.114223, 13.029237], [5.113154, 5.611152, 12.42132], [3.653535, 8.048355, 11.806847], [5.109486, 1.677733, 10.987953], [3.653535, 4.131742, 10.366963], [5.1211, 6.630715, 9.751045], [3.653535, 9.04788, 8.913913], [5.130937, 2.637116, 8.211266], [3.653535, 5.098328, 7.781316], [5.123257, 7.50348, 7.034201], [3.653535, 2.896777, 5.779736], [6.570064, 8.961821, 17.621658], [8.028015, 2.661059, 18.182345], [6.570954, 5.008873, 18.883052], [8.028015, 7.462196, 19.69179], [6.572109, 1.169287, 20.340566], [8.028015, 3.588459, 20.966901], [6.57001, 6.00398, 21.712965], [8.028015, 8.426559, 22.40896], [6.567505, 1.25243, 0.330298], [8.028015, 3.683111, 1.010739], [6.57796, 6.105231, 1.774998], [8.028015, 8.521602, 2.399414], [6.582059, 2.224624, 3.049608], [8.028015, 4.676506, 3.874407], [6.575003, 7.017932, 4.583981], [8.028015, 0.730202, 5.116908], [8.028015, 6.573979, 17.00158], [6.570094, 2.244792, 15.757558], [8.028015, 4.609936, 15.081868], [6.571673, 7.084509, 14.590465], [8.028015, 0.683906, 13.869388], [6.567917, 3.103685, 13.036779], [8.028015, 5.603683, 12.410776], [6.569468, 8.048081, 11.808072], [8.028015, 1.682246, 10.982818], [6.568728, 4.12077, 10.368473], [8.028015, 6.619945, 9.746703], [6.579288, 9.035319, 8.922465], [8.028015, 2.63431, 8.19245], [6.578565, 5.109228, 7.693324], [8.028015, 7.469476, 7.010527], [6.57846, 3.118894, 5.781046], [3.653535, 5.172415, 5.577339]]}, "relaxed_by_dft_angstrom": {"symbols": ["Au", "Au", "Au", "Au", "Au", "Au", "Au", "Au", "Au", "Au", "Au", "Au", "Au", "Au", "Au", "Au", "Au", "Au", "Au", "Au", "Au", "Au", "Au", "Au", "Au", "Au", "Au", "Au", "Au", "Au", "Au", "Au", "Au", "Au", "Au", "Au", "Au", "Au", "Au", "Au", "Au", "Au", "Au", "Au", "Au", "Au", "Au", "Au", "Au", "Au", "Au", "Au", "Au", "Au", "Au", "Au", "Au", "Au", "Au", "Au", "Au", "Au", "Au", "Au", "Au", "Au", "Au", "Au", "Au", "Au", "Au", "Au", "Au", "Au", "Au", "Au", "Au", "Au", "Au", "Au", "Au", "Au", "Au", "Au", "Au", "Au", "Au", "Au", "Au", "Au", "Au", "Au", "Au", "Au", "Au", "Au", "O"], "cell": [[8.748961, 0.0, 0.0], [0.0, 8.748961, 0.0], [0.0, 0.874896, 22.723757]], "positions": [[0.737794, 8.965844, 17.62823], [2.194358, 2.656586, 18.195441], [0.736772, 5.012547, 18.880116], [2.195088, 7.459102, 19.691653], [0.732697, 1.166524, 20.351005], [2.194665, 3.595695, 20.963191], [0.737322, 5.999838, 21.711523], [2.198281, 8.427199, 22.40194], [0.740584, 1.259103, 0.329804], [2.189263, 3.691536, 1.016077], [0.726221, 6.107908, 1.774452], [2.194687, 8.52944, 2.378173], [0.726543, 2.226377, 3.047021], [2.132082, 4.647193, 3.782443], [0.734462, 7.014055, 4.582388], [2.13673, 0.705865, 5.105074], [2.194851, 6.579859, 17.000509], [0.737576, 2.248185, 15.761471], [2.194751, 4.612207, 15.088113], [0.73505, 7.08779, 14.586704], [2.196345, 0.686611, 13.878848], [0.736691, 3.104344, 13.039323], [2.192334, 5.609906, 12.420949], [0.738005, 8.047306, 11.806938], [2.197548, 1.680091, 10.989967], [0.739606, 4.119988, 10.364898], [2.183091, 6.631056, 9.748769], [0.727006, 9.037252, 8.924536], [2.176756, 2.639365, 8.212683], [0.730501, 5.104933, 7.6796], [2.185602, 7.510001, 7.03632], [0.731649, 3.11, 5.773217], [3.653535, 8.962126, 17.625688], [5.112711, 2.656586, 18.195441], [3.653535, 5.008602, 18.877455], [5.111981, 7.459102, 19.691653], [3.653535, 1.167534, 20.344511], [5.112404, 3.595695, 20.963191], [3.653535, 6.00156, 21.713332], [5.108788, 8.427199, 22.40194], [3.653535, 1.268202, 0.323707], [5.117806, 3.691536, 1.016077], [3.653535, 6.089377, 1.771841], [5.112383, 8.52944, 2.378173], [3.653535, 2.248821, 3.039731], [5.174987, 4.647193, 3.782443], [3.653535, 7.152617, 4.479834], [5.170339, 0.705865, 5.105074], [5.112218, 6.579859, 17.000509], [3.653535, 2.250575, 15.764781], [5.112319, 4.612207, 15.088113], [3.653535, 7.085292, 14.590255], [5.110725, 0.686611, 13.878848], [3.653535, 3.111449, 13.038002], [5.114735, 5.609906, 12.420949], [3.653535, 8.047406, 11.810316], [5.109521, 1.680091, 10.989967], [3.653535, 4.132289, 10.376704], [5.123978, 6.631056, 9.748769], [3.653535, 9.048787, 8.922643], [5.130314, 2.639365, 8.212683], [3.653535, 5.103888, 7.797305], [5.121467, 7.510001, 7.03632], [3.653535, 2.88153, 5.7761], [6.569275, 8.965844, 17.62823], [8.028015, 2.667672, 18.182022], [6.570297, 5.012547, 18.880116], [8.028015, 7.459401, 19.691732], [6.574372, 1.166524, 20.351005], [8.028015, 3.588838, 20.960143], [6.569747, 5.999838, 21.711523], [8.028015, 8.420061, 22.408853], [6.566485, 1.259103, 0.329804], [8.028015, 3.6846, 1.007974], [6.580848, 6.107908, 1.774452], [8.028015, 8.526903, 2.388975], [6.580526, 2.226377, 3.047021], [8.028015, 4.678979, 3.881787], [6.572608, 7.014055, 4.582388], [8.028015, 0.721487, 5.109257], [8.028015, 6.584116, 16.998468], [6.569493, 2.248185, 15.761471], [8.028015, 4.615741, 15.081783], [6.572019, 7.08779, 14.586704], [8.028015, 0.687703, 13.867742], [6.570378, 3.104344, 13.039323], [8.028015, 5.601578, 12.403574], [6.569064, 8.047306, 11.806938], [8.028015, 1.682778, 10.98272], [6.567463, 4.119988, 10.364898], [8.028015, 6.614972, 9.736522], [6.580063, 9.037252, 8.924536], [8.028015, 2.635522, 8.190139], [6.576568, 5.104933, 7.6796], [8.028015, 7.469378, 7.009931], [6.57542, 3.11, 5.773217], [3.653535, 5.146025, 5.612612]]}}, {"cell": "Σ9(221) tilt boundary with one O", "site": "in place of one Au, 1.3 Å from site 10, with like sites only 2.92 Å apart, 3 neighbours at 2.13–2.16 Å and the next at 3.18", "energy_from_the_grain_eV": -0.16, "k_mesh": [4, 4, 2], "energy_eV": -1251095.0208457368, "stress_GPa": [[1.467, -0.0, -0.0], [-0.0, 0.8775, 0.197], [-0.0, 0.197, 0.2354]], "total_site_moment_bohr_magnetons": 0.0, "start_made_by": "relaxation in the learned potential PET-OMat", "start_angstrom": {"symbols": ["Au", "Au", "Au", "Au", "Au", "Au", "Au", "Au", "Au", "Au", "Au", "Au", "Au", "Au", "Au", "Au", "Au", "Au", "Au", "Au", "Au", "Au", "Au", "Au", "Au", "Au", "Au", "Au", "Au", "Au", "Au", "Au", "Au", "Au", "Au", "Au", "Au", "Au", "Au", "Au", "Au", "Au", "Au", "Au", "Au", "Au", "Au", "Au", "Au", "Au", "Au", "Au", "Au", "Au", "Au", "Au", "Au", "Au", "Au", "Au", "Au", "Au", "Au", "Au", "Au", "Au", "Au", "Au", "Au", "Au", "Au", "Au", "Au", "Au", "Au", "Au", "Au", "Au", "Au", "Au", "Au", "Au", "Au", "Au", "Au", "Au", "O", "Au", "Au", "Au", "Au", "Au", "Au", "Au", "Au", "Au"], "cell": [[8.748961, 0.0, 0.0], [0.0, 8.748961, 0.0], [0.0, 0.874896, 22.723757]], "positions": [[0.733713, 8.92261, 17.637244], [2.192096, 2.629504, 18.195408], [0.731048, 4.983785, 18.890685], [2.190219, 7.440238, 19.703981], [0.734928, 1.154916, 20.365236], [2.191065, 3.588894, 20.980686], [0.733582, 6.008846, 21.731554], [2.193189, 8.44561, 22.427137], [0.735995, 1.288299, 0.355645], [2.194264, 3.72193, 1.044906], [0.735459, 6.139132, 1.794072], [2.192995, 8.576675, 2.42095], [0.73963, 2.297949, 3.081894], [2.192545, 4.743991, 3.890482], [0.733361, 7.106132, 4.565353], [2.189348, 0.802846, 5.156179], [2.190774, 6.533674, 17.005977], [0.721348, 2.207406, 15.778045], [2.175434, 4.559418, 15.089859], [0.719677, 7.018988, 14.560073], [2.205955, 0.611551, 13.907626], [0.738149, 3.036624, 13.066934], [2.148986, 5.571215, 12.442626], [0.726336, 7.984192, 11.852846], [2.217212, 1.599902, 10.99973], [0.866534, 3.988286, 10.39814], [2.186985, 6.638544, 9.758188], [0.74804, 9.098269, 8.867028], [2.200168, 2.673088, 8.191377], [0.729249, 5.161593, 7.73258], [2.191061, 7.492628, 7.002968], [0.726578, 3.199404, 5.793325], [3.650676, 8.9225, 17.643638], [5.109257, 2.629504, 18.195408], [3.650676, 4.982391, 18.901524], [5.111133, 7.440238, 19.703981], [3.650676, 1.159726, 20.361663], [5.110287, 3.588894, 20.980686], [3.650676, 6.010361, 21.732558], [5.108163, 8.44561, 22.427137], [3.650676, 1.285644, 0.354513], [5.107089, 3.72193, 1.044906], [3.650676, 6.140162, 1.799195], [5.108358, 8.576675, 2.42095], [3.650676, 2.287971, 3.08103], [5.108808, 4.743991, 3.890482], [3.650676, 7.105514, 4.574194], [5.112005, 0.802846, 5.156179], [5.110579, 6.533674, 17.005977], [3.650676, 2.200625, 15.771295], [5.125919, 4.559418, 15.089859], [3.650676, 6.997182, 14.596611], [5.095398, 0.611551, 13.907626], [3.650676, 3.053032, 13.05233], [5.152366, 5.571215, 12.442626], [3.650676, 7.982276, 11.819479], [5.084141, 1.599902, 10.99973], [3.650676, 4.117867, 10.406901], [5.114367, 6.638544, 9.758188], [3.650676, 9.047318, 8.874499], [5.101185, 2.673088, 8.191377], [3.650676, 5.141192, 7.730092], [5.110291, 7.492628, 7.002968], [3.650676, 3.189095, 5.781823], [6.56764, 8.92261, 17.637244], [8.025157, 2.617722, 18.214162], [6.570305, 4.983785, 18.890685], [8.025157, 7.431867, 19.684111], [6.566425, 1.154916, 20.365236], [8.025157, 3.589884, 20.982604], [6.567771, 6.008846, 21.731554], [8.025157, 8.440519, 22.415562], [6.565358, 1.288299, 0.355645], [8.025157, 3.720485, 1.045921], [6.565894, 6.139132, 1.794072], [8.025157, 8.575969, 2.400677], [6.561723, 2.297949, 3.081894], [8.025157, 4.74448, 3.884347], [6.567992, 7.106132, 4.565353], [8.025157, 0.814233, 5.114701], [8.025157, 6.519129, 16.970488], [6.580005, 2.207406, 15.778045], [8.025157, 4.592632, 14.970751], [6.581676, 7.018988, 14.560073], [8.025157, 0.631368, 13.886936], [6.563204, 3.036624, 13.066934], [8.025157, 5.259004, 11.161558], [6.575017, 7.984192, 11.852846], [8.025157, 1.611694, 11.003841], [6.434819, 3.988286, 10.39814], [8.025157, 6.819218, 9.690137], [6.553313, 9.098269, 8.867028], [8.025157, 2.70702, 8.225221], [6.572103, 5.161593, 7.73258], [8.025157, 7.531293, 6.977813], [6.574775, 3.199404, 5.793325]]}, "relaxed_by_dft_angstrom": {"symbols": ["Au", "Au", "Au", "Au", "Au", "Au", "Au", "Au", "Au", "Au", "Au", "Au", "Au", "Au", "Au", "Au", "Au", "Au", "Au", "Au", "Au", "Au", "Au", "Au", "Au", "Au", "Au", "Au", "Au", "Au", "Au", "Au", "Au", "Au", "Au", "Au", "Au", "Au", "Au", "Au", "Au", "Au", "Au", "Au", "Au", "Au", "Au", "Au", "Au", "Au", "Au", "Au", "Au", "Au", "Au", "Au", "Au", "Au", "Au", "Au", "Au", "Au", "Au", "Au", "Au", "Au", "Au", "Au", "Au", "Au", "Au", "Au", "Au", "Au", "Au", "Au", "Au", "Au", "Au", "Au", "Au", "Au", "Au", "Au", "Au", "Au", "O", "Au", "Au", "Au", "Au", "Au", "Au", "Au", "Au", "Au"], "cell": [[8.748961, 0.0, 0.0], [0.0, 8.748961, 0.0], [0.0, 0.874896, 22.723757]], "positions": [[0.732772, 8.930889, 17.634455], [2.192939, 2.636436, 18.194855], [0.730318, 4.988213, 18.890653], [2.189512, 7.444028, 19.699298], [0.735994, 1.153211, 20.370953], [2.190783, 3.59069, 20.978263], [0.734504, 6.009094, 21.732241], [2.195439, 8.443168, 22.426666], [0.736462, 1.290182, 0.359545], [2.195056, 3.72139, 1.044291], [0.7363, 6.138594, 1.795367], [2.194359, 8.57564, 2.418792], [0.739004, 2.295337, 3.086172], [2.191356, 4.736042, 3.889671], [0.732761, 7.099881, 4.563521], [2.184738, 0.797125, 5.161664], [2.187578, 6.539036, 17.000867], [0.716804, 2.222654, 15.778248], [2.178162, 4.562624, 15.081389], [0.720066, 7.01789, 14.55307], [2.204299, 0.615855, 13.915953], [0.734872, 3.036835, 13.063655], [2.148003, 5.572115, 12.439808], [0.724178, 7.990447, 11.8627], [2.216961, 1.590323, 10.999285], [0.877418, 3.984922, 10.417492], [2.188567, 6.646924, 9.76037], [0.748566, 9.094081, 8.858943], [2.201607, 2.669618, 8.191061], [0.726959, 5.154635, 7.760668], [2.190011, 7.478791, 6.998495], [0.7254, 3.200804, 5.800837], [3.650676, 8.927028, 17.636944], [5.108414, 2.636436, 18.194855], [3.650676, 4.989514, 18.898797], [5.111841, 7.444028, 19.699298], [3.650676, 1.160514, 20.358574], [5.110569, 3.59069, 20.978263], [3.650676, 6.010807, 21.729924], [5.105914, 8.443168, 22.426666], [3.650676, 1.288369, 0.350736], [5.106297, 3.72139, 1.044291], [3.650676, 6.13537, 1.802793], [5.106993, 8.57564, 2.418792], [3.650676, 2.280209, 3.082999], [5.109997, 4.736042, 3.889671], [3.650676, 7.100807, 4.571264], [5.116615, 0.797125, 5.161664], [5.113774, 6.539036, 17.000867], [3.650676, 2.211831, 15.771788], [5.123191, 4.562624, 15.081389], [3.650676, 6.99832, 14.59152], [5.097054, 0.615855, 13.915953], [3.650676, 3.049949, 13.048036], [5.15335, 5.572115, 12.439808], [3.650676, 7.983391, 11.825367], [5.084392, 1.590323, 10.999285], [3.650676, 4.122415, 10.40923], [5.112786, 6.646924, 9.76037], [3.650676, 9.045695, 8.866325], [5.099746, 2.669618, 8.191061], [3.650676, 5.138495, 7.732061], [5.111342, 7.478791, 6.998495], [3.650676, 3.182829, 5.781693], [6.568581, 8.930889, 17.634455], [8.025157, 2.620728, 18.2198], [6.571034, 4.988213, 18.890653], [8.025157, 7.432483, 19.681093], [6.565359, 1.153211, 20.370953], [8.025157, 3.589224, 20.984722], [6.566849, 6.009094, 21.732241], [8.025157, 8.436909, 22.415631], [6.564891, 1.290182, 0.359545], [8.025157, 3.721797, 1.045258], [6.565052, 6.138594, 1.795367], [8.025157, 8.575408, 2.399039], [6.562349, 2.295337, 3.086172], [8.025157, 4.737438, 3.879881], [6.568591, 7.099881, 4.563521], [8.025157, 0.808302, 5.120724], [8.025157, 6.520664, 16.965705], [6.584548, 2.222654, 15.778248], [8.025157, 4.608584, 14.934589], [6.581287, 7.01789, 14.55307], [8.025157, 0.631528, 13.894819], [6.566481, 3.036835, 13.063655], [8.025157, 5.248939, 11.124905], [6.577175, 7.990447, 11.8627], [8.025157, 1.610018, 10.99567], [6.423935, 3.984922, 10.417492], [8.025157, 6.838941, 9.706543], [6.552787, 9.094081, 8.858943], [8.025157, 2.702858, 8.228338], [6.574393, 5.154635, 7.760668], [8.025157, 7.517341, 6.974372], [6.575952, 3.200804, 5.800837]]}}, {"cell": "clean Σ11(113) tilt boundary", "k_mesh": [4, 4, 2], "energy_eV": -1263695.1050534805, "stress_GPa": [[1.6013, 0.0228, -0.0602], [0.0228, 1.009, -0.0839], [-0.0602, -0.0839, 0.1366]], "total_site_moment_bohr_magnetons": 0.0, "start_made_by": "relaxation in the learned potential PET-OMat", "start_angstrom": {"symbols": ["Au", "Au", "Au", "Au", "Au", "Au", "Au", "Au", "Au", "Au", "Au", "Au", "Au", "Au", "Au", "Au", "Au", "Au", "Au", "Au", "Au", "Au", "Au", "Au", "Au", "Au", "Au", "Au", "Au", "Au", "Au", "Au", "Au", "Au", "Au", "Au", "Au", "Au", "Au", "Au", "Au", "Au", "Au", "Au", "Au", "Au", "Au", "Au", "Au", "Au", "Au", "Au", "Au", "Au", "Au", "Au", "Au", "Au", "Au", "Au", "Au", "Au", "Au", "Au", "Au", "Au", "Au", "Au", "Au", "Au", "Au", "Au", "Au", "Au", "Au", "Au", "Au", "Au", "Au", "Au", "Au", "Au", "Au", "Au", "Au", "Au", "Au", "Au", "Au", "Au", "Au", "Au", "Au", "Au", "Au", "Au"], "cell": [[8.748961, 0.0, -0.0], [0.0, 9.672341, 0.0], [-1.45816, 0.322411, 20.203903]], "positions": [[1.474496, 0.889188, 15.903014], [1.472455, 3.501271, 17.052538], [0.012107, 1.27836, 18.371809], [0.009896, 3.880504, 19.562474], [2.925532, 1.340649, 0.649553], [2.923322, 3.942793, 1.840217], [1.462973, 1.719882, 3.159488], [1.460933, 4.331966, 4.309012], [0.013176, 3.117841, 14.535569], [1.46879, 0.89803, 13.159774], [1.469209, 3.515287, 12.022887], [0.009664, 1.307419, 10.686783], [2.925765, 3.913735, 9.525243], [1.46622, 1.705866, 8.18914], [1.466639, 4.323123, 7.052253], [2.922253, 2.103312, 5.676458], [2.932656, 5.725358, 15.903014], [2.930615, 8.337442, 17.052538], [1.470267, 6.114531, 18.371809], [1.468057, 8.716675, 19.562474], [4.383692, 6.17682, 0.649553], [4.381482, 8.778964, 1.840217], [2.921134, 6.556053, 3.159488], [2.919093, 9.168136, 4.309012], [1.471336, 7.954012, 14.535569], [2.92695, 5.734201, 13.159774], [2.927369, 8.351458, 12.022887], [1.467824, 6.143589, 10.686783], [4.383925, 8.749905, 9.525243], [2.92438, 6.542037, 8.18914], [2.924799, 9.159294, 7.052253], [4.380413, 6.939483, 5.676458], [4.390816, 0.889188, 15.903014], [4.388776, 3.501271, 17.052538], [2.928428, 1.27836, 18.371809], [2.926217, 3.880504, 19.562474], [5.841853, 1.340649, 0.649553], [5.839642, 3.942793, 1.840217], [4.379294, 1.719882, 3.159488], [4.377253, 4.331966, 4.309012], [2.929496, 3.117841, 14.535569], [4.38511, 0.89803, 13.159774], [4.385529, 3.515287, 12.022887], [2.925984, 1.307419, 10.686783], [5.842086, 3.913735, 9.525243], [4.382541, 1.705866, 8.18914], [4.382959, 4.323123, 7.052253], [5.838574, 2.103312, 5.676458], [5.848977, 5.725358, 15.903014], [5.846936, 8.337442, 17.052538], [4.386588, 6.114531, 18.371809], [4.384377, 8.716675, 19.562474], [7.300013, 6.17682, 0.649553], [7.297802, 8.778964, 1.840217], [5.837454, 6.556053, 3.159488], [5.835413, 9.168136, 4.309012], [4.387656, 7.954012, 14.535569], [5.84327, 5.734201, 13.159774], [5.843689, 8.351458, 12.022887], [4.384144, 6.143589, 10.686783], [7.300246, 8.749905, 9.525243], [5.840701, 6.542037, 8.18914], [5.84112, 9.159294, 7.052253], [7.296734, 6.939483, 5.676458], [7.307137, 0.889188, 15.903014], [7.305096, 3.501271, 17.052538], [5.844748, 1.27836, 18.371809], [5.842537, 3.880504, 19.562474], [0.009212, 1.340649, 0.649553], [0.007001, 3.942793, 1.840217], [7.295614, 1.719882, 3.159488], [7.293574, 4.331966, 4.309012], [5.845817, 3.117841, 14.535569], [7.301431, 0.89803, 13.159774], [7.30185, 3.515287, 12.022887], [5.842305, 1.307419, 10.686783], [0.009445, 3.913735, 9.525243], [7.298861, 1.705866, 8.18914], [7.29928, 4.323123, 7.052253], [0.005933, 2.103312, 5.676458], [0.016336, 5.725358, 15.903014], [0.014295, 8.337442, 17.052538], [7.302908, 6.114531, 18.371809], [7.300698, 8.716675, 19.562474], [1.467372, 6.17682, 0.649553], [1.465161, 8.778964, 1.840217], [0.004813, 6.556053, 3.159488], [0.002772, 9.168136, 4.309012], [7.303977, 7.954012, 14.535569], [0.010629, 5.734201, 13.159774], [0.011048, 8.351458, 12.022887], [7.300465, 6.143589, 10.686783], [1.467605, 8.749905, 9.525243], [0.00806, 6.542037, 8.18914], [0.008479, 9.159294, 7.052253], [1.464093, 6.939483, 5.676458]]}, "relaxed_by_dft_angstrom": {"symbols": ["Au", "Au", "Au", "Au", "Au", "Au", "Au", "Au", "Au", "Au", "Au", "Au", "Au", "Au", "Au", "Au", "Au", "Au", "Au", "Au", "Au", "Au", "Au", "Au", "Au", "Au", "Au", "Au", "Au", "Au", "Au", "Au", "Au", "Au", "Au", "Au", "Au", "Au", "Au", "Au", "Au", "Au", "Au", "Au", "Au", "Au", "Au", "Au", "Au", "Au", "Au", "Au", "Au", "Au", "Au", "Au", "Au", "Au", "Au", "Au", "Au", "Au", "Au", "Au", "Au", "Au", "Au", "Au", "Au", "Au", "Au", "Au", "Au", "Au", "Au", "Au", "Au", "Au", "Au", "Au", "Au", "Au", "Au", "Au", "Au", "Au", "Au", "Au", "Au", "Au", "Au", "Au", "Au", "Au", "Au", "Au"], "cell": [[8.748961, 0.0, 0.0], [0.0, 9.672341, 0.0], [-1.45816, 0.322411, 20.203903]], "positions": [[1.462733, 0.82337, 15.901835], [1.465332, 3.448402, 17.048125], [0.008065, 1.247848, 18.374719], [0.009498, 3.867455, 19.557189], [2.92593, 1.353698, 0.654838], [2.927363, 3.973306, 1.837307], [1.470097, 1.772751, 3.163901], [1.472696, 4.397784, 4.310191], [0.010022, 3.039723, 14.536268], [1.473554, 0.843399, 13.15572], [1.470501, 3.47619, 12.028495], [0.010741, 1.298794, 10.679949], [2.924688, 3.92236, 9.532078], [1.464928, 1.744964, 8.183531], [1.461875, 4.377754, 7.056307], [2.925407, 2.181431, 5.675758], [2.920893, 5.65954, 15.901835], [2.923492, 8.284573, 17.048125], [1.466226, 6.084018, 18.374719], [1.467659, 8.703626, 19.557189], [4.384091, 6.189869, 0.654838], [4.385524, 8.809476, 1.837307], [2.928257, 6.608922, 3.163901], [2.930856, 9.233954, 4.310191], [1.468182, 7.875893, 14.536268], [2.931714, 5.67957, 13.15572], [2.928662, 8.31236, 12.028495], [1.468901, 6.134964, 10.679949], [4.382848, 8.75853, 9.532078], [2.923088, 6.581134, 8.183531], [2.920035, 9.213925, 7.056307], [4.383567, 7.017601, 5.675758], [4.379053, 0.82337, 15.901835], [4.381652, 3.448402, 17.048125], [2.924386, 1.247848, 18.374719], [2.925819, 3.867455, 19.557189], [5.842251, 1.353698, 0.654838], [5.843684, 3.973306, 1.837307], [4.386417, 1.772751, 3.163901], [4.389017, 4.397784, 4.310191], [2.926343, 3.039723, 14.536268], [4.389874, 0.843399, 13.15572], [4.386822, 3.47619, 12.028495], [2.927061, 1.298794, 10.679949], [5.841008, 3.92236, 9.532078], [4.381248, 1.744964, 8.183531], [4.378195, 4.377754, 7.056307], [5.841727, 2.181431, 5.675758], [5.837213, 5.65954, 15.901835], [5.839812, 8.284573, 17.048125], [4.382546, 6.084018, 18.374719], [4.383979, 8.703626, 19.557189], [7.300411, 6.189869, 0.654838], [7.301844, 8.809476, 1.837307], [5.844578, 6.608922, 3.163901], [5.847177, 9.233954, 4.310191], [4.384503, 7.875893, 14.536268], [5.848035, 5.67957, 13.15572], [5.844982, 8.31236, 12.028495], [4.385221, 6.134964, 10.679949], [7.299168, 8.75853, 9.532078], [5.839408, 6.581134, 8.183531], [5.836355, 9.213925, 7.056307], [7.299887, 7.017601, 5.675758], [7.295373, 0.82337, 15.901835], [7.297973, 3.448402, 17.048125], [5.840706, 1.247848, 18.374719], [5.842139, 3.867455, 19.557189], [0.00961, 1.353698, 0.654838], [0.011043, 3.973306, 1.837307], [7.302738, 1.772751, 3.163901], [7.305337, 4.397784, 4.310191], [5.842663, 3.039723, 14.536268], [7.306195, 0.843399, 13.15572], [7.303142, 3.47619, 12.028495], [5.843382, 1.298794, 10.679949], [0.008368, 3.92236, 9.532078], [7.297568, 1.744964, 8.183531], [7.294516, 4.377754, 7.056307], [0.009086, 2.181431, 5.675758], [0.004572, 5.65954, 15.901835], [0.007172, 8.284573, 17.048125], [7.298866, 6.084018, 18.374719], [7.300299, 8.703626, 19.557189], [1.46777, 6.189869, 0.654838], [1.469203, 8.809476, 1.837307], [0.011937, 6.608922, 3.163901], [0.014536, 9.233954, 4.310191], [7.300823, 7.875893, 14.536268], [0.015394, 5.67957, 13.15572], [0.012341, 8.31236, 12.028495], [7.301542, 6.134964, 10.679949], [1.466528, 8.75853, 9.532078], [0.006767, 6.581134, 8.183531], [0.003715, 9.213925, 7.056307], [1.467247, 7.017601, 5.675758]]}}, {"cell": "Σ11(113) tilt boundary with one O", "site": "interstitial, with like sites only 2.92 Å apart, 5 neighbours at 2.19–2.26 Å and the next at 3.41", "energy_from_the_grain_eV": -0.421, "k_mesh": [4, 4, 2], "energy_eV": -1264260.227609702, "stress_GPa": [[0.3297, -0.0002, -0.0286], [-0.0002, -0.023, -0.0999], [-0.0286, -0.0999, -0.5189]], "total_site_moment_bohr_magnetons": 0.0, "start_made_by": "relaxation in the learned potential PET-OMat", "start_angstrom": {"symbols": ["Au", "Au", "Au", "Au", "Au", "Au", "Au", "Au", "Au", "Au", "Au", "Au", "Au", "Au", "Au", "Au", "Au", "Au", "Au", "Au", "Au", "Au", "Au", "Au", "Au", "Au", "Au", "Au", "Au", "Au", "Au", "Au", "Au", "Au", "Au", "Au", "Au", "Au", "Au", "Au", "Au", "Au", "Au", "Au", "Au", "Au", "Au", "Au", "Au", "Au", "Au", "Au", "Au", "Au", "Au", "Au", "Au", "Au", "Au", "Au", "Au", "Au", "Au", "Au", "Au", "Au", "Au", "Au", "Au", "Au", "Au", "Au", "Au", "Au", "Au", "Au", "Au", "Au", "Au", "Au", "Au", "Au", "Au", "Au", "Au", "Au", "Au", "Au", "Au", "Au", "Au", "Au", "Au", "Au", "Au", "Au", "O"], "cell": [[8.748961, 0.0, 0.0], [0.0, 9.672341, 0.0], [-1.45816, 0.322411, 20.203903]], "positions": [[1.463107, 0.817211, 15.908797], [1.459388, 3.44104, 17.053832], [0.008348, 1.246086, 18.368763], [0.00983, 3.874718, 19.547102], [2.923194, 1.364036, 0.647591], [2.919111, 3.992942, 1.795162], [1.471228, 1.830384, 3.158038], [1.477305, 4.460513, 4.303355], [0.010878, 3.036342, 14.541675], [1.471272, 0.845301, 13.170563], [1.471472, 3.486516, 12.047264], [0.014234, 1.312998, 10.697105], [2.915156, 3.943304, 9.586419], [1.467643, 1.806789, 8.200397], [1.461684, 4.443285, 7.074187], [2.922133, 2.199843, 5.680801], [2.915371, 5.650209, 15.906529], [2.92295, 8.278932, 17.045324], [1.469564, 6.084524, 18.367476], [1.472609, 8.712065, 19.546271], [4.388032, 6.181796, 0.632452], [4.387372, 8.817063, 1.810103], [2.915441, 6.697839, 3.120229], [2.927467, 9.289216, 4.307402], [1.465057, 7.871393, 14.544007], [2.936419, 5.683204, 13.169345], [2.930755, 8.322797, 12.048647], [1.46955, 6.171643, 10.717863], [4.38394, 8.769035, 9.569629], [2.907249, 6.67697, 8.23253], [2.917009, 9.2739, 7.065323], [4.349406, 7.036285, 5.682592], [4.37776, 0.817659, 15.907015], [4.378147, 3.439325, 17.047371], [2.92745, 1.245752, 18.377584], [2.933871, 3.861245, 19.548556], [5.842693, 1.35635, 0.662348], [5.845187, 3.948175, 1.862889], [4.391618, 1.775477, 3.170757], [4.214961, 4.4748, 4.2353], [2.91909, 3.036779, 14.546883], [4.39004, 0.846439, 13.163999], [4.393979, 3.47436, 12.050363], [2.92651, 1.312657, 10.698068], [5.841621, 3.903053, 9.514597], [4.388398, 1.749629, 8.188539], [4.200268, 4.454954, 7.147026], [5.84275, 1.728239, 5.678999], [5.832087, 5.652024, 15.908211], [5.83815, 8.280629, 17.047292], [4.38206, 6.079099, 18.367696], [4.385792, 8.703118, 19.545417], [7.298165, 6.182334, 0.632242], [7.30386, 8.817691, 1.810748], [5.847797, 6.546689, 3.123321], [5.848243, 9.072608, 4.267816], [4.382215, 7.875428, 14.546521], [5.848454, 5.679735, 13.17163], [5.844367, 8.313213, 12.048642], [4.389109, 6.12891, 10.707368], [7.300376, 8.768814, 9.569883], [5.840928, 6.524893, 8.230593], [5.839026, 9.063102, 7.107822], [7.336521, 7.037195, 5.681434], [7.293415, 0.818004, 15.904573], [7.299007, 3.440223, 17.048025], [5.839795, 1.246684, 18.376543], [5.836795, 3.861672, 19.546736], [0.012695, 1.36493, 0.647742], [0.023109, 3.993756, 1.795116], [7.300114, 1.776262, 3.170381], [7.487944, 4.475685, 4.234339], [5.84052, 3.03656, 14.548286], [7.301351, 0.846086, 13.16191], [7.296402, 3.475109, 12.048277], [5.844168, 1.307025, 10.684489], [0.019534, 3.942988, 9.585251], [7.294407, 1.749245, 8.188006], [7.47274, 4.45432, 7.145257], [0.012905, 2.199197, 5.680842], [0.000198, 5.653002, 15.910484], [0.006382, 8.280074, 17.049359], [7.2947, 6.084275, 18.367111], [7.299654, 8.712761, 19.546898], [1.468756, 6.219228, 0.620916], [1.470936, 8.853519, 1.824636], [0.032066, 6.698054, 3.119955], [0.020418, 9.288884, 4.308056], [7.298305, 7.875778, 14.548353], [0.011515, 5.682799, 13.172122], [0.008396, 8.322105, 12.048795], [7.300345, 6.128968, 10.707965], [1.467809, 8.808007, 9.552853], [0.025171, 6.676173, 8.232103], [0.012174, 9.273706, 7.066069], [1.468936, 7.098911, 5.677965], [5.840712, 3.830746, 5.682365]]}, "relaxed_by_dft_angstrom": {"symbols": ["Au", "Au", "Au", "Au", "Au", "Au", "Au", "Au", "Au", "Au", "Au", "Au", "Au", "Au", "Au", "Au", "Au", "Au", "Au", "Au", "Au", "Au", "Au", "Au", "Au", "Au", "Au", "Au", "Au", "Au", "Au", "Au", "Au", "Au", "Au", "Au", "Au", "Au", "Au", "Au", "Au", "Au", "Au", "Au", "Au", "Au", "Au", "Au", "Au", "Au", "Au", "Au", "Au", "Au", "Au", "Au", "Au", "Au", "Au", "Au", "Au", "Au", "Au", "Au", "Au", "Au", "Au", "Au", "Au", "Au", "Au", "Au", "Au", "Au", "Au", "Au", "Au", "Au", "Au", "Au", "Au", "Au", "Au", "Au", "Au", "Au", "Au", "Au", "Au", "Au", "Au", "Au", "Au", "Au", "Au", "Au", "O"], "cell": [[8.748961, 0.0, 0.0], [0.0, 9.672341, 0.0], [-1.45816, 0.322411, 20.203903]], "positions": [[1.468237, 0.821159, 15.91016], [1.463684, 3.444865, 17.056249], [0.008573, 1.249447, 18.367858], [0.008503, 3.875506, 19.552393], [2.926654, 1.367873, 0.648061], [2.91904, 3.988941, 1.801785], [1.469544, 1.811876, 3.156069], [1.469448, 4.439064, 4.305469], [0.012432, 3.036044, 14.538302], [1.467231, 0.842831, 13.171846], [1.469688, 3.484758, 12.041116], [0.009174, 1.314774, 10.697421], [2.921487, 3.936031, 9.577326], [1.467728, 1.784361, 8.201918], [1.468762, 4.420719, 7.07257], [2.918147, 2.174462, 5.681606], [2.921383, 5.652909, 15.909075], [2.925422, 8.282126, 17.045412], [1.470536, 6.085888, 18.368968], [1.470556, 8.713658, 19.546996], [4.391045, 6.18923, 0.636244], [4.386324, 8.82248, 1.814222], [2.908718, 6.691738, 3.121281], [2.923357, 9.273234, 4.308283], [1.465892, 7.872044, 14.542604], [2.933591, 5.681194, 13.170188], [2.928741, 8.321042, 12.04856], [1.469017, 6.158495, 10.717886], [4.386174, 8.772942, 9.567901], [2.905226, 6.668371, 8.23678], [2.920142, 9.254741, 7.06541], [4.351797, 7.033278, 5.684059], [4.383941, 0.821996, 15.906977], [4.380269, 3.444033, 17.048154], [2.927036, 1.251143, 18.375153], [2.934624, 3.868715, 19.556286], [5.842299, 1.366264, 0.658319], [5.844421, 3.962214, 1.875331], [4.388909, 1.778354, 3.171381], [4.206321, 4.469192, 4.232761], [2.92187, 3.038405, 14.542373], [4.388725, 0.848651, 13.163442], [4.393908, 3.47888, 12.042536], [2.926624, 1.315353, 10.698833], [5.842234, 3.921088, 9.50135], [4.388284, 1.752164, 8.188073], [4.202832, 4.448747, 7.142562], [5.843579, 1.734311, 5.678557], [5.839459, 5.653931, 15.909571], [5.838778, 8.281622, 17.050663], [4.382325, 6.083112, 18.367609], [4.382573, 8.708844, 19.546596], [7.294628, 6.190161, 0.635595], [7.300752, 8.822615, 1.812086], [5.843922, 6.556603, 3.136345], [5.845198, 9.08734, 4.266813], [4.385731, 7.875803, 14.544993], [5.845416, 5.68042, 13.171273], [5.843931, 8.316075, 12.049082], [4.390324, 6.136366, 10.706765], [7.298678, 8.773188, 9.564655], [5.842848, 6.537486, 8.217759], [5.840009, 9.082686, 7.106702], [7.333755, 7.033093, 5.680896], [7.295546, 0.817083, 15.904558], [7.302239, 3.441619, 17.050512], [5.839987, 1.250588, 18.375168], [5.833429, 3.869447, 19.551657], [0.010585, 1.368621, 0.645746], [0.017504, 3.988846, 1.801184], [7.299212, 1.77879, 3.168917], [7.483504, 4.468298, 4.235619], [5.843839, 3.044477, 14.54797], [7.29981, 0.847717, 13.162536], [7.293347, 3.480058, 12.039986], [5.843402, 1.316913, 10.687077], [0.017455, 3.936689, 9.577034], [7.295976, 1.751104, 8.187205], [7.48136, 4.445852, 7.145924], [0.018972, 2.17387, 5.681609], [0.007089, 5.653193, 15.911137], [0.010007, 8.281459, 17.049951], [7.296407, 6.085975, 18.368228], [7.298309, 8.712871, 19.546941], [1.46829, 6.211863, 0.62296], [1.469065, 8.849848, 1.819414], [0.030342, 6.690761, 3.11942], [0.016029, 9.272395, 4.306789], [7.301002, 7.874338, 14.547054], [0.008136, 5.67924, 13.172364], [0.00724, 8.318417, 12.046505], [7.295948, 6.135026, 10.706005], [1.467621, 8.802514, 9.558987], [0.029614, 6.668279, 8.234096], [0.014281, 9.255492, 7.064034], [1.468278, 7.065112, 5.678949], [5.842761, 3.921597, 5.686434]]}}, {"cell": "Σ11(113) tilt boundary with one O", "site": "interstitial, with like sites only 2.92 Å apart, 3 neighbours at 2.18–2.19 Å and the next at 2.60", "energy_from_the_grain_eV": -0.187, "k_mesh": [4, 4, 2], "energy_eV": -1264259.9833993628, "stress_GPa": [[0.5501, 0.0296, -0.0393], [0.0296, 0.0503, -0.0986], [-0.0393, -0.0986, -0.7139]], "total_site_moment_bohr_magnetons": 0.0, "start_made_by": "relaxation in the learned potential PET-OMat", "start_angstrom": {"symbols": ["Au", "Au", "Au", "Au", "Au", "Au", "Au", "Au", "Au", "Au", "Au", "Au", "Au", "Au", "Au", "Au", "Au", "Au", "Au", "Au", "Au", "Au", "Au", "Au", "Au", "Au", "Au", "Au", "Au", "Au", "Au", "Au", "Au", "Au", "Au", "Au", "Au", "Au", "Au", "Au", "Au", "Au", "Au", "Au", "Au", "Au", "Au", "Au", "Au", "Au", "Au", "Au", "Au", "Au", "Au", "Au", "Au", "Au", "Au", "Au", "Au", "Au", "Au", "Au", "Au", "Au", "Au", "Au", "Au", "Au", "Au", "Au", "Au", "Au", "Au", "Au", "Au", "Au", "Au", "Au", "Au", "Au", "Au", "Au", "Au", "Au", "Au", "Au", "Au", "Au", "Au", "Au", "Au", "Au", "Au", "Au", "O"], "cell": [[8.748961, 0.0, 0.0], [0.0, 9.672341, 0.0], [-1.45816, 0.322411, 20.203903]], "positions": [[1.480561, 0.782742, 15.915337], [1.482908, 3.410817, 17.054888], [0.021088, 1.221851, 18.373595], [0.028521, 3.852831, 19.559316], [2.92623, 1.325006, 0.629797], [2.91994, 3.956422, 1.802273], [1.443493, 1.834925, 3.155969], [1.480763, 4.463973, 4.315583], [0.031142, 3.009279, 14.550547], [1.482906, 0.813065, 13.178478], [1.486907, 3.455049, 12.049775], [0.013375, 1.306892, 10.706478], [2.913475, 3.901908, 9.595577], [1.43698, 1.80956, 8.21506], [1.463018, 4.448216, 7.075774], [2.91253, 2.270564, 5.69042], [2.939456, 5.620223, 15.910452], [2.941686, 8.244585, 17.054692], [1.48963, 6.051991, 18.382116], [1.483949, 8.67794, 19.553928], [4.392186, 6.174673, 0.653005], [4.379843, 8.800255, 1.839468], [2.943821, 6.648544, 3.172992], [2.84279, 9.360133, 4.302855], [1.486709, 7.840059, 14.551832], [2.952938, 5.646342, 13.169788], [2.944316, 8.283453, 12.053849], [1.490741, 6.142573, 10.698193], [4.375407, 8.74887, 9.548568], [2.93511, 6.628663, 8.193144], [2.826204, 9.340244, 7.080797], [4.212189, 7.428648, 5.681405], [4.397204, 0.781834, 15.918017], [4.398383, 3.41343, 17.049748], [2.94123, 1.217605, 18.372936], [2.947406, 3.844288, 19.549526], [5.854085, 1.343481, 0.633644], [5.893405, 3.989021, 1.793366], [4.381101, 1.740266, 3.103398], [4.353143, 4.297607, 4.153881], [2.941341, 3.000671, 14.553293], [4.403802, 0.808109, 13.182107], [4.405781, 3.443994, 12.063768], [2.926729, 1.265282, 10.724581], [5.887205, 3.930699, 9.605321], [4.376311, 1.710052, 8.261016], [4.334003, 4.284945, 7.247706], [5.836975, 2.194638, 5.689533], [5.856134, 5.62279, 15.912399], [5.860959, 8.248416, 17.055903], [4.401329, 6.060749, 18.376197], [4.397582, 8.683677, 19.554009], [7.336041, 6.200077, 0.628592], [7.311578, 8.839089, 1.825067], [5.869592, 6.651592, 3.100909], [5.862714, 9.287332, 4.29556], [4.403335, 7.838039, 14.554184], [5.864998, 5.653747, 13.172132], [5.856738, 8.286354, 12.052886], [4.390734, 6.116975, 10.70274], [7.307155, 8.78461, 9.564608], [5.862163, 6.62219, 8.271273], [5.849083, 9.261246, 7.089614], [7.322746, 7.144474, 5.685418], [7.313573, 0.786892, 15.914695], [7.321742, 3.416957, 17.056401], [5.859288, 1.221628, 18.375339], [5.864535, 3.855464, 19.536342], [0.014486, 1.363789, 0.649092], [0.025893, 3.997092, 1.829947], [7.285652, 1.823498, 3.157833], [7.358587, 4.441518, 4.298119], [5.860227, 3.004338, 14.561296], [7.321098, 0.812518, 13.17735], [7.321902, 3.456181, 12.073249], [5.852162, 1.281567, 10.722848], [0.020906, 3.945764, 9.564537], [7.279061, 1.793036, 8.21368], [7.340418, 4.418148, 7.097089], [-0.00446, 2.257238, 5.687491], [0.026461, 5.624341, 15.916961], [0.026499, 8.249656, 17.05699], [7.326147, 6.06476, 18.37336], [7.319413, 8.695726, 19.557812], [1.489431, 6.195814, 0.658351], [1.464245, 8.82992, 1.835707], [0.020441, 6.662755, 3.154552], [-0.01137, 9.307125, 4.314532], [7.320937, 7.842605, 14.552505], [0.039197, 5.657258, 13.179132], [0.029725, 8.297436, 12.04939], [7.337541, 6.144161, 10.725767], [1.458899, 8.777695, 9.554019], [0.012022, 6.636323, 8.211892], [-0.025535, 9.288674, 7.072049], [1.408559, 7.05816, 5.684763], [5.293305, 5.466598, 5.699043]]}, "relaxed_by_dft_angstrom": {"symbols": ["Au", "Au", "Au", "Au", "Au", "Au", "Au", "Au", "Au", "Au", "Au", "Au", "Au", "Au", "Au", "Au", "Au", "Au", "Au", "Au", "Au", "Au", "Au", "Au", "Au", "Au", "Au", "Au", "Au", "Au", "Au", "Au", "Au", "Au", "Au", "Au", "Au", "Au", "Au", "Au", "Au", "Au", "Au", "Au", "Au", "Au", "Au", "Au", "Au", "Au", "Au", "Au", "Au", "Au", "Au", "Au", "Au", "Au", "Au", "Au", "Au", "Au", "Au", "Au", "Au", "Au", "Au", "Au", "Au", "Au", "Au", "Au", "Au", "Au", "Au", "Au", "Au", "Au", "Au", "Au", "Au", "Au", "Au", "Au", "Au", "Au", "Au", "Au", "Au", "Au", "Au", "Au", "Au", "Au", "Au", "Au", "O"], "cell": [[8.748961, 0.0, 0.0], [0.0, 9.672341, 0.0], [-1.45816, 0.322411, 20.203903]], "positions": [[1.482922, 0.796416, 15.918842], [1.481555, 3.421611, 17.058399], [0.018662, 1.231467, 18.373329], [0.02496, 3.859768, 19.559834], [2.92934, 1.336004, 0.635753], [2.918583, 3.958533, 1.802668], [1.447612, 1.827732, 3.154626], [1.473692, 4.447037, 4.315143], [0.027677, 3.018938, 14.549531], [1.475281, 0.822947, 13.180235], [1.483928, 3.464516, 12.048951], [0.013315, 1.307544, 10.706326], [2.917882, 3.905999, 9.592305], [1.442727, 1.80021, 8.217966], [1.472739, 4.428731, 7.075929], [2.931424, 2.249827, 5.690293], [2.939819, 5.630111, 15.914108], [2.939616, 8.25522, 17.056764], [1.483992, 6.063928, 18.378593], [1.48158, 8.692126, 19.556388], [4.387611, 6.179777, 0.645386], [4.380575, 8.807334, 1.841343], [2.940572, 6.647325, 3.166087], [2.840495, 9.347824, 4.302119], [1.484063, 7.854015, 14.551318], [2.944054, 5.661544, 13.17352], [2.93945, 8.298708, 12.050821], [1.485672, 6.147863, 10.696786], [4.378361, 8.758806, 9.548866], [2.93943, 6.62211, 8.198932], [2.832341, 9.32404, 7.081474], [4.205261, 7.402341, 5.675832], [4.399386, 0.790319, 15.917204], [4.396029, 3.420143, 17.050528], [2.940893, 1.226441, 18.375311], [2.944891, 3.852664, 19.551175], [5.85159, 1.351957, 0.641882], [5.897061, 3.992256, 1.798346], [4.391684, 1.732553, 3.123521], [4.342476, 4.301747, 4.134858], [2.938733, 3.012573, 14.550724], [4.398327, 0.82122, 13.179286], [4.401615, 3.458469, 12.061115], [2.9265, 1.278703, 10.722535], [5.891701, 3.934435, 9.59821], [4.388549, 1.701363, 8.24529], [4.341437, 4.28274, 7.25818], [5.853573, 2.156068, 5.688913], [5.856826, 5.629157, 15.914303], [5.859312, 8.255146, 17.055507], [4.397379, 6.068299, 18.375112], [4.394038, 8.692113, 19.556019], [7.334656, 6.20314, 0.622841], [7.312142, 8.838997, 1.823599], [5.865043, 6.640317, 3.084241], [5.872348, 9.250124, 4.296386], [4.399077, 7.85103, 14.553674], [5.856155, 5.665015, 13.175213], [5.85129, 8.299113, 12.053159], [4.385335, 6.126004, 10.711249], [7.310162, 8.782628, 9.564393], [5.862255, 6.606895, 8.286538], [5.864969, 9.222904, 7.090047], [7.331538, 7.10375, 5.684317], [7.313872, 0.793407, 15.91302], [7.320188, 3.4224, 17.056783], [5.855339, 1.22877, 18.378488], [5.859433, 3.858537, 19.537169], [0.015489, 1.365887, 0.651685], [0.026358, 3.997989, 1.827098], [7.289039, 1.817083, 3.162838], [7.362777, 4.425477, 4.300517], [5.857742, 3.014687, 14.559284], [7.316153, 0.82019, 13.175485], [7.315662, 3.462713, 12.071289], [5.84883, 1.292506, 10.719297], [0.023685, 3.944624, 9.566188], [7.283819, 1.781095, 8.212156], [7.356364, 4.392382, 7.093853], [0.008508, 2.219066, 5.688141], [0.027978, 5.633749, 15.915956], [0.026136, 8.260118, 17.056483], [7.32328, 6.070457, 18.371903], [7.316102, 8.702518, 19.556309], [1.487677, 6.203209, 0.658408], [1.466762, 8.82698, 1.837132], [0.010076, 6.651163, 3.155606], [-0.007789, 9.288384, 4.313505], [7.319798, 7.849607, 14.550026], [0.031811, 5.661212, 13.179842], [0.026395, 8.304413, 12.047425], [7.332116, 6.14636, 10.732261], [1.465252, 8.773556, 9.550184], [0.00522, 6.620252, 8.209945], [-0.013336, 9.266136, 7.072789], [1.40878, 7.023344, 5.687096], [5.281108, 5.505302, 5.701112]]}}, {"cell": "Σ11(113) tilt boundary with one O", "site": "in place of one Au, 1.1 Å from site 1, with like sites only 2.75 Å apart, 4 neighbours at 2.14–2.65 Å and the next at 3.02", "energy_from_the_grain_eV": -0.123, "k_mesh": [4, 4, 2], "energy_eV": -1251096.4334526325, "stress_GPa": [[1.7421, -0.0185, 0.0934], [-0.0185, 1.2576, -0.152], [0.0934, -0.152, 0.5942]], "total_site_moment_bohr_magnetons": 0.0, "start_made_by": "relaxation in the learned potential PET-OMat", "start_angstrom": {"symbols": ["Au", "Au", "Au", "Au", "Au", "Au", "Au", "Au", "Au", "Au", "Au", "Au", "Au", "Au", "Au", "Au", "Au", "Au", "Au", "Au", "Au", "Au", "Au", "Au", "Au", "Au", "Au", "Au", "Au", "Au", "Au", "Au", "Au", "Au", "Au", "Au", "Au", "Au", "Au", "Au", "Au", "Au", "Au", "Au", "Au", "Au", "O", "Au", "Au", "Au", "Au", "Au", "Au", "Au", "Au", "Au", "Au", "Au", "Au", "Au", "Au", "Au", "Au", "Au", "Au", "Au", "Au", "Au", "Au", "Au", "Au", "Au", "Au", "Au", "Au", "Au", "Au", "Au", "Au", "Au", "Au", "Au", "Au", "Au", "Au", "Au", "Au", "Au", "Au", "Au", "Au", "Au", "Au", "Au", "Au", "Au"], "cell": [[8.748961, 0.0, 0.0], [0.0, 9.672341, 0.0], [-1.45816, 0.322411, 20.203903]], "positions": [[1.471606, 0.796782, 15.90334], [1.4901, 3.414948, 17.062755], [0.030349, 1.213607, 18.381512], [0.072449, 3.829484, 19.596145], [2.961623, 1.304894, 0.664578], [3.011575, 3.92935, 1.906827], [1.51674, 1.734715, 3.186396], [1.543195, 4.381122, 4.337778], [-0.004853, 3.020068, 14.555862], [1.446795, 0.851723, 13.150739], [1.416939, 3.483274, 12.010363], [-0.027185, 1.346498, 10.679361], [2.876099, 3.973344, 9.416348], [1.438231, 1.803743, 8.188216], [1.279181, 4.424324, 7.059344], [2.905478, 2.197752, 5.713696], [2.947343, 5.631482, 15.915352], [2.936082, 8.252354, 17.059692], [1.502251, 6.042549, 18.398153], [1.49874, 8.658921, 19.572148], [4.433251, 6.144837, 0.68471], [4.420011, 8.761941, 1.85659], [2.990768, 6.565884, 3.201187], [2.965735, 9.208329, 4.350305], [1.450672, 7.863181, 14.548243], [2.867485, 5.671302, 13.164797], [2.891359, 8.318368, 12.04614], [1.409774, 6.128341, 10.671678], [4.327617, 8.798954, 9.570558], [2.869193, 6.565978, 8.172013], [2.887497, 9.262662, 7.111995], [4.35678, 7.166202, 5.715234], [4.386245, 0.797743, 15.895731], [4.404307, 3.414299, 17.052313], [2.948621, 1.211096, 18.379528], [2.971751, 3.824804, 19.58175], [5.880536, 1.308051, 0.660137], [5.898802, 3.937238, 1.87209], [4.419999, 1.723016, 3.167597], [4.446214, 4.288745, 4.392238], [2.911275, 3.029809, 14.529545], [4.359378, 0.855549, 13.143883], [4.328972, 3.490924, 12.003398], [2.899734, 1.359614, 10.658231], [5.728837, 3.988489, 9.496163], [4.350552, 1.895266, 8.132609], [4.81868, 5.08339, 6.335455], [5.856067, 2.123622, 5.66974], [5.863548, 5.630843, 15.916154], [5.853882, 8.25324, 17.058693], [4.415574, 6.044065, 18.394418], [4.415671, 8.661176, 19.566919], [7.351685, 6.146043, 0.674188], [7.342838, 8.770077, 1.847803], [5.890395, 6.559249, 3.199869], [5.889241, 9.207528, 4.312192], [4.367053, 7.863456, 14.544983], [5.783168, 5.675205, 13.166633], [5.806808, 8.321323, 12.043847], [4.30298, 6.13966, 10.686968], [7.275122, 8.815894, 9.574868], [5.779102, 6.694205, 8.275991], [5.805168, 9.291138, 7.103117], [7.319325, 7.099929, 5.69542], [7.30166, 0.79836, 15.900501], [7.321962, 3.417369, 17.073524], [5.864684, 1.21185, 18.377249], [5.88056, 3.828039, 19.575426], [0.049463, 1.314076, 0.661503], [0.078944, 3.929321, 1.846987], [7.341471, 1.740704, 3.162689], [7.406322, 4.378068, 4.307808], [5.828753, 3.029155, 14.535254], [7.274905, 0.847037, 13.149872], [7.255645, 3.486469, 12.034952], [5.798361, 1.348698, 10.660871], [-0.095322, 3.968397, 9.505766], [7.248364, 1.84112, 8.18259], [7.018715, 4.473228, 7.034163], [-0.00192, 2.214443, 5.690273], [0.031945, 5.630752, 15.915697], [0.01898, 8.253076, 17.062809], [7.337017, 6.04276, 18.393017], [7.334557, 8.661127, 19.574335], [1.521116, 6.144663, 0.687033], [1.509326, 8.770169, 1.863], [0.062852, 6.593841, 3.18525], [0.058776, 9.238489, 4.338019], [7.284304, 7.859666, 14.545139], [-0.037804, 5.669037, 13.168153], [-0.016703, 8.312313, 12.046625], [7.244631, 6.147466, 10.710229], [1.430463, 8.793779, 9.569127], [-0.066574, 6.632654, 8.200562], [-0.028468, 9.277422, 7.096801], [1.454904, 7.020464, 5.706291]]}, "relaxed_by_dft_angstrom": {"symbols": ["Au", "Au", "Au", "Au", "Au", "Au", "Au", "Au", "Au", "Au", "Au", "Au", "Au", "Au", "Au", "Au", "Au", "Au", "Au", "Au", "Au", "Au", "Au", "Au", "Au", "Au", "Au", "Au", "Au", "Au", "Au", "Au", "Au", "Au", "Au", "Au", "Au", "Au", "Au", "Au", "Au", "Au", "Au", "Au", "Au", "Au", "O", "Au", "Au", "Au", "Au", "Au", "Au", "Au", "Au", "Au", "Au", "Au", "Au", "Au", "Au", "Au", "Au", "Au", "Au", "Au", "Au", "Au", "Au", "Au", "Au", "Au", "Au", "Au", "Au", "Au", "Au", "Au", "Au", "Au", "Au", "Au", "Au", "Au", "Au", "Au", "Au", "Au", "Au", "Au", "Au", "Au", "Au", "Au", "Au", "Au"], "cell": [[8.748961, 0.0, 0.0], [0.0, 9.672341, 0.0], [-1.45816, 0.322411, 20.203903]], "positions": [[1.480722, 0.797496, 15.8951], [1.491204, 3.410325, 17.057483], [0.030554, 1.212209, 18.377921], [0.062487, 3.831966, 19.586141], [2.95905, 1.321602, 0.665073], [3.004383, 3.944667, 1.908112], [1.515249, 1.749796, 3.186587], [1.54272, 4.386472, 4.338188], [-0.003322, 3.032288, 14.545326], [1.435518, 0.861533, 13.141437], [1.418861, 3.497052, 11.99953], [-0.030084, 1.346995, 10.666969], [2.887476, 3.981542, 9.412271], [1.442061, 1.795889, 8.188464], [1.317312, 4.410286, 7.056017], [2.903338, 2.1976, 5.725492], [2.954818, 5.63145, 15.922007], [2.938512, 8.253996, 17.064686], [1.500165, 6.047753, 18.393051], [1.496108, 8.670156, 19.577375], [4.430428, 6.154815, 0.676712], [4.418758, 8.776758, 1.858195], [2.996322, 6.565163, 3.196079], [2.961367, 9.211548, 4.349496], [1.452205, 7.871492, 14.549013], [2.86762, 5.680018, 13.172538], [2.886737, 8.324933, 12.047312], [1.40789, 6.139719, 10.675607], [4.325776, 8.788257, 9.568214], [2.872293, 6.552884, 8.182626], [2.888091, 9.250677, 7.111044], [4.343241, 7.152925, 5.707999], [4.395831, 0.793855, 15.894012], [4.404439, 3.40715, 17.057958], [2.948952, 1.210574, 18.378227], [2.96202, 3.830176, 19.582151], [5.875562, 1.3186, 0.664201], [5.886476, 3.944921, 1.885975], [4.414269, 1.735239, 3.182676], [4.455464, 4.286969, 4.418754], [2.913769, 3.037051, 14.524148], [4.351358, 0.861764, 13.141577], [4.333458, 3.500655, 12.002324], [2.896651, 1.361265, 10.656197], [5.739442, 3.987064, 9.491125], [4.356966, 1.879017, 8.13705], [4.808935, 5.111484, 6.36086], [5.858135, 2.101482, 5.683602], [5.869769, 5.625065, 15.92202], [5.856371, 8.248383, 17.064031], [4.414466, 6.044238, 18.394137], [4.413927, 8.666173, 19.573024], [7.345787, 6.147097, 0.673635], [7.335052, 8.775927, 1.851769], [5.885964, 6.559221, 3.194511], [5.887167, 9.201424, 4.31647], [4.367979, 7.86574, 14.549033], [5.785437, 5.681653, 13.172885], [5.802318, 8.326064, 12.046101], [4.302367, 6.138793, 10.69895], [7.270674, 8.804074, 9.564963], [5.771503, 6.662154, 8.281567], [5.812724, 9.258047, 7.103278], [7.330109, 7.079288, 5.683929], [7.310828, 0.792532, 15.893548], [7.321154, 3.41157, 17.068783], [5.86622, 1.207886, 18.377434], [5.871277, 3.826516, 19.580482], [0.045376, 1.316182, 0.664074], [0.073195, 3.934826, 1.845441], [7.332492, 1.751937, 3.168502], [7.415465, 4.385715, 4.311449], [5.831034, 3.031054, 14.532493], [7.270051, 0.853991, 13.143054], [7.257828, 3.494777, 12.025786], [5.795493, 1.347605, 10.660076], [-0.083875, 3.969429, 9.493412], [7.250286, 1.823863, 8.182142], [7.018809, 4.44745, 7.030395], [-0.000531, 2.196641, 5.688862], [0.038928, 5.632446, 15.917199], [0.021869, 8.253251, 17.067376], [7.33582, 6.040477, 18.396294], [7.331423, 8.66469, 19.579721], [1.520968, 6.151858, 0.682084], [1.511563, 8.780731, 1.865499], [0.064981, 6.602116, 3.17357], [0.057775, 9.240027, 4.331826], [7.285966, 7.861031, 14.547677], [-0.038299, 5.679468, 13.169449], [-0.023176, 8.319082, 12.041107], [7.244396, 6.148667, 10.709155], [1.429037, 8.787357, 9.559464], [-0.072569, 6.60904, 8.188871], [-0.021603, 9.259835, 7.091294], [1.452916, 7.002697, 5.706309]]}}, {"cell": "clean Σ5(100) twist boundary", "k_mesh": [4, 4, 2], "energy_eV": -1316346.947718376, "stress_GPa": [[1.8846, -0.038, -0.0541], [-0.038, 1.7833, 0.018], [-0.0541, 0.018, 0.1908]], "total_site_moment_bohr_magnetons": 0.0, "start_made_by": "relaxation in the learned potential PET-OMat", "start_angstrom": {"symbols": ["Au", "Au", "Au", "Au", "Au", "Au", "Au", "Au", "Au", "Au", "Au", "Au", "Au", "Au", "Au", "Au", "Au", "Au", "Au", "Au", "Au", "Au", "Au", "Au", "Au", "Au", "Au", "Au", "Au", "Au", "Au", "Au", "Au", "Au", "Au", "Au", "Au", "Au", "Au", "Au", "Au", "Au", "Au", "Au", "Au", "Au", "Au", "Au", "Au", "Au", "Au", "Au", "Au", "Au", "Au", "Au", "Au", "Au", "Au", "Au", "Au", "Au", "Au", "Au", "Au", "Au", "Au", "Au", "Au", "Au", "Au", "Au", "Au", "Au", "Au", "Au", "Au", "Au", "Au", "Au", "Au", "Au", "Au", "Au", "Au", "Au", "Au", "Au", "Au", "Au", "Au", "Au", "Au", "Au", "Au", "Au", "Au", "Au", "Au", "Au"], "cell": [[8.748961, -2.91632, 0.0], [2.91632, 8.748961, 0.0], [1.749792, -0.583264, 21.268301]], "positions": [[10.52832, 2.248546, 17.20622], [4.685574, 2.324675, 16.860195], [4.673985, 5.31329, 17.206249], [7.675675, 2.337467, 17.205697], [10.43812, -0.601266, 17.205359], [11.928068, 3.802462, 19.191777], [6.127068, 3.735578, 19.197805], [9.05504, 0.870618, 19.289798], [3.24663, 0.924336, 19.188972], [3.276237, 3.7679, 19.193999], [0.018773, 0.001207, 0.010574], [10.527249, -0.582976, 21.277035], [10.520151, 2.338549, 21.267928], [2.93247, 2.913242, 0.02152], [2.925372, 5.834768, 0.012413], [1.524553, 1.449329, 2.097671], [10.176384, 1.483891, 2.09545], [10.205991, 4.327455, 2.100476], [4.397581, 4.381173, 1.99965], [7.325553, 1.516214, 2.091643], [2.9243, 3.003246, 4.083229], [3.014501, 5.853057, 4.08409], [5.776946, 2.914324, 4.083752], [8.778636, -0.061499, 4.0832], [8.767047, 2.927117, 4.429254], [2.695462, 1.97962, 14.71824], [10.855504, 3.252784, 14.71735], [4.333188, 4.31359, 14.71738], [6.668658, 2.67314, 14.717902], [9.053063, 0.868845, 15.063404], [4.685056, 2.32728, 12.633801], [4.145741, 6.396571, 12.731822], [9.364015, -1.114792, 12.734627], [8.74641, 2.862464, 12.725794], [11.046468, 1.177823, 12.729601], [9.642631, -3.206745, 10.644724], [9.058894, 0.871101, 10.633778], [2.635133, 2.047729, 10.646564], [10.817488, 3.204062, 10.642885], [4.393726, 4.380691, 10.655671], [8.767564, 2.924512, 8.655648], [2.406153, 4.073968, 8.559848], [4.706211, 2.389328, 8.563655], [4.088606, 6.366584, 8.554822], [9.30688, -1.14478, 8.557627], [10.757159, 3.272172, 6.571209], [4.399557, 4.382946, 6.226045], [6.783963, 2.578652, 6.571547], [9.119432, 0.938202, 6.572069], [2.597117, 1.999008, 6.572098], [4.695679, -0.667775, 17.20622], [10.518215, 5.240995, 16.860195], [7.590305, -0.519351, 17.206249], [1.843034, -0.578853, 17.205697], [7.521799, 5.231375, 17.205359], [6.095427, 0.886142, 19.191777], [9.043388, -2.097063, 19.197805], [6.138719, 6.703259, 19.289798], [9.079271, 3.840657, 19.188972], [9.108878, 6.684221, 19.193999], [5.851414, 2.917528, 0.010574], [7.610928, 5.249665, 21.277035], [4.68751, -0.577771, 21.267928], [8.765111, 5.829563, 0.02152], [5.841692, 0.002127, 0.012413], [7.357194, 4.36565, 2.097671], [4.343743, -1.432429, 2.09545], [4.37335, 1.411135, 2.100476], [7.313901, -1.451468, 1.99965], [4.409232, 7.348855, 2.091643], [8.756941, 5.919566, 4.083229], [5.930821, 0.020416, 4.08409], [11.609587, 5.830644, 4.083752], [5.862316, 5.771142, 4.0832], [2.934406, 0.010796, 4.429254], [8.528103, 4.89594, 14.71824], [5.022863, 0.336463, 14.71735], [7.249509, -1.519051, 14.71738], [9.584978, -3.159501, 14.717902], [6.136743, 6.701486, 15.063404], [10.517697, 5.2436, 12.633801], [7.062061, 0.56393, 12.731822], [6.447695, 4.717849, 12.734627], [2.913769, -0.053857, 12.725794], [5.213827, -1.738497, 12.729601], [6.72631, 2.625896, 10.644724], [6.142574, 6.703742, 10.633778], [8.467774, 4.96405, 10.646564], [4.984847, 0.287742, 10.642885], [7.310047, -1.45195, 10.655671], [2.934923, 0.008191, 8.655648], [5.322473, -1.758673, 8.559848], [10.538852, 5.305648, 8.563655], [7.004926, 0.533943, 8.554822], [6.39056, 4.687861, 8.557627], [4.924518, 0.355851, 6.571209], [7.315878, -1.449695, 6.226045], [3.867642, 8.411293, 6.571547], [6.203112, 6.770843, 6.572069], [8.429758, 4.915328, 6.572098]]}, "relaxed_by_dft_angstrom": {"symbols": ["Au", "Au", "Au", "Au", "Au", "Au", "Au", "Au", "Au", "Au", "Au", "Au", "Au", "Au", "Au", "Au", "Au", "Au", "Au", "Au", "Au", "Au", "Au", "Au", "Au", "Au", "Au", "Au", "Au", "Au", "Au", "Au", "Au", "Au", "Au", "Au", "Au", "Au", "Au", "Au", "Au", "Au", "Au", "Au", "Au", "Au", "Au", "Au", "Au", "Au", "Au", "Au", "Au", "Au", "Au", "Au", "Au", "Au", "Au", "Au", "Au", "Au", "Au", "Au", "Au", "Au", "Au", "Au", "Au", "Au", "Au", "Au", "Au", "Au", "Au", "Au", "Au", "Au", "Au", "Au", "Au", "Au", "Au", "Au", "Au", "Au", "Au", "Au", "Au", "Au", "Au", "Au", "Au", "Au", "Au", "Au", "Au", "Au", "Au", "Au"], "cell": [[8.748961, -2.91632, 0.0], [2.91632, 8.748961, 0.0], [1.749792, -0.583264, 21.268301]], "positions": [[10.526207, 2.264002, 17.208182], [4.684093, 2.327112, 16.847706], [4.674184, 5.304876, 17.207951], [7.659124, 2.337966, 17.210229], [10.451172, -0.59909, 17.207412], [11.932421, 3.810074, 19.191038], [6.125629, 3.748337, 19.205041], [9.05925, 0.8701, 19.289341], [3.245659, 0.915497, 19.188831], [3.271506, 3.769402, 19.191925], [0.018774, 0.001207, 0.010574], [10.532606, -0.584734, 21.27878], [10.524332, 2.340078, 21.271041], [2.928289, 2.911713, 0.018408], [2.920015, 5.836526, 0.010669], [1.5202, 1.441717, 2.098411], [10.181115, 1.48239, 2.097524], [10.206961, 4.336295, 2.100617], [4.393371, 4.381691, 2.000107], [7.326992, 1.503454, 2.084407], [2.926414, 2.98779, 4.081267], [3.001449, 5.850881, 4.082037], [5.793497, 2.913825, 4.07922], [8.778437, -0.053084, 4.081498], [8.768527, 2.92468, 4.441743], [2.686326, 1.989192, 14.716188], [10.850295, 3.246172, 14.715649], [4.344153, 4.324686, 14.715418], [6.682198, 2.663608, 14.71337], [9.05571, 0.869907, 15.075893], [4.681378, 2.329391, 12.634258], [4.146825, 6.405272, 12.732562], [9.359488, -1.122446, 12.734768], [8.755216, 2.871808, 12.718558], [11.051153, 1.176186, 12.731675], [9.642631, -3.206745, 10.644724], [9.061322, 0.867369, 10.63689], [2.629792, 2.049537, 10.64482], [10.822828, 3.202255, 10.644629], [4.391299, 4.384423, 10.652558], [8.771243, 2.922401, 8.655191], [2.401467, 4.075605, 8.557774], [4.697404, 2.379983, 8.570891], [4.093133, 6.374237, 8.554681], [9.305796, -1.153481, 8.556887], [10.766295, 3.262599, 6.573261], [4.396911, 4.381885, 6.213555], [6.770423, 2.588183, 6.576078], [9.108468, 0.927105, 6.574031], [2.602325, 2.005619, 6.5738], [4.693566, -0.652319, 17.208182], [10.516734, 5.243432, 16.847706], [7.590505, -0.527765, 17.207951], [1.826484, -0.578354, 17.210229], [7.534852, 5.233551, 17.207412], [6.09978, 0.893754, 19.191038], [9.041949, -2.084303, 19.205041], [6.142929, 6.702741, 19.289341], [9.0783, 3.831817, 19.188831], [9.104147, 6.685722, 19.191925], [5.851414, 2.917528, 0.010574], [7.616285, 5.247906, 21.27878], [4.691691, -0.576242, 21.271041], [8.760929, 5.828033, 0.018408], [5.836336, 0.003885, 0.010669], [7.352841, 4.358038, 2.098411], [4.348474, -1.433931, 2.097524], [4.374321, 1.419974, 2.100617], [7.309692, -1.450949, 2.000107], [4.410671, 7.336095, 2.084407], [8.759055, 5.90411, 4.081267], [5.917769, 0.018241, 4.082037], [11.626137, 5.830146, 4.07922], [5.862116, 5.779556, 4.081498], [2.935887, 0.008359, 4.441743], [8.518966, 4.905513, 14.716188], [5.017655, 0.329852, 14.715649], [7.260473, -1.507954, 14.715418], [9.598518, -3.169032, 14.71337], [6.139389, 6.702547, 15.075893], [10.514018, 5.245711, 12.634258], [7.063145, 0.572632, 12.732562], [6.443167, 4.710195, 12.734768], [2.922576, -0.044512, 12.718558], [5.218513, -1.740134, 12.731675], [6.72631, 2.625896, 10.644724], [6.145001, 6.700009, 10.63689], [8.462433, 4.965857, 10.64482], [4.990188, 0.285934, 10.644629], [7.307619, -1.448218, 10.652558], [2.938603, 0.00608, 8.655191], [5.317788, -1.757035, 8.557774], [10.530045, 5.296304, 8.570891], [7.009453, 0.541597, 8.554681], [6.389475, 4.67916, 8.556887], [4.933654, 0.346279, 6.573261], [7.313232, -1.450756, 6.213555], [3.854103, 8.420824, 6.576078], [6.192147, 6.759746, 6.574031], [8.434966, 4.92194, 6.5738]]}}, {"cell": "Σ5(100) twist boundary with one O", "site": "interstitial, 4 neighbours at 2.20–2.23 Å and the next at 3.13", "energy_from_the_grain_eV": -0.708, "k_mesh": [4, 4, 2], "energy_eV": -1316912.358442377, "stress_GPa": [[0.9781, -0.0487, -0.2085], [-0.0487, 0.874, 0.348], [-0.2085, 0.348, -0.3958]], "total_site_moment_bohr_magnetons": 0.0, "start_made_by": "relaxation in the learned potential PET-OMat", "start_angstrom": {"symbols": ["Au", "Au", "Au", "Au", "Au", "Au", "Au", "Au", "Au", "Au", "Au", "Au", "Au", "Au", "Au", "Au", "Au", "Au", "Au", "Au", "Au", "Au", "Au", "Au", "Au", "Au", "Au", "Au", "Au", "Au", "Au", "Au", "Au", "Au", "Au", "Au", "Au", "Au", "Au", "Au", "Au", "Au", "Au", "Au", "Au", "Au", "Au", "Au", "Au", "Au", "Au", "Au", "Au", "Au", "Au", "Au", "Au", "Au", "Au", "Au", "Au", "Au", "Au", "Au", "Au", "Au", "Au", "Au", "Au", "Au", "Au", "Au", "Au", "Au", "Au", "Au", "Au", "Au", "Au", "Au", "Au", "Au", "Au", "Au", "Au", "Au", "Au", "Au", "Au", "Au", "Au", "Au", "Au", "Au", "Au", "Au", "Au", "Au", "Au", "Au", "O"], "cell": [[8.748961, -2.91632, 0.0], [2.91632, 8.748961, 0.0], [1.749792, -0.583264, 21.268301]], "positions": [[10.70094, 2.134926, 17.12721], [4.659619, 2.560433, 16.682708], [4.84929, 5.288669, 17.220827], [7.723632, 2.003772, 17.242962], [10.586213, -0.725146, 17.259419], [12.054934, 3.655665, 19.232624], [6.209594, 3.522766, 19.254251], [9.240585, 0.707037, 19.326232], [3.208796, 0.733991, 19.35137], [3.372799, 3.642691, 19.201318], [0.093217, -0.188575, 0.075443], [10.647662, -0.724505, 21.368659], [10.650755, 2.195444, 21.330209], [3.038073, 2.743955, 0.039248], [3.036408, 5.671044, 0.001459], [1.604638, 1.298802, 2.13793], [10.284003, 1.343517, 2.145572], [10.303965, 4.194869, 2.114659], [4.480779, 4.277918, 2.027041], [7.459822, 1.360545, 2.156185], [3.054013, 2.866055, 4.076824], [3.048327, 5.723818, 4.129001], [5.869309, 2.779494, 4.077953], [8.902652, -0.190809, 4.180452], [8.793025, 2.897521, 4.44378], [2.544748, 2.180786, 14.653033], [10.650169, 3.467254, 14.742702], [4.164567, 4.520327, 14.725592], [6.743188, 2.955354, 14.830558], [9.040973, 1.019493, 15.008365], [4.600298, 2.571233, 12.651819], [3.977587, 6.609547, 12.751916], [9.229885, -0.938298, 12.709369], [8.652423, 3.201643, 12.743027], [10.916119, 1.397718, 12.713013], [9.541297, -3.024554, 10.641], [8.971941, 1.074744, 10.644156], [2.533282, 2.229876, 10.650043], [10.720127, 3.410939, 10.659932], [4.275196, 4.561072, 10.661887], [8.71852, 3.083607, 8.664148], [2.314357, 4.239819, 8.551835], [4.605726, 2.525063, 8.570444], [3.998212, 6.522807, 8.583408], [9.222611, -0.987987, 8.588889], [10.714334, 3.414855, 6.540217], [4.357113, 4.416306, 6.268306], [6.723451, 2.754284, 6.624299], [9.007686, 1.05259, 6.585278], [2.488895, 2.133399, 6.594933], [4.982026, -1.275025, 16.717122], [10.53093, 5.069141, 17.016119], [7.797807, -0.831125, 17.264327], [1.869082, -0.66123, 17.229549], [7.617631, 4.766608, 17.23432], [6.378922, 0.625954, 19.357013], [9.10634, -2.239604, 19.316491], [6.290804, 6.591087, 19.225843], [9.204545, 3.575897, 19.246206], [9.138988, 6.467155, 19.182794], [5.982098, 2.768569, 0.079687], [7.696636, 5.098007, 21.27555], [4.773003, -0.753409, 21.298739], [8.827766, 5.671121, 0.068735], [5.954356, -0.167855, 0.095721], [7.415915, 4.23869, 2.133934], [4.407798, -1.573857, 2.142072], [4.470404, 1.280222, 2.103414], [7.394266, -1.568764, 2.060152], [4.498377, 7.178947, 2.127663], [8.851586, 5.795357, 4.083076], [5.971847, -0.095924, 4.120826], [11.68189, 5.690351, 4.09441], [5.950372, 5.658869, 4.176245], [2.95022, -0.044705, 4.438026], [8.420845, 5.367796, 14.738566], [4.869584, 0.56924, 14.631884], [7.160519, -1.110367, 14.658463], [9.420562, -2.899154, 14.868128], [5.865469, 6.908928, 14.893706], [10.432096, 5.483842, 12.681245], [6.978247, 0.909216, 12.70671], [6.318909, 4.916506, 12.769052], [2.776695, 0.151505, 12.693915], [5.132105, -1.491749, 12.650881], [6.645735, 2.862381, 10.646966], [6.033267, 6.875149, 10.654731], [8.378802, 5.185692, 10.640121], [4.900394, 0.513692, 10.640751], [7.215524, -1.240721, 10.65028], [2.883649, 0.150191, 8.662279], [5.240501, -1.564926, 8.552324], [10.44401, 5.450281, 8.569929], [6.924365, 0.715479, 8.566891], [6.304675, 4.849806, 8.596761], [4.876483, 0.511703, 6.52636], [7.279065, -1.408704, 6.257281], [3.811577, 8.558642, 6.630134], [6.103889, 6.875267, 6.594098], [8.341483, 5.063576, 6.612115], [4.805348, 0.657157, 17.796519]]}, "relaxed_by_dft_angstrom": {"symbols": ["Au", "Au", "Au", "Au", "Au", "Au", "Au", "Au", "Au", "Au", "Au", "Au", "Au", "Au", "Au", "Au", "Au", "Au", "Au", "Au", "Au", "Au", "Au", "Au", "Au", "Au", "Au", "Au", "Au", "Au", "Au", "Au", "Au", "Au", "Au", "Au", "Au", "Au", "Au", "Au", "Au", "Au", "Au", "Au", "Au", "Au", "Au", "Au", "Au", "Au", "Au", "Au", "Au", "Au", "Au", "Au", "Au", "Au", "Au", "Au", "Au", "Au", "Au", "Au", "Au", "Au", "Au", "Au", "Au", "Au", "Au", "Au", "Au", "Au", "Au", "Au", "Au", "Au", "Au", "Au", "Au", "Au", "Au", "Au", "Au", "Au", "Au", "Au", "Au", "Au", "Au", "Au", "Au", "Au", "Au", "Au", "Au", "Au", "Au", "Au", "O"], "cell": [[8.748961, -2.91632, 0.0], [2.91632, 8.748961, 0.0], [1.749792, -0.583264, 21.268301]], "positions": [[10.683533, 2.124871, 17.122945], [4.664717, 2.57241, 16.69349], [4.835343, 5.309043, 17.228233], [7.72784, 2.015448, 17.237745], [10.575014, -0.732197, 17.253812], [12.042498, 3.660599, 19.233739], [6.202637, 3.532166, 19.259265], [9.229728, 0.710023, 19.314964], [3.218078, 0.745168, 19.342745], [3.373208, 3.648621, 19.201905], [0.104265, -0.181168, 0.069509], [10.638437, -0.72038, 21.356821], [10.638804, 2.189787, 21.325948], [3.029944, 2.751565, 0.048318], [3.035666, 5.685684, 0.008143], [1.605319, 1.300491, 2.144759], [10.287705, 1.34316, 2.134449], [10.298713, 4.195332, 2.110553], [4.487368, 4.272361, 2.027955], [7.455396, 1.359457, 2.16458], [3.042796, 2.882492, 4.083101], [3.047623, 5.727508, 4.122304], [5.856465, 2.776693, 4.082648], [8.896359, -0.190689, 4.178537], [8.791261, 2.877332, 4.43315], [2.55191, 2.179226, 14.658708], [10.673229, 3.46182, 14.730303], [4.16574, 4.520514, 14.733198], [6.735047, 2.933869, 14.819306], [9.027236, 1.02679, 14.983124], [4.609961, 2.562052, 12.667052], [3.984593, 6.605869, 12.742014], [9.237308, -0.937829, 12.706284], [8.655827, 3.170362, 12.735522], [10.929536, 1.391221, 12.70271], [9.539891, -3.020739, 10.641309], [8.966198, 1.076339, 10.644413], [2.541181, 2.237066, 10.651455], [10.716638, 3.4147, 10.647416], [4.283808, 4.56225, 10.667172], [8.708672, 3.089868, 8.657233], [2.311397, 4.249986, 8.557179], [4.608676, 2.539171, 8.566526], [3.995309, 6.530804, 8.579607], [9.220763, -0.980617, 8.593363], [10.708698, 3.419909, 6.536901], [4.360575, 4.428755, 6.270118], [6.728561, 2.748229, 6.618243], [9.013468, 1.050546, 6.589379], [2.501158, 2.13904, 6.600125], [4.982528, -1.304304, 16.732016], [10.546189, 5.07854, 17.011649], [7.79016, -0.794179, 17.260625], [1.889378, -0.657724, 17.220023], [7.605561, 4.768745, 17.242522], [6.35932, 0.638576, 19.359579], [9.111709, -2.241861, 19.29748], [6.292486, 6.588899, 19.231333], [9.199077, 3.588989, 19.246029], [9.153772, 6.478282, 19.188011], [5.975989, 2.761388, 0.078632], [7.6992, 5.09878, 21.279771], [4.77229, -0.750213, 21.30205], [8.835234, 5.677149, 0.068377], [5.955003, -0.165767, 0.093788], [7.415252, 4.234648, 2.132333], [4.412823, -1.575394, 2.142461], [4.459991, 1.276659, 2.111354], [7.40323, -1.573904, 2.056262], [4.500825, 7.18225, 2.135753], [8.858045, 5.789866, 4.078842], [5.97137, -0.098979, 4.118784], [11.683175, 5.686458, 4.098504], [5.952565, 5.661402, 4.173359], [2.958996, -0.043474, 4.438265], [8.445532, 5.317373, 14.75072], [4.878216, 0.56182, 14.653797], [7.160305, -1.153446, 14.668992], [9.4259, -2.906708, 14.851305], [5.875192, 6.911437, 14.878028], [10.430334, 5.475102, 12.66975], [6.972761, 0.873192, 12.715727], [6.330045, 4.913425, 12.776712], [2.784745, 0.154047, 12.698772], [5.124925, -1.507178, 12.670675], [6.641293, 2.852154, 10.650182], [6.031417, 6.880581, 10.652914], [8.373819, 5.177982, 10.643486], [4.896916, 0.511403, 10.652246], [7.209754, -1.246272, 10.653832], [2.878885, 0.164488, 8.669346], [5.231746, -1.562657, 8.5633], [10.440449, 5.462232, 8.560482], [6.919661, 0.718363, 8.575966], [6.300429, 4.853331, 8.597735], [4.880141, 0.507084, 6.534215], [7.271597, -1.405396, 6.262438], [3.817337, 8.566957, 6.628721], [6.102403, 6.880833, 6.597225], [8.332199, 5.069069, 6.608398], [4.808893, 0.661644, 17.778588]]}}, {"cell": "Σ5(100) twist boundary with one O", "site": "in place of one Au, 1.2 Å from site 1, with like sites only 2.70 Å apart, 4 neighbours at 2.12–2.37 Å and the next at 3.11", "energy_from_the_grain_eV": -0.508, "k_mesh": [4, 4, 2], "energy_eV": -1303748.6555712596, "stress_GPa": [[2.0243, 0.0054, -0.2872], [0.0054, 2.1434, 0.1961], [-0.2872, 0.1961, 0.7571]], "total_site_moment_bohr_magnetons": 0.0, "start_made_by": "relaxation in the learned potential PET-OMat", "start_angstrom": {"symbols": ["Au", "Au", "Au", "Au", "Au", "Au", "Au", "Au", "Au", "Au", "Au", "Au", "Au", "Au", "Au", "Au", "Au", "Au", "Au", "Au", "Au", "Au", "Au", "Au", "Au", "Au", "Au", "Au", "Au", "Au", "Au", "Au", "Au", "Au", "Au", "Au", "Au", "Au", "Au", "Au", "Au", "Au", "Au", "Au", "Au", "Au", "Au", "Au", "Au", "Au", "Au", "Au", "Au", "Au", "Au", "Au", "Au", "Au", "Au", "Au", "Au", "Au", "Au", "Au", "Au", "Au", "Au", "Au", "Au", "Au", "Au", "Au", "Au", "Au", "Au", "O", "Au", "Au", "Au", "Au", "Au", "Au", "Au", "Au", "Au", "Au", "Au", "Au", "Au", "Au", "Au", "Au", "Au", "Au", "Au", "Au", "Au", "Au", "Au", "Au"], "cell": [[8.748961, -2.91632, 0.0], [2.91632, 8.748961, 0.0], [1.749792, -0.583264, 21.268301]], "positions": [[10.724162, 2.118248, 17.109285], [4.704934, 2.255067, 16.903101], [4.852701, 5.209567, 17.233917], [7.761622, 2.22814, 17.158388], [10.588772, -0.723496, 17.250565], [12.110422, 3.681712, 19.234831], [6.329884, 3.681813, 19.118869], [9.1956, 0.82955, 19.255281], [3.426392, 0.779441, 19.185138], [3.409884, 3.66629, 19.200911], [0.171988, -0.090786, 0.034541], [10.651715, -0.661714, 21.274521], [10.637329, 2.254508, 21.279349], [3.072408, 2.828432, -0.017675], [3.06865, 5.75751, -0.032096], [1.61308, 1.380934, 2.097062], [10.280674, 1.404271, 2.077758], [10.305733, 4.266652, 2.071492], [4.478237, 4.340682, 1.985541], [7.421561, 1.453851, 2.100956], [3.007188, 2.930016, 4.071789], [3.033355, 5.800955, 4.090789], [5.844848, 2.877603, 4.059401], [8.852763, -0.104329, 4.096418], [8.7741, 2.906328, 4.442826], [2.556222, 2.141594, 14.658902], [10.576484, 3.401437, 14.702113], [4.080185, 4.503822, 14.743315], [6.499798, 2.807974, 14.794087], [8.956666, 0.898209, 15.022192], [4.567269, 2.452304, 12.669023], [3.945179, 6.551784, 12.739626], [9.168511, -1.060853, 12.754076], [8.53376, 3.064296, 12.79838], [10.846905, 1.318838, 12.731691], [9.510206, -3.106772, 10.622685], [8.907679, 0.949367, 10.675622], [2.498374, 2.150456, 10.675364], [10.670597, 3.304168, 10.668524], [4.232555, 4.471765, 10.66498], [8.6755, 2.990224, 8.669882], [2.272535, 4.140876, 8.571208], [4.586323, 2.454679, 8.573268], [3.972899, 6.436337, 8.574484], [9.196692, -1.088076, 8.573953], [10.698795, 3.303841, 6.552575], [4.354393, 4.396167, 6.221338], [6.6945, 2.644374, 6.609393], [8.99505, 0.966286, 6.580847], [2.50631, 2.060263, 6.581481], [4.915346, -0.909321, 17.087198], [10.881338, 5.14045, 17.165206], [7.785179, -0.651288, 17.195245], [2.055094, -0.662861, 17.167432], [7.449531, 4.990818, 16.519221], [6.236035, 0.779209, 19.130354], [9.23, -2.162442, 19.280531], [6.358195, 6.589591, 19.210803], [9.205336, 3.73774, 19.113505], [9.233679, 6.579576, 19.175327], [5.966892, 2.855871, -0.024159], [7.749828, 5.156272, 21.245786], [4.820055, -0.669029, 21.257077], [8.880926, 5.744328, 0.000836], [5.961022, -0.041022, -0.000798], [7.438049, 4.30857, 2.095225], [4.442597, -1.495722, 2.083488], [4.4702, 1.3628, 2.071796], [7.386682, -1.492632, 1.995063], [4.519037, 7.259586, 2.104552], [8.843609, 5.85599, 4.065836], [5.957625, -0.015671, 4.098693], [11.681058, 5.780683, 4.057024], [5.943046, 5.733461, 4.11224], [2.944685, -0.008846, 4.445288], [9.351579, 5.14836, 15.605066], [4.786291, 0.404407, 14.725468], [6.983268, -1.463289, 14.726342], [9.510001, -3.004823, 14.788321], [5.972101, 6.785419, 14.889524], [10.341444, 5.3568, 12.663974], [6.924202, 0.686281, 12.838195], [6.269633, 4.808284, 12.795166], [2.776594, 0.072144, 12.676479], [5.063599, -1.680249, 12.720992], [6.597522, 2.721712, 10.687612], [5.995714, 6.773998, 10.65479], [8.314411, 5.047897, 10.672463], [4.877198, 0.398292, 10.665507], [7.160061, -1.353622, 10.678846], [2.865416, 0.080401, 8.667611], [5.212201, -1.68888, 8.572968], [10.408825, 5.356859, 8.56291], [6.900246, 0.61776, 8.593435], [6.285458, 4.747521, 8.580458], [4.875159, 0.39481, 6.558704], [7.271918, -1.441507, 6.221754], [3.782221, 8.476481, 6.605519], [6.087249, 6.809888, 6.593245], [8.331523, 4.976115, 6.568258]]}, "relaxed_by_dft_angstrom": {"symbols": ["Au", "Au", "Au", "Au", "Au", "Au", "Au", "Au", "Au", "Au", "Au", "Au", "Au", "Au", "Au", "Au", "Au", "Au", "Au", "Au", "Au", "Au", "Au", "Au", "Au", "Au", "Au", "Au", "Au", "Au", "Au", "Au", "Au", "Au", "Au", "Au", "Au", "Au", "Au", "Au", "Au", "Au", "Au", "Au", "Au", "Au", "Au", "Au", "Au", "Au", "Au", "Au", "Au", "Au", "Au", "Au", "Au", "Au", "Au", "Au", "Au", "Au", "Au", "Au", "Au", "Au", "Au", "Au", "Au", "Au", "Au", "Au", "Au", "Au", "Au", "O", "Au", "Au", "Au", "Au", "Au", "Au", "Au", "Au", "Au", "Au", "Au", "Au", "Au", "Au", "Au", "Au", "Au", "Au", "Au", "Au", "Au", "Au", "Au", "Au"], "cell": [[8.748961, -2.91632, 0.0], [2.91632, 8.748961, 0.0], [1.749792, -0.583264, 21.268301]], "positions": [[10.716716, 2.120271, 17.111439], [4.725847, 2.25192, 16.917498], [4.843868, 5.211164, 17.240753], [7.783383, 2.237649, 17.158639], [10.589021, -0.719356, 17.24839], [12.083846, 3.685232, 19.223795], [6.317303, 3.676423, 19.133116], [9.189552, 0.831113, 19.254331], [3.413074, 0.792734, 19.19032], [3.402108, 3.676428, 19.209671], [0.161058, -0.095934, 0.021706], [10.647119, -0.663927, 21.267708], [10.628273, 2.258057, 21.275814], [3.070279, 2.835291, -0.005706], [3.061605, 5.763882, -0.018891], [1.616746, 1.378644, 2.088893], [10.28679, 1.406061, 2.077898], [10.305523, 4.264512, 2.074581], [4.488074, 4.333459, 1.996303], [7.428417, 1.444641, 2.102229], [3.01583, 2.924817, 4.07055], [3.038809, 5.79474, 4.093587], [5.849539, 2.86257, 4.061736], [8.860493, -0.106998, 4.096218], [8.781993, 2.903157, 4.439245], [2.571687, 2.121835, 14.666683], [10.602558, 3.400395, 14.697913], [4.094572, 4.486586, 14.743584], [6.517696, 2.826648, 14.799448], [8.958567, 0.895628, 15.010963], [4.578923, 2.452574, 12.669463], [3.960493, 6.53786, 12.741511], [9.180912, -1.059752, 12.752087], [8.546361, 3.057179, 12.80006], [10.854158, 1.312605, 12.730717], [9.505773, -3.111423, 10.62855], [8.909046, 0.951204, 10.668236], [2.498925, 2.151782, 10.678569], [10.674988, 3.303577, 10.66552], [4.24042, 4.466577, 10.665414], [8.666551, 2.993617, 8.665936], [2.267168, 4.149702, 8.57285], [4.579112, 2.457523, 8.569384], [3.973859, 6.438021, 8.577222], [9.191542, -1.083144, 8.576089], [10.69772, 3.3113, 6.555051], [4.352631, 4.399826, 6.228341], [6.692915, 2.647367, 6.608754], [8.992931, 0.973859, 6.57869], [2.495089, 2.064705, 6.577418], [4.893845, -0.891312, 17.090681], [10.860575, 5.151383, 17.147304], [7.780318, -0.631577, 17.191464], [2.046196, -0.669516, 17.173366], [7.431376, 5.010717, 16.534465], [6.225478, 0.783986, 19.130373], [9.206728, -2.168968, 19.259467], [6.346746, 6.593922, 19.220074], [9.185508, 3.762164, 19.115052], [9.218704, 6.585456, 19.166805], [5.966033, 2.852222, -0.018293], [7.738573, 5.16389, 21.255902], [4.813782, -0.664346, 21.258998], [8.869182, 5.746801, 0.004054], [5.962335, -0.04723, -0.008796], [7.440237, 4.302299, 2.096763], [4.446239, -1.497676, 2.085106], [4.476327, 1.354236, 2.069509], [7.399053, -1.50358, 1.98796], [4.52057, 7.256959, 2.112173], [8.853866, 5.851415, 4.063338], [5.960937, -0.029261, 4.093978], [11.689569, 5.778438, 4.057263], [5.954874, 5.72455, 4.117549], [2.948563, -0.01516, 4.441687], [9.327008, 5.135587, 15.583593], [4.818646, 0.418871, 14.722664], [6.997655, -1.480554, 14.730165], [9.514211, -3.008869, 14.779709], [5.982684, 6.79969, 14.884806], [10.345804, 5.348353, 12.6557], [6.93452, 0.676308, 12.836112], [6.295942, 4.813055, 12.798795], [2.785529, 0.062972, 12.684069], [5.075002, -1.689635, 12.727205], [6.600552, 2.710404, 10.684125], [5.998452, 6.773673, 10.655788], [8.319252, 5.041546, 10.667748], [4.872042, 0.399075, 10.668879], [7.15854, -1.356983, 10.676072], [2.848906, 0.088156, 8.671357], [5.196074, -1.682414, 8.578144], [10.401078, 5.365678, 8.557062], [6.893159, 0.610693, 8.583159], [6.282401, 4.747394, 8.581175], [4.868628, 0.399036, 6.555522], [7.268808, -1.437303, 6.223971], [3.77858, 8.476692, 6.606549], [6.084455, 6.815499, 6.594904], [8.326858, 4.982444, 6.566551]]}}, {"cell": "Σ5(100) twist boundary with one O", "site": "in place of one Au, 1.5 Å from site 1, with like sites only 2.70 Å apart, 4 neighbours at 2.12–2.43 Å and the next at 3.08", "energy_from_the_grain_eV": -0.463, "k_mesh": [4, 4, 2], "energy_eV": -1303748.611811302, "stress_GPa": [[2.0869, 0.0976, -0.2886], [0.0976, 2.0271, -0.3053], [-0.2886, -0.3053, 0.7458]], "total_site_moment_bohr_magnetons": 0.0, "start_made_by": "relaxation in the learned potential PET-OMat", "start_angstrom": {"symbols": ["Au", "Au", "Au", "Au", "Au", "Au", "Au", "Au", "Au", "Au", "Au", "Au", "Au", "Au", "Au", "Au", "Au", "Au", "Au", "Au", "O", "Au", "Au", "Au", "Au", "Au", "Au", "Au", "Au", "Au", "Au", "Au", "Au", "Au", "Au", "Au", "Au", "Au", "Au", "Au", "Au", "Au", "Au", "Au", "Au", "Au", "Au", "Au", "Au", "Au", "Au", "Au", "Au", "Au", "Au", "Au", "Au", "Au", "Au", "Au", "Au", "Au", "Au", "Au", "Au", "Au", "Au", "Au", "Au", "Au", "Au", "Au", "Au", "Au", "Au", "Au", "Au", "Au", "Au", "Au", "Au", "Au", "Au", "Au", "Au", "Au", "Au", "Au", "Au", "Au", "Au", "Au", "Au", "Au", "Au", "Au", "Au", "Au", "Au", "Au"], "cell": [[8.748961, -2.91632, 0.0], [2.91632, 8.748961, 0.0], [1.749792, -0.583264, 21.268301]], "positions": [[10.475363, 2.190404, 17.191141], [4.667357, 2.29473, 16.861502], [4.611663, 5.207141, 17.247599], [7.604931, 2.223969, 17.232096], [10.392736, -0.722124, 17.17989], [11.838888, 3.675268, 19.228021], [6.051682, 3.624832, 19.206313], [9.008935, 0.759963, 19.296641], [3.159191, 0.780881, 19.202636], [3.178711, 3.633339, 19.198937], [-0.106061, -0.195397, 0.048662], [10.414509, -0.763217, 21.293465], [10.412292, 2.209849, 21.294733], [2.815867, 2.73959, 0.028688], [2.823676, 5.663839, 0.033215], [1.389054, 1.223932, 2.161749], [10.08306, 1.226996, 2.049905], [10.060669, 4.127056, 2.157632], [4.252903, 4.144779, 2.058159], [7.211484, 1.386106, 2.125192], [1.780728, 3.385997, 5.009877], [2.800188, 5.386513, 4.098281], [5.491619, 2.706377, 4.212415], [8.631387, -0.198066, 4.049565], [8.588847, 2.984469, 4.390039], [2.761539, 2.109819, 14.713626], [10.941252, 3.321466, 14.758068], [4.436345, 4.397524, 14.685592], [6.767736, 2.761611, 14.718825], [9.082883, 0.904934, 15.059849], [4.771589, 2.41534, 12.626598], [4.245673, 6.534258, 12.746135], [9.477534, -1.000055, 12.714869], [8.868287, 2.985246, 12.712235], [11.162189, 1.314728, 12.702044], [9.7936, -3.030163, 10.620734], [9.212435, 1.020257, 10.616067], [2.763832, 2.210788, 10.599139], [10.973015, 3.382851, 10.619811], [4.501668, 4.532901, 10.636803], [8.918846, 3.089995, 8.646944], [2.51449, 4.3088, 8.471493], [4.74649, 2.532196, 8.540267], [4.263377, 6.612096, 8.522907], [9.581151, -0.923673, 8.462892], [10.987037, 3.588814, 6.499424], [4.511838, 4.5938, 6.399118], [6.807241, 2.827465, 6.602265], [9.111492, 1.179023, 6.554703], [3.188714, 2.092999, 5.930941], [4.638432, -0.717053, 17.190079], [10.490942, 5.225769, 16.870911], [7.535795, -0.606001, 17.237649], [1.757515, -0.713738, 17.233763], [7.47366, 5.126156, 17.172395], [6.01496, 0.762828, 19.220891], [8.975145, -2.206672, 19.214965], [6.077631, 6.584223, 19.301687], [8.99691, 3.727531, 19.201458], [9.017526, 6.570156, 19.187015], [5.741889, 2.750375, 0.02558], [7.490296, 5.087632, 21.279526], [4.564024, -0.733108, 21.305861], [8.657935, 5.701436, 0.052494], [5.751697, -0.145076, 0.020821], [7.163897, 4.198577, 2.110123], [4.190104, -1.602592, 2.044139], [4.22566, 1.297995, 2.120808], [7.236275, -1.629669, 2.046191], [4.194301, 7.088447, 2.168101], [8.58189, 5.814499, 4.053222], [5.786238, -0.149264, 4.035645], [11.448098, 5.52606, 4.224357], [5.704748, 5.596106, 4.112803], [2.850734, -0.202144, 4.23462], [8.599398, 5.010064, 14.707765], [5.09681, 0.39277, 14.743069], [7.342412, -1.427314, 14.681506], [9.6842, -3.04575, 14.727886], [6.160569, 6.732568, 15.069352], [10.628561, 5.35077, 12.636949], [7.160554, 0.696242, 12.727503], [6.545678, 4.812585, 12.724637], [3.0301, 0.081333, 12.714522], [5.312457, -1.6209, 12.708568], [6.832897, 2.765533, 10.641321], [6.253832, 6.860465, 10.645519], [8.600244, 5.10095, 10.641304], [5.131554, 0.431405, 10.597931], [7.455624, -1.304866, 10.655515], [3.097644, 0.18295, 8.568743], [5.446123, -1.61053, 8.581702], [10.739474, 5.519435, 8.55813], [7.223362, 0.694367, 8.572245], [6.520173, 4.858532, 8.614832], [5.196871, 0.441649, 6.614487], [7.386149, -1.415137, 6.256105], [4.11857, 8.773848, 6.51], [6.381655, 6.888566, 6.463136], [8.579174, 5.039595, 6.632718]]}, "relaxed_by_dft_angstrom": {"symbols": ["Au", "Au", "Au", "Au", "Au", "Au", "Au", "Au", "Au", "Au", "Au", "Au", "Au", "Au", "Au", "Au", "Au", "Au", "Au", "Au", "O", "Au", "Au", "Au", "Au", "Au", "Au", "Au", "Au", "Au", "Au", "Au", "Au", "Au", "Au", "Au", "Au", "Au", "Au", "Au", "Au", "Au", "Au", "Au", "Au", "Au", "Au", "Au", "Au", "Au", "Au", "Au", "Au", "Au", "Au", "Au", "Au", "Au", "Au", "Au", "Au", "Au", "Au", "Au", "Au", "Au", "Au", "Au", "Au", "Au", "Au", "Au", "Au", "Au", "Au", "Au", "Au", "Au", "Au", "Au", "Au", "Au", "Au", "Au", "Au", "Au", "Au", "Au", "Au", "Au", "Au", "Au", "Au", "Au", "Au", "Au", "Au", "Au", "Au", "Au"], "cell": [[8.748961, -2.91632, 0.0], [2.91632, 8.748961, 0.0], [1.749792, -0.583264, 21.268301]], "positions": [[10.469261, 2.197185, 17.193749], [4.664731, 2.294199, 16.863797], [4.605528, 5.204533, 17.244867], [7.599721, 2.213527, 17.23259], [10.386212, -0.724215, 17.178955], [11.841147, 3.672018, 19.230367], [6.046056, 3.621067, 19.201933], [8.99745, 0.750681, 19.291585], [3.154401, 0.77847, 19.203712], [3.172895, 3.628908, 19.194777], [-0.102215, -0.187335, 0.051439], [10.410541, -0.75763, 21.292848], [10.411884, 2.203183, 21.285729], [2.818311, 2.742729, 0.025623], [2.830107, 5.665696, 0.034525], [1.395257, 1.253822, 2.173983], [10.08274, 1.229654, 2.046725], [10.06507, 4.118258, 2.15673], [4.249835, 4.151924, 2.056239], [7.206579, 1.39696, 2.125187], [1.806766, 3.371684, 4.990806], [2.815318, 5.398068, 4.103174], [5.499717, 2.731323, 4.206733], [8.618756, -0.188812, 4.061455], [8.577835, 2.980681, 4.372061], [2.768869, 2.121293, 14.713461], [10.940249, 3.322435, 14.751082], [4.443753, 4.411283, 14.681507], [6.77716, 2.786332, 14.723271], [9.088946, 0.911892, 15.05924], [4.786382, 2.428488, 12.628116], [4.243389, 6.539765, 12.738088], [9.476585, -0.995567, 12.717012], [8.869854, 2.993713, 12.715066], [11.164755, 1.311625, 12.704816], [9.791376, -3.040111, 10.626406], [9.20427, 1.015585, 10.621419], [2.760134, 2.20752, 10.610155], [10.958347, 3.367893, 10.617238], [4.497722, 4.532248, 10.633125], [8.929639, 3.073861, 8.627756], [2.515703, 4.269103, 8.46321], [4.755589, 2.531407, 8.544059], [4.244929, 6.593211, 8.517915], [9.56183, -0.938588, 8.477973], [10.96176, 3.588039, 6.497669], [4.519074, 4.588138, 6.403888], [6.825708, 2.790245, 6.596321], [9.135523, 1.162423, 6.536308], [3.208061, 2.073286, 5.903366], [4.637139, -0.716855, 17.194806], [10.493876, 5.218052, 16.871928], [7.524939, -0.618809, 17.24234], [1.759125, -0.716084, 17.233157], [7.472344, 5.12037, 17.170727], [6.013367, 0.759196, 19.225993], [8.967259, -2.214713, 19.211233], [6.07003, 6.578303, 19.297991], [8.994607, 3.721898, 19.203937], [9.005645, 6.565425, 19.201176], [5.742383, 2.758608, 0.02444], [7.492627, 5.093161, 21.282126], [4.556551, -0.728592, 21.308652], [8.66356, 5.698203, 0.058125], [5.752809, -0.143829, 0.026841], [7.172169, 4.209886, 2.107624], [4.196667, -1.586097, 2.045485], [4.221334, 1.305215, 2.127799], [7.24195, -1.62639, 2.048777], [4.201924, 7.110339, 2.175192], [8.582736, 5.826886, 4.049914], [5.794847, -0.136359, 4.047657], [11.432872, 5.526963, 4.232111], [5.707484, 5.602506, 4.108361], [2.839226, -0.191704, 4.221763], [8.607418, 5.025648, 14.705796], [5.10565, 0.400363, 14.746061], [7.352923, -1.420447, 14.680532], [9.696111, -3.040794, 14.726839], [6.171348, 6.744416, 15.064428], [10.634905, 5.35581, 12.631968], [7.161955, 0.706219, 12.736104], [6.546941, 4.825308, 12.710774], [3.038496, 0.088902, 12.72255], [5.31846, -1.617485, 12.707228], [6.844458, 2.761693, 10.6318], [6.253475, 6.860657, 10.638064], [8.597071, 5.090146, 10.634721], [5.127735, 0.432654, 10.610029], [7.44894, -1.307446, 10.660437], [3.087511, 0.182318, 8.585365], [5.441262, -1.623887, 8.589482], [10.728997, 5.506839, 8.561764], [7.216586, 0.681335, 8.568849], [6.515173, 4.849052, 8.602435], [5.181128, 0.430678, 6.627733], [7.39916, -1.413478, 6.290043], [4.124465, 8.759065, 6.513796], [6.371952, 6.89981, 6.465135], [8.557218, 5.036793, 6.620102]]}}], "run_times": ["r²SCAN equation of state in the DFT code (1 atoms): 14 s on 16 vCPUs (Intel Xeon).", "vibrations with the learned potential PET-OMat (108 atoms): 68 s on 16 vCPUs (Intel Xeon).", "search for sites, and vibrations, with the learned potential PET-OMat, 4 runs (96 to 108 atoms): 143 to 328 s each on 16 vCPUs (AMD EPYC, Intel Xeon).", "r²SCAN relaxation, 11 runs (96 to 109 atoms): 41 to 364 s each on 16 vCPUs (AMD EPYC, Intel Xeon).", "search for the boundary's structure with the learned potential PET-OMat, 3 runs (96 to 100 atoms): 54 to 71 s each on 16 vCPUs (AMD EPYC, Intel Xeon).", "r²SCAN relaxation, 7 runs (96 to 101 atoms): 173 to 1,176 s each on 60 vCPUs (AMD EPYC, Intel Xeon)."]}